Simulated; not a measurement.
{"material": "O in Cu at 600 K", "family": "solutes at the grain boundaries of a chip's metals", "design": {"metal": "Cu", "solute": "O", "kelvin": 600}, "subject": "A solute's segregation to high-angle grain boundaries of a metal", "method": "The DFT code: r²SCAN with PAW at 420 eV and Gaussian smearing of 0.2 eV, extrapolated to none, with spin where the host is Ni, and a starting spin on solutes that may keep one. One solute lies in a cube of 108 atoms, or at one of three high-angle boundaries in a periodic bicrystal of 88 to 100. The learned potential PET-OMat (or PET-MAD, for O and F in Ni) picks up to four sites at each, and DFT relaxes them. The boundaries' widths, the harmonic vibrations and the thermal expansion come from such a potential. White and Coghlan's isotherm combines the sites. Each energy is corrected, from DFT's stress, for the strain that the cell would release if the grain could swell or the boundary widen. The boundary's stiffness is the potential's.", "check_against_measurements": {"summary": "Fourteen pairs, eleven in Cu or Ni and one each in Al, Pt and Nb, were compared with tracer diffusion, Auger spectra, microanalysis and boundary energies (among them Divinski and co-workers' on Ag, Bi, Ge and Ni in Cu), whose methods can differ by 0.3 eV, and by 0.9 for Fe in Cu. The change between two solutes, which was tested only in Cu and Ni, was 0.28 eV off, against 0.46 for predicting no change (in Cu alone, 0.27 against 0.34), with 17 of 18 large changes in the right direction, and our values were on average 0.2 eV too strong, and up to 0.5, or 0.7 for Co in Nb, a metal that isn't offered because one of our boundaries in it is unsound. The measured values were about 0.6 of ours, so the error grows with the strength, and none stronger than −1.1 eV was checked outside Fe. In Fe, which isn't offered, ten pairs did worse than predicting no change (0.55 against 0.35). Six more pairs, whose measurements are probably only bounds, came out 0.2 to 0.7 eV stronger than those, and nothing checks a solute in Ag, the deepest site or the added volume. The clean boundaries' energies, which the reports print, failed a check against hot metals (0.92 J/m² in Cu, against 0.63).", "properties": {"free energy of segregation to the boundaries": {"bar": "missed, with an error in a change of 0.28 eV on the fourteen pairs that we picked after seeing the measurements and before calculating, which is just at the bar and beats the 0.46 of predicting no change, and of 0.47 eV, with 12 of 18 large changes in the right direction, under the rules as first written, where predicting no change gives 0.39", "least_change_taken_as_resolved": "0.55 eV"}}, "failed": {"a clean boundary's energy": "an error in a change of 0.60 in the logarithm, against a bar of 0.30 and 0.50 for predicting no change"}}, "limits": "Three ordered boundaries stand for a polycrystal's. The sites fill independently, so solutes neither attract nor repel one another, beyond their own images 7 to 10 Å away. Whether the solute would dissolve or precipitate isn't tested. A site is set aside if the boundary rebuilds around it and stays so without the solute. In the small cell one grain can slide about 1 Å towards a solute. Such sites are kept, and their number is rough. A solute with no preference comes out near −0.05 eV, since the sites that are counted can make several monolayers. A solute with spin starts from one state in each cell, and no lower one is sought. In test cells of non-magnetic metals, of which only Cu's had a grain boundary, other starts lowered none by more than 0.13 eV, except Co in Au (0.7 eV).", "values": [{"property": "volume that one dissolved atom adds", "value": 11.531, "unit": "Å³"}, {"property": "free energy of segregation to the boundaries", "value": -0.838, "unit": "eV"}, {"property": "segregation energy at the deepest site that was calculated", "value": -1.205, "unit": "eV"}], "free_energy_of_segregation_eV_by_kelvin": {"400": -0.897, "500": -0.867, "600": -0.838, "700": -0.808, "800": -0.779, "900": -0.751}, "report": "Cu is fcc here, with a = 3.577 Å and a bulk modulus of 163 GPa.\nIn the grain, O (interstitial, 6 neighbours at 1.97 Å and the next at 3.13) changes the volume by +11.53 Å³, or +101% of one Cu atom's. The learned potential PET-OMat relaxed that cell, and r²SCAN's forces on it were too small to ask for a further step.\nAnother site there (interstitial, 4 neighbours at 1.85 Å and the next at 3.00) is 0.43 eV higher.\nAnother site there (in place of one Cu, 3 neighbours at 1.97 Å and the next at 2.66) is 0.44 eV higher.\nThe energy to move one O from the grain to each site, without vibrations, so that a negative one attracts it. The learned potential PET-OMat picked and first relaxed these sites, and r²SCAN in the DFT code relaxed them further wherever its forces asked for that. A site's number names a place in that clean boundary, and is the same for every solute in this metal. Its count can take in other sites that are nearly alike.\n  Σ5(210) tilt, clean 1.04 J/m² at 0 K:\n    -1.20 eV, counted as 7.0 sites/nm² (interstitial, 5 neighbours at 1.94–2.02 Å and the next at 2.98)\n    -1.05 eV, counted as 7.0 sites/nm² (in place of one Cu, with the grains slid, 4 neighbours at 1.96–2.00 Å and the next at 2.38)\n    -1.04 eV, counted as 7.0 sites/nm² (interstitial, 6 neighbours at 2.00–2.06 Å and the next at 3.24)\n  Σ9(221) tilt, clean 0.86 J/m² at 0 K:\n    -0.95 eV, counted as 10.4 sites/nm² (interstitial, with like sites only 2.52 Å apart, 8 neighbours at 2.02–2.56 Å and the next at 3.20)\n    -0.93 eV, counted as 4.3 sites/nm² (interstitial, with like sites only 2.44 Å apart, 8 neighbours at 2.02–2.44 Å and the next at 3.15), with an unstable mode in the potential\n    -0.85 eV, counted as 5.2 sites/nm² (interstitial, with like sites only 2.52 Å apart, 5 neighbours at 1.93–2.03 Å and the next at 2.71)\n    -0.65 eV, counted as 5.2 sites/nm² (in place of one Cu, 0.9 Å from site 1, with like sites only 2.53 Å apart, 5 neighbours at 1.99–2.08 Å and the next at 2.74)\n    Sites set aside, since the metal stayed rebuilt in the potential once the solute was gone: 1.\n  Σ5(100) twist, clean 0.87 J/m² at 0 K:\n    -0.91 eV, counted as 12.5 sites/nm² (interstitial, with like sites only 2.39 Å apart, 6 neighbours at 2.01–2.10 Å and the next at 2.58)\n    -0.88 eV, counted as 25.0 sites/nm² (interstitial, with like sites only 2.39 Å apart, 6 neighbours at 1.99–2.12 Å and the next at 2.64)\n    -0.81 eV, counted as 25.0 sites/nm² (interstitial, with like sites only 2.40 Å apart, 5 neighbours at 1.98–2.06 Å and the next at 2.51)\n    -0.65 eV, counted as 6.3 sites/nm² (in place of one Cu, 1.2 Å from site 1, with like sites only 2.35 Å apart, 4 neighbours at 1.95–2.00 Å and the next at 2.48)\nTo the three boundaries together, at 600 K and a quarter of a monolayer, the free energy of segregation is -0.84 eV. It would be -1.02 without the vibrations and thermal expansion, which are the learned potential's, on the structures that it relaxed.", "cells": [{"cell": "clean grain", "dft_version": "0.2.0", "k_mesh": [6, 6, 6], "energy_eV": -716173.368090774, "stress_GPa": [[-0.0239, 0.0, -0.0], [0.0, -0.0239, -0.0], [-0.0, -0.0, -0.0239]], "total_site_moment_bohr_magnetons": 0.0, "start_made_by": "the ideal lattice", "start_angstrom": {"symbols": ["Cu", "Cu", "Cu", "Cu", "Cu", "Cu", "Cu", "Cu", "Cu", "Cu", "Cu", "Cu", "Cu", "Cu", "Cu", "Cu", "Cu", "Cu", "Cu", "Cu", "Cu", "Cu", "Cu", "Cu", "Cu", "Cu", "Cu", "Cu", "Cu", "Cu", "Cu", "Cu", "Cu", "Cu", "Cu", "Cu", "Cu", "Cu", "Cu", "Cu", "Cu", "Cu", "Cu", "Cu", "Cu", "Cu", "Cu", "Cu", "Cu", "Cu", "Cu", "Cu", "Cu", "Cu", "Cu", "Cu", "Cu", "Cu", "Cu", "Cu", "Cu", "Cu", "Cu", "Cu", "Cu", "Cu", "Cu", "Cu", "Cu", "Cu", "Cu", "Cu", "Cu", "Cu", "Cu", "Cu", "Cu", "Cu", "Cu", "Cu", "Cu", "Cu", "Cu", "Cu", "Cu", "Cu", "Cu", "Cu", "Cu", "Cu", "Cu", "Cu", "Cu", "Cu", "Cu", "Cu", "Cu", "Cu", "Cu", "Cu", "Cu", "Cu", "Cu", "Cu", "Cu", "Cu", "Cu", "Cu"], "cell": [[10.7304, 0.0, 0.0], [0.0, 10.7304, 0.0], [0.0, 0.0, 10.7304]], "positions": [[0.0, 0.0, 0.0], [0.0, 1.7884, 1.7884], [1.7884, 0.0, 1.7884], [1.7884, 1.7884, 0.0], [0.0, 0.0, 3.5768], [0.0, 1.7884, 5.3652], [1.7884, 0.0, 5.3652], [1.7884, 1.7884, 3.5768], [0.0, 0.0, 7.1536], [0.0, 1.7884, 8.942], [1.7884, 0.0, 8.942], [1.7884, 1.7884, 7.1536], [0.0, 3.5768, 0.0], [0.0, 5.3652, 1.7884], [1.7884, 3.5768, 1.7884], [1.7884, 5.3652, 0.0], [0.0, 3.5768, 3.5768], [0.0, 5.3652, 5.3652], [1.7884, 3.5768, 5.3652], [1.7884, 5.3652, 3.5768], [0.0, 3.5768, 7.1536], [0.0, 5.3652, 8.942], [1.7884, 3.5768, 8.942], [1.7884, 5.3652, 7.1536], [0.0, 7.1536, 0.0], [0.0, 8.942, 1.7884], [1.7884, 7.1536, 1.7884], [1.7884, 8.942, 0.0], [0.0, 7.1536, 3.5768], [0.0, 8.942, 5.3652], [1.7884, 7.1536, 5.3652], [1.7884, 8.942, 3.5768], [0.0, 7.1536, 7.1536], [0.0, 8.942, 8.942], [1.7884, 7.1536, 8.942], [1.7884, 8.942, 7.1536], [3.5768, 0.0, 0.0], [3.5768, 1.7884, 1.7884], [5.3652, 0.0, 1.7884], [5.3652, 1.7884, 0.0], [3.5768, 0.0, 3.5768], [3.5768, 1.7884, 5.3652], [5.3652, 0.0, 5.3652], [5.3652, 1.7884, 3.5768], [3.5768, 0.0, 7.1536], [3.5768, 1.7884, 8.942], [5.3652, 0.0, 8.942], [5.3652, 1.7884, 7.1536], [3.5768, 3.5768, 0.0], [3.5768, 5.3652, 1.7884], [5.3652, 3.5768, 1.7884], [5.3652, 5.3652, 0.0], [3.5768, 3.5768, 3.5768], [3.5768, 5.3652, 5.3652], [5.3652, 3.5768, 5.3652], [5.3652, 5.3652, 3.5768], [3.5768, 3.5768, 7.1536], [3.5768, 5.3652, 8.942], [5.3652, 3.5768, 8.942], [5.3652, 5.3652, 7.1536], [3.5768, 7.1536, 0.0], [3.5768, 8.942, 1.7884], [5.3652, 7.1536, 1.7884], [5.3652, 8.942, 0.0], [3.5768, 7.1536, 3.5768], [3.5768, 8.942, 5.3652], [5.3652, 7.1536, 5.3652], [5.3652, 8.942, 3.5768], [3.5768, 7.1536, 7.1536], [3.5768, 8.942, 8.942], [5.3652, 7.1536, 8.942], [5.3652, 8.942, 7.1536], [7.1536, 0.0, 0.0], [7.1536, 1.7884, 1.7884], [8.942, 0.0, 1.7884], [8.942, 1.7884, 0.0], [7.1536, 0.0, 3.5768], [7.1536, 1.7884, 5.3652], [8.942, 0.0, 5.3652], [8.942, 1.7884, 3.5768], [7.1536, 0.0, 7.1536], [7.1536, 1.7884, 8.942], [8.942, 0.0, 8.942], [8.942, 1.7884, 7.1536], [7.1536, 3.5768, 0.0], [7.1536, 5.3652, 1.7884], [8.942, 3.5768, 1.7884], [8.942, 5.3652, 0.0], [7.1536, 3.5768, 3.5768], [7.1536, 5.3652, 5.3652], [8.942, 3.5768, 5.3652], [8.942, 5.3652, 3.5768], [7.1536, 3.5768, 7.1536], [7.1536, 5.3652, 8.942], [8.942, 3.5768, 8.942], [8.942, 5.3652, 7.1536], [7.1536, 7.1536, 0.0], [7.1536, 8.942, 1.7884], [8.942, 7.1536, 1.7884], [8.942, 8.942, 0.0], [7.1536, 7.1536, 3.5768], [7.1536, 8.942, 5.3652], [8.942, 7.1536, 5.3652], [8.942, 8.942, 3.5768], [7.1536, 7.1536, 7.1536], [7.1536, 8.942, 8.942], [8.942, 7.1536, 8.942], [8.942, 8.942, 7.1536]]}, "relaxed_by_dft_angstrom": {"symbols": ["Cu", "Cu", "Cu", "Cu", "Cu", "Cu", "Cu", "Cu", "Cu", "Cu", "Cu", "Cu", "Cu", "Cu", "Cu", "Cu", "Cu", "Cu", "Cu", "Cu", "Cu", "Cu", "Cu", "Cu", "Cu", "Cu", "Cu", "Cu", "Cu", "Cu", "Cu", "Cu", "Cu", "Cu", "Cu", "Cu", "Cu", "Cu", "Cu", "Cu", "Cu", "Cu", "Cu", "Cu", "Cu", "Cu", "Cu", "Cu", "Cu", "Cu", "Cu", "Cu", "Cu", "Cu", "Cu", "Cu", "Cu", "Cu", "Cu", "Cu", "Cu", "Cu", "Cu", "Cu", "Cu", "Cu", "Cu", "Cu", "Cu", "Cu", "Cu", "Cu", "Cu", "Cu", "Cu", "Cu", "Cu", "Cu", "Cu", "Cu", "Cu", "Cu", "Cu", "Cu", "Cu", "Cu", "Cu", "Cu", "Cu", "Cu", "Cu", "Cu", "Cu", "Cu", "Cu", "Cu", "Cu", "Cu", "Cu", "Cu", "Cu", "Cu", "Cu", "Cu", "Cu", "Cu", "Cu", "Cu"], "cell": [[10.7304, 0.0, 0.0], [0.0, 10.7304, 0.0], [0.0, 0.0, 10.7304]], "positions": [[-0.0, -0.0, -0.0], [-0.0, 1.7884, 1.7884], [1.7884, -0.0, 1.7884], [1.7884, 1.7884, -0.0], [-0.0, -0.0, 3.5768], [-0.0, 1.7884, 5.3652], [1.7884, -0.0, 5.3652], [1.7884, 1.7884, 3.5768], [-0.0, -0.0, 7.1536], [-0.0, 1.7884, 8.942], [1.7884, -0.0, 8.942], [1.7884, 1.7884, 7.1536], [-0.0, 3.5768, -0.0], [-0.0, 5.3652, 1.7884], [1.7884, 3.5768, 1.7884], [1.7884, 5.3652, -0.0], [-0.0, 3.5768, 3.5768], [-0.0, 5.3652, 5.3652], [1.7884, 3.5768, 5.3652], [1.7884, 5.3652, 3.5768], [-0.0, 3.5768, 7.1536], [-0.0, 5.3652, 8.942], [1.7884, 3.5768, 8.942], [1.7884, 5.3652, 7.1536], [-0.0, 7.1536, -0.0], [-0.0, 8.942, 1.7884], [1.7884, 7.1536, 1.7884], [1.7884, 8.942, -0.0], [-0.0, 7.1536, 3.5768], [-0.0, 8.942, 5.3652], [1.7884, 7.1536, 5.3652], [1.7884, 8.942, 3.5768], [-0.0, 7.1536, 7.1536], [-0.0, 8.942, 8.942], [1.7884, 7.1536, 8.942], [1.7884, 8.942, 7.1536], [3.5768, -0.0, -0.0], [3.5768, 1.7884, 1.7884], [5.3652, -0.0, 1.7884], [5.3652, 1.7884, -0.0], [3.5768, -0.0, 3.5768], [3.5768, 1.7884, 5.3652], [5.3652, -0.0, 5.3652], [5.3652, 1.7884, 3.5768], [3.5768, -0.0, 7.1536], [3.5768, 1.7884, 8.942], [5.3652, -0.0, 8.942], [5.3652, 1.7884, 7.1536], [3.5768, 3.5768, -0.0], [3.5768, 5.3652, 1.7884], [5.3652, 3.5768, 1.7884], [5.3652, 5.3652, -0.0], [3.5768, 3.5768, 3.5768], [3.5768, 5.3652, 5.3652], [5.3652, 3.5768, 5.3652], [5.3652, 5.3652, 3.5768], [3.5768, 3.5768, 7.1536], [3.5768, 5.3652, 8.942], [5.3652, 3.5768, 8.942], [5.3652, 5.3652, 7.1536], [3.5768, 7.1536, -0.0], [3.5768, 8.942, 1.7884], [5.3652, 7.1536, 1.7884], [5.3652, 8.942, -0.0], [3.5768, 7.1536, 3.5768], [3.5768, 8.942, 5.3652], [5.3652, 7.1536, 5.3652], [5.3652, 8.942, 3.5768], [3.5768, 7.1536, 7.1536], [3.5768, 8.942, 8.942], [5.3652, 7.1536, 8.942], [5.3652, 8.942, 7.1536], [7.1536, -0.0, -0.0], [7.1536, 1.7884, 1.7884], [8.942, -0.0, 1.7884], [8.942, 1.7884, -0.0], [7.1536, -0.0, 3.5768], [7.1536, 1.7884, 5.3652], [8.942, -0.0, 5.3652], [8.942, 1.7884, 3.5768], [7.1536, -0.0, 7.1536], [7.1536, 1.7884, 8.942], [8.942, -0.0, 8.942], [8.942, 1.7884, 7.1536], [7.1536, 3.5768, -0.0], [7.1536, 5.3652, 1.7884], [8.942, 3.5768, 1.7884], [8.942, 5.3652, -0.0], [7.1536, 3.5768, 3.5768], [7.1536, 5.3652, 5.3652], [8.942, 3.5768, 5.3652], [8.942, 5.3652, 3.5768], [7.1536, 3.5768, 7.1536], [7.1536, 5.3652, 8.942], [8.942, 3.5768, 8.942], [8.942, 5.3652, 7.1536], [7.1536, 7.1536, -0.0], [7.1536, 8.942, 1.7884], [8.942, 7.1536, 1.7884], [8.942, 8.942, -0.0], [7.1536, 7.1536, 3.5768], [7.1536, 8.942, 5.3652], [8.942, 7.1536, 5.3652], [8.942, 8.942, 3.5768], [7.1536, 7.1536, 7.1536], [7.1536, 8.942, 8.942], [8.942, 7.1536, 8.942], [8.942, 8.942, 7.1536]]}}, {"cell": "grain with one O", "site": "interstitial, 6 neighbours at 1.97 Å and the next at 3.13", "energy_from_the_grain_eV": 0.0, "k_mesh": [6, 6, 6], "energy_eV": -716739.2328440081, "stress_GPa": [[-1.5471, -0.0, -0.0], [-0.0, -1.5471, -0.0], [-0.0, -0.0, -1.5471]], "total_site_moment_bohr_magnetons": 0.0, "start_made_by": "relaxation in the learned potential PET-OMat", "start_angstrom": {"symbols": ["Cu", "Cu", "Cu", "Cu", "Cu", "Cu", "Cu", "Cu", "Cu", "Cu", "Cu", "Cu", "Cu", "Cu", "Cu", "Cu", "Cu", "Cu", "Cu", "Cu", "Cu", "Cu", "Cu", "Cu", "Cu", "Cu", "Cu", "Cu", "Cu", "Cu", "Cu", "Cu", "Cu", "Cu", "Cu", "Cu", "Cu", "Cu", "Cu", "Cu", "Cu", "Cu", "Cu", "Cu", "Cu", "Cu", "Cu", "Cu", "Cu", "Cu", "Cu", "Cu", "Cu", "Cu", "Cu", "Cu", "Cu", "Cu", "Cu", "Cu", "Cu", "Cu", "Cu", "Cu", "Cu", "Cu", "Cu", "Cu", "Cu", "Cu", "Cu", "Cu", "Cu", "Cu", "Cu", "Cu", "Cu", "Cu", "Cu", "Cu", "Cu", "Cu", "Cu", "Cu", "Cu", "Cu", "Cu", "Cu", "Cu", "Cu", "Cu", "Cu", "Cu", "Cu", "Cu", "Cu", "Cu", "Cu", "Cu", "Cu", "Cu", "Cu", "Cu", "Cu", "Cu", "Cu", "Cu", "Cu", "O"], "cell": [[10.7304, 0.0, 0.0], [0.0, 10.7304, 0.0], [0.0, 0.0, 10.7304]], "positions": [[-0.177136, 0.002831, 0.005463], [-0.019459, 1.812049, 1.814681], [1.789759, 0.002831, 1.972358], [1.789759, 1.969726, 0.005463], [-0.023474, 0.002831, 3.609711], [-0.008087, 1.800677, 5.370663], [1.789759, 0.002831, 5.370663], [1.789759, 1.816064, 3.609711], [-0.023474, 0.002831, 7.131615], [-0.019459, 1.812049, 8.926645], [1.789759, 0.002831, 8.768968], [1.789759, 1.816064, 7.131615], [-0.023474, 3.607079, 0.005463], [-0.008087, 5.368031, 1.803309], [1.789759, 3.607079, 1.818696], [1.789759, 5.368031, 0.005463], [-0.005857, 3.588762, 3.591394], [-0.005396, 5.368031, 5.370663], [1.789759, 3.591238, 5.370663], [1.789759, 5.368031, 3.59387], [-0.005857, 3.588762, 7.149933], [-0.008087, 5.368031, 8.938017], [1.789759, 3.607079, 8.92263], [1.789759, 5.368031, 7.147456], [-0.023474, 7.128983, 0.005463], [-0.019459, 8.924013, 1.814681], [1.789759, 7.128983, 1.818696], [1.789759, 8.766336, 0.005463], [-0.005857, 7.147301, 3.591394], [-0.008087, 8.935385, 5.370663], [1.789759, 7.144824, 5.370663], [1.789759, 8.919998, 3.609711], [-0.005857, 7.147301, 7.149933], [-0.019459, 8.924013, 8.926645], [1.789759, 7.128983, 8.92263], [1.789759, 8.919998, 7.131615], [3.756654, 0.002831, 0.005463], [3.598977, 1.812049, 1.814681], [5.394007, 0.002831, 1.818696], [5.394007, 1.816064, 0.005463], [3.602992, 0.002831, 3.609711], [3.587605, 1.800677, 5.370663], [5.378166, 0.002831, 5.370663], [5.37569, 1.798448, 3.591394], [3.602992, 0.002831, 7.131615], [3.598977, 1.812049, 8.926645], [5.394007, 0.002831, 8.92263], [5.37569, 1.798448, 7.149933], [3.602992, 3.607079, 0.005463], [3.587605, 5.368031, 1.803309], [5.37569, 3.588762, 1.80108], [5.378166, 5.368031, 0.005463], [3.585376, 3.588762, 3.591394], [3.584914, 5.368031, 5.370663], [5.371699, 3.584771, 5.370663], [5.371699, 5.368031, 3.587403], [3.585376, 3.588762, 7.149933], [3.587605, 5.368031, 8.938017], [5.37569, 3.588762, 8.940247], [5.371699, 5.368031, 7.153924], [3.602992, 7.128983, 0.005463], [3.598977, 8.924013, 1.814681], [5.37569, 7.147301, 1.80108], [5.394007, 8.919998, 0.005463], [3.585376, 7.147301, 3.591394], [3.587605, 8.935385, 5.370663], [5.371699, 7.151292, 5.370663], [5.37569, 8.937615, 3.591394], [3.585376, 7.147301, 7.149933], [3.598977, 8.924013, 8.926645], [5.37569, 7.147301, 8.940247], [5.37569, 8.937615, 7.149933], [7.154959, 0.002831, 0.005463], [7.154959, 1.800677, 1.803309], [8.915911, 0.002831, 1.818696], [8.915911, 1.816064, 0.005463], [7.154959, 0.002831, 3.59387], [7.154959, 1.797986, 5.370663], [8.931752, 0.002831, 5.370663], [8.934229, 1.798448, 3.591394], [7.154959, 0.002831, 7.147456], [7.154959, 1.800677, 8.938017], [8.915911, 0.002831, 8.92263], [8.934229, 1.798448, 7.149933], [7.154959, 3.591238, 0.005463], [7.154959, 5.368031, 1.800618], [8.934229, 3.588762, 1.80108], [8.931752, 5.368031, 0.005463], [7.154959, 3.584771, 3.587403], [7.154959, 5.368031, 5.370663], [8.93822, 3.584771, 5.370663], [8.93822, 5.368031, 3.587403], [7.154959, 3.584771, 7.153924], [7.154959, 5.368031, 8.940708], [8.934229, 3.588762, 8.940247], [8.93822, 5.368031, 7.153924], [7.154959, 7.144824, 0.005463], [7.154959, 8.935385, 1.803309], [8.934229, 7.147301, 1.80108], [8.915911, 8.919998, 0.005463], [7.154959, 7.151292, 3.587403], [7.154959, 8.938076, 5.370663], [8.93822, 7.151292, 5.370663], [8.934229, 8.937615, 3.591394], [7.154959, 7.151292, 7.153924], [7.154959, 8.935385, 8.938017], [8.934229, 7.147301, 8.940247], [8.934229, 8.937615, 7.149933], [1.789759, 0.002831, 0.005463]]}, "relaxed_by_dft_angstrom": {"symbols": ["Cu", "Cu", "Cu", "Cu", "Cu", "Cu", "Cu", "Cu", "Cu", "Cu", "Cu", "Cu", "Cu", "Cu", "Cu", "Cu", "Cu", "Cu", "Cu", "Cu", "Cu", "Cu", "Cu", "Cu", "Cu", "Cu", "Cu", "Cu", "Cu", "Cu", "Cu", "Cu", "Cu", "Cu", "Cu", "Cu", "Cu", "Cu", "Cu", "Cu", "Cu", "Cu", "Cu", "Cu", "Cu", "Cu", "Cu", "Cu", "Cu", "Cu", "Cu", "Cu", "Cu", "Cu", "Cu", "Cu", "Cu", "Cu", "Cu", "Cu", "Cu", "Cu", "Cu", "Cu", "Cu", "Cu", "Cu", "Cu", "Cu", "Cu", "Cu", "Cu", "Cu", "Cu", "Cu", "Cu", "Cu", "Cu", "Cu", "Cu", "Cu", "Cu", "Cu", "Cu", "Cu", "Cu", "Cu", "Cu", "Cu", "Cu", "Cu", "Cu", "Cu", "Cu", "Cu", "Cu", "Cu", "Cu", "Cu", "Cu", "Cu", "Cu", "Cu", "Cu", "Cu", "Cu", "Cu", "Cu", "O"], "cell": [[10.7304, 0.0, 0.0], [0.0, 10.7304, 0.0], [0.0, 0.0, 10.7304]], "positions": [[-0.177136, 0.002831, 0.005463], [-0.019459, 1.812049, 1.814681], [1.789759, 0.002831, 1.972358], [1.789759, 1.969726, 0.005463], [-0.023474, 0.002831, 3.609711], [-0.008087, 1.800677, 5.370663], [1.789759, 0.002831, 5.370663], [1.789759, 1.816064, 3.609711], [-0.023474, 0.002831, 7.131615], [-0.019459, 1.812049, 8.926645], [1.789759, 0.002831, 8.768968], [1.789759, 1.816064, 7.131615], [-0.023474, 3.607079, 0.005463], [-0.008087, 5.368031, 1.803309], [1.789759, 3.607079, 1.818696], [1.789759, 5.368031, 0.005463], [-0.005857, 3.588762, 3.591394], [-0.005396, 5.368031, 5.370663], [1.789759, 3.591238, 5.370663], [1.789759, 5.368031, 3.59387], [-0.005857, 3.588762, 7.149933], [-0.008087, 5.368031, 8.938017], [1.789759, 3.607079, 8.92263], [1.789759, 5.368031, 7.147456], [-0.023474, 7.128983, 0.005463], [-0.019459, 8.924013, 1.814681], [1.789759, 7.128983, 1.818696], [1.789759, 8.766336, 0.005463], [-0.005857, 7.147301, 3.591394], [-0.008087, 8.935385, 5.370663], [1.789759, 7.144824, 5.370663], [1.789759, 8.919998, 3.609711], [-0.005857, 7.147301, 7.149933], [-0.019459, 8.924013, 8.926645], [1.789759, 7.128983, 8.92263], [1.789759, 8.919998, 7.131615], [3.756654, 0.002831, 0.005463], [3.598977, 1.812049, 1.814681], [5.394007, 0.002831, 1.818696], [5.394007, 1.816064, 0.005463], [3.602992, 0.002831, 3.609711], [3.587605, 1.800677, 5.370663], [5.378166, 0.002831, 5.370663], [5.37569, 1.798448, 3.591394], [3.602992, 0.002831, 7.131615], [3.598977, 1.812049, 8.926645], [5.394007, 0.002831, 8.92263], [5.37569, 1.798448, 7.149933], [3.602992, 3.607079, 0.005463], [3.587605, 5.368031, 1.803309], [5.37569, 3.588762, 1.80108], [5.378166, 5.368031, 0.005463], [3.585376, 3.588762, 3.591394], [3.584914, 5.368031, 5.370663], [5.371699, 3.584771, 5.370663], [5.371699, 5.368031, 3.587403], [3.585376, 3.588762, 7.149933], [3.587605, 5.368031, 8.938017], [5.37569, 3.588762, 8.940247], [5.371699, 5.368031, 7.153924], [3.602992, 7.128983, 0.005463], [3.598977, 8.924013, 1.814681], [5.37569, 7.147301, 1.80108], [5.394007, 8.919998, 0.005463], [3.585376, 7.147301, 3.591394], [3.587605, 8.935385, 5.370663], [5.371699, 7.151292, 5.370663], [5.37569, 8.937615, 3.591394], [3.585376, 7.147301, 7.149933], [3.598977, 8.924013, 8.926645], [5.37569, 7.147301, 8.940247], [5.37569, 8.937615, 7.149933], [7.154959, 0.002831, 0.005463], [7.154959, 1.800677, 1.803309], [8.915911, 0.002831, 1.818696], [8.915911, 1.816064, 0.005463], [7.154959, 0.002831, 3.59387], [7.154959, 1.797986, 5.370663], [8.931752, 0.002831, 5.370663], [8.934229, 1.798448, 3.591394], [7.154959, 0.002831, 7.147456], [7.154959, 1.800677, 8.938017], [8.915911, 0.002831, 8.92263], [8.934229, 1.798448, 7.149933], [7.154959, 3.591238, 0.005463], [7.154959, 5.368031, 1.800618], [8.934229, 3.588762, 1.80108], [8.931752, 5.368031, 0.005463], [7.154959, 3.584771, 3.587403], [7.154959, 5.368031, 5.370663], [8.93822, 3.584771, 5.370663], [8.93822, 5.368031, 3.587403], [7.154959, 3.584771, 7.153924], [7.154959, 5.368031, 8.940708], [8.934229, 3.588762, 8.940247], [8.93822, 5.368031, 7.153924], [7.154959, 7.144824, 0.005463], [7.154959, 8.935385, 1.803309], [8.934229, 7.147301, 1.80108], [8.915911, 8.919998, 0.005463], [7.154959, 7.151292, 3.587403], [7.154959, 8.938076, 5.370663], [8.93822, 7.151292, 5.370663], [8.934229, 8.937615, 3.591394], [7.154959, 7.151292, 7.153924], [7.154959, 8.935385, 8.938017], [8.934229, 7.147301, 8.940247], [8.934229, 8.937615, 7.149933], [1.789759, 0.002831, 0.005463]]}}, {"cell": "grain with one O", "site": "interstitial, 4 neighbours at 1.85 Å and the next at 3.00", "energy_from_the_grain_eV": 0.43, "k_mesh": [6, 6, 6], "energy_eV": -716738.7787307887, "stress_GPa": [[-1.8551, -0.0, -0.0], [-0.0, -1.8551, 0.0], [-0.0, 0.0, -1.8551]], "total_site_moment_bohr_magnetons": 0.0, "start_made_by": "relaxation in the learned potential PET-OMat", "start_angstrom": {"symbols": ["Cu", "Cu", "Cu", "Cu", "Cu", "Cu", "Cu", "Cu", "Cu", "Cu", "Cu", "Cu", "Cu", "Cu", "Cu", "Cu", "Cu", "Cu", "Cu", "Cu", "Cu", "Cu", "Cu", "Cu", "Cu", "Cu", "Cu", "Cu", "Cu", "Cu", "Cu", "Cu", "Cu", "Cu", "Cu", "Cu", "Cu", "Cu", "Cu", "Cu", "Cu", "Cu", "Cu", "Cu", "Cu", "Cu", "Cu", "Cu", "Cu", "Cu", "Cu", "Cu", "Cu", "Cu", "Cu", "Cu", "Cu", "Cu", "Cu", "Cu", "Cu", "Cu", "Cu", "Cu", "Cu", "Cu", "Cu", "Cu", "Cu", "Cu", "Cu", "Cu", "Cu", "Cu", "Cu", "Cu", "Cu", "Cu", "Cu", "Cu", "Cu", "Cu", "Cu", "Cu", "Cu", "Cu", "Cu", "Cu", "Cu", "Cu", "Cu", "Cu", "Cu", "Cu", "Cu", "Cu", "Cu", "Cu", "Cu", "Cu", "Cu", "Cu", "Cu", "Cu", "Cu", "Cu", "Cu", "Cu", "O"], "cell": [[10.7304, 0.0, 0.0], [0.0, 10.7304, 0.0], [0.0, 0.0, 10.7304]], "positions": [[-0.171214, -0.169742, -0.16711], [-0.171214, 1.963804, 1.966436], [1.962332, -0.169742, 1.966436], [1.962332, 1.963804, -0.16711], [-0.010561, -0.009089, 3.616942], [-0.002437, 1.795027, 5.372478], [1.793555, -0.000965, 5.372478], [1.801679, 1.803151, 3.616942], [-0.002437, -0.000965, 7.157248], [-0.010561, 1.803151, 8.912784], [1.801679, -0.009089, 8.912784], [1.793555, 1.795027, 7.157248], [-0.010561, 3.61431, -0.006457], [-0.002437, 5.369846, 1.797659], [1.801679, 3.61431, 1.805783], [1.793555, 5.369846, 0.001667], [-0.006841, 3.63692, 3.639552], [-0.004069, 5.380516, 5.383148], [1.7955, 3.590026, 5.38261], [1.7955, 5.379978, 3.592658], [-0.004382, 3.590026, 7.147117], [-0.004382, 5.379978, 8.937069], [1.797959, 3.63692, 8.890175], [1.795187, 5.380516, 7.146578], [-0.002437, 7.154616, 0.001667], [-0.010561, 8.910152, 1.805783], [1.793555, 7.154616, 1.797659], [1.801679, 8.910152, -0.006457], [-0.004382, 7.144485, 3.592658], [-0.004382, 8.934437, 5.38261], [1.795187, 7.143946, 5.383148], [1.797959, 8.887543, 3.639552], [-0.004069, 7.143946, 7.146578], [-0.006841, 8.887543, 8.890175], [1.7955, 7.144485, 8.937069], [1.7955, 8.934437, 7.147117], [3.612838, -0.009089, -0.006457], [3.612838, 1.803151, 1.805783], [5.368374, -0.000965, 1.797659], [5.368374, 1.795027, 0.001667], [3.635447, -0.005369, 3.639552], [3.588553, 1.796972, 5.38261], [5.379044, -0.002597, 5.383148], [5.378505, 1.796972, 3.592658], [3.588553, -0.00291, 7.147117], [3.635447, 1.799431, 8.890175], [5.378505, -0.00291, 8.937069], [5.379044, 1.796659, 7.146578], [3.635447, 3.63692, -0.002737], [3.588553, 5.379978, 1.799604], [5.378505, 3.590026, 1.799604], [5.379044, 5.380516, 3.5e-05], [3.580424, 3.581896, 3.584528], [3.5855, 5.368439, 5.371071], [5.366967, 3.586972, 5.371071], [5.366967, 5.368439, 3.589604], [3.591616, 3.593088, 7.144376], [3.591616, 5.382718, 8.934006], [5.381246, 3.593088, 8.934006], [5.37114, 5.372612, 7.154482], [3.588553, 7.144485, -0.000278], [3.635447, 8.887543, 1.802063], [5.379044, 7.143946, 1.799291], [5.378505, 8.934437, -0.000278], [3.591616, 7.141744, 3.59572], [3.591616, 8.931374, 5.38535], [5.37114, 7.15185, 5.375244], [5.381246, 8.931374, 3.59572], [3.5855, 7.156023, 7.158655], [3.580424, 8.942566, 8.945198], [5.366967, 7.156023, 8.940122], [5.366967, 8.93749, 7.158655], [7.153144, -0.000965, 0.001667], [7.153144, 1.795027, 1.797659], [8.90868, -0.009089, 1.805783], [8.90868, 1.803151, -0.006457], [7.143012, -0.00291, 3.592658], [7.142474, 1.796659, 5.383148], [8.932964, -0.00291, 5.38261], [8.88607, 1.799431, 3.639552], [7.142474, -0.002597, 7.146578], [7.143012, 1.796972, 8.937069], [8.88607, -0.005369, 8.890175], [8.932964, 1.796972, 7.147117], [7.143012, 3.590026, -0.000278], [7.142474, 5.380516, 1.799291], [8.88607, 3.63692, 1.802063], [8.932964, 5.379978, -0.000278], [7.140272, 3.593088, 3.59572], [7.150378, 5.372612, 5.375244], [8.929902, 3.593088, 5.38535], [8.929902, 5.382718, 3.59572], [7.154551, 3.586972, 7.158655], [7.154551, 5.368439, 8.940122], [8.941094, 3.581896, 8.945198], [8.936018, 5.368439, 7.158655], [7.142474, 7.143946, 3.5e-05], [7.143012, 8.934437, 1.799604], [8.932964, 7.144485, 1.799604], [8.88607, 8.887543, -0.002737], [7.154551, 7.156023, 3.589604], [7.154551, 8.93749, 5.371071], [8.936018, 7.156023, 5.371071], [8.941094, 8.942566, 3.584528], [7.150378, 7.15185, 7.154482], [7.140272, 8.931374, 8.934006], [8.929902, 7.141744, 8.934006], [8.929902, 8.931374, 7.144376], [0.895559, 0.897031, 0.899663]]}, "relaxed_by_dft_angstrom": {"symbols": ["Cu", "Cu", "Cu", "Cu", "Cu", "Cu", "Cu", "Cu", "Cu", "Cu", "Cu", "Cu", "Cu", "Cu", "Cu", "Cu", "Cu", "Cu", "Cu", "Cu", "Cu", "Cu", "Cu", "Cu", "Cu", "Cu", "Cu", "Cu", "Cu", "Cu", "Cu", "Cu", "Cu", "Cu", "Cu", "Cu", "Cu", "Cu", "Cu", "Cu", "Cu", "Cu", "Cu", "Cu", "Cu", "Cu", "Cu", "Cu", "Cu", "Cu", "Cu", "Cu", "Cu", "Cu", "Cu", "Cu", "Cu", "Cu", "Cu", "Cu", "Cu", "Cu", "Cu", "Cu", "Cu", "Cu", "Cu", "Cu", "Cu", "Cu", "Cu", "Cu", "Cu", "Cu", "Cu", "Cu", "Cu", "Cu", "Cu", "Cu", "Cu", "Cu", "Cu", "Cu", "Cu", "Cu", "Cu", "Cu", "Cu", "Cu", "Cu", "Cu", "Cu", "Cu", "Cu", "Cu", "Cu", "Cu", "Cu", "Cu", "Cu", "Cu", "Cu", "Cu", "Cu", "Cu", "Cu", "Cu", "O"], "cell": [[10.7304, 0.0, 0.0], [0.0, 10.7304, 0.0], [0.0, 0.0, 10.7304]], "positions": [[-0.171214, -0.169742, -0.16711], [-0.171214, 1.963804, 1.966436], [1.962332, -0.169742, 1.966436], [1.962332, 1.963804, -0.16711], [-0.010561, -0.009089, 3.616942], [-0.002437, 1.795027, 5.372478], [1.793555, -0.000965, 5.372478], [1.801679, 1.803151, 3.616942], [-0.002437, -0.000965, 7.157248], [-0.010561, 1.803151, 8.912784], [1.801679, -0.009089, 8.912784], [1.793555, 1.795027, 7.157248], [-0.010561, 3.61431, -0.006457], [-0.002437, 5.369846, 1.797659], [1.801679, 3.61431, 1.805783], [1.793555, 5.369846, 0.001667], [-0.006841, 3.63692, 3.639552], [-0.004069, 5.380516, 5.383148], [1.7955, 3.590026, 5.38261], [1.7955, 5.379978, 3.592658], [-0.004382, 3.590026, 7.147117], [-0.004382, 5.379978, 8.937069], [1.797959, 3.63692, 8.890175], [1.795187, 5.380516, 7.146578], [-0.002437, 7.154616, 0.001667], [-0.010561, 8.910152, 1.805783], [1.793555, 7.154616, 1.797659], [1.801679, 8.910152, -0.006457], [-0.004382, 7.144485, 3.592658], [-0.004382, 8.934437, 5.38261], [1.795187, 7.143946, 5.383148], [1.797959, 8.887543, 3.639552], [-0.004069, 7.143946, 7.146578], [-0.006841, 8.887543, 8.890175], [1.7955, 7.144485, 8.937069], [1.7955, 8.934437, 7.147117], [3.612838, -0.009089, -0.006457], [3.612838, 1.803151, 1.805783], [5.368374, -0.000965, 1.797659], [5.368374, 1.795027, 0.001667], [3.635447, -0.005369, 3.639552], [3.588553, 1.796972, 5.38261], [5.379044, -0.002597, 5.383148], [5.378505, 1.796972, 3.592658], [3.588553, -0.00291, 7.147117], [3.635447, 1.799431, 8.890175], [5.378505, -0.00291, 8.937069], [5.379044, 1.796659, 7.146578], [3.635447, 3.63692, -0.002737], [3.588553, 5.379978, 1.799604], [5.378505, 3.590026, 1.799604], [5.379044, 5.380516, 3.5e-05], [3.580424, 3.581896, 3.584528], [3.5855, 5.368439, 5.371071], [5.366967, 3.586972, 5.371071], [5.366967, 5.368439, 3.589604], [3.591616, 3.593088, 7.144376], [3.591616, 5.382718, 8.934006], [5.381246, 3.593088, 8.934006], [5.37114, 5.372612, 7.154482], [3.588553, 7.144485, -0.000278], [3.635447, 8.887543, 1.802063], [5.379044, 7.143946, 1.799291], [5.378505, 8.934437, -0.000278], [3.591616, 7.141744, 3.59572], [3.591616, 8.931374, 5.38535], [5.37114, 7.15185, 5.375244], [5.381246, 8.931374, 3.59572], [3.5855, 7.156023, 7.158655], [3.580424, 8.942566, 8.945198], [5.366967, 7.156023, 8.940122], [5.366967, 8.93749, 7.158655], [7.153144, -0.000965, 0.001667], [7.153144, 1.795027, 1.797659], [8.90868, -0.009089, 1.805783], [8.90868, 1.803151, -0.006457], [7.143012, -0.00291, 3.592658], [7.142474, 1.796659, 5.383148], [8.932964, -0.00291, 5.38261], [8.88607, 1.799431, 3.639552], [7.142474, -0.002597, 7.146578], [7.143012, 1.796972, 8.937069], [8.88607, -0.005369, 8.890175], [8.932964, 1.796972, 7.147117], [7.143012, 3.590026, -0.000278], [7.142474, 5.380516, 1.799291], [8.88607, 3.63692, 1.802063], [8.932964, 5.379978, -0.000278], [7.140272, 3.593088, 3.59572], [7.150378, 5.372612, 5.375244], [8.929902, 3.593088, 5.38535], [8.929902, 5.382718, 3.59572], [7.154551, 3.586972, 7.158655], [7.154551, 5.368439, 8.940122], [8.941094, 3.581896, 8.945198], [8.936018, 5.368439, 7.158655], [7.142474, 7.143946, 3.5e-05], [7.143012, 8.934437, 1.799604], [8.932964, 7.144485, 1.799604], [8.88607, 8.887543, -0.002737], [7.154551, 7.156023, 3.589604], [7.154551, 8.93749, 5.371071], [8.936018, 7.156023, 5.371071], [8.941094, 8.942566, 3.584528], [7.150378, 7.15185, 7.154482], [7.140272, 8.931374, 8.934006], [8.929902, 7.141744, 8.934006], [8.929902, 8.931374, 7.144376], [0.895559, 0.897031, 0.899663]]}}, {"cell": "grain with one O", "site": "in place of one Cu, 3 neighbours at 1.97 Å and the next at 2.66", "energy_from_the_grain_eV": 0.44, "k_mesh": [6, 6, 6], "energy_eV": -710107.6128796439, "stress_GPa": [[-0.1, 0.007, 0.007], [0.007, -0.1, -0.007], [0.007, -0.007, -0.1]], "total_site_moment_bohr_magnetons": 0.0, "start_made_by": "relaxation in the learned potential PET-OMat", "start_angstrom": {"symbols": ["O", "Cu", "Cu", "Cu", "Cu", "Cu", "Cu", "Cu", "Cu", "Cu", "Cu", "Cu", "Cu", "Cu", "Cu", "Cu", "Cu", "Cu", "Cu", "Cu", "Cu", "Cu", "Cu", "Cu", "Cu", "Cu", "Cu", "Cu", "Cu", "Cu", "Cu", "Cu", "Cu", "Cu", "Cu", "Cu", "Cu", "Cu", "Cu", "Cu", "Cu", "Cu", "Cu", "Cu", "Cu", "Cu", "Cu", "Cu", "Cu", "Cu", "Cu", "Cu", "Cu", "Cu", "Cu", "Cu", "Cu", "Cu", "Cu", "Cu", "Cu", "Cu", "Cu", "Cu", "Cu", "Cu", "Cu", "Cu", "Cu", "Cu", "Cu", "Cu", "Cu", "Cu", "Cu", "Cu", "Cu", "Cu", "Cu", "Cu", "Cu", "Cu", "Cu", "Cu", "Cu", "Cu", "Cu", "Cu", "Cu", "Cu", "Cu", "Cu", "Cu", "Cu", "Cu", "Cu", "Cu", "Cu", "Cu", "Cu", "Cu", "Cu", "Cu", "Cu", "Cu", "Cu", "Cu", "Cu"], "cell": [[10.7304, 0.0, 0.0], [0.0, 10.7304, 0.0], [0.0, 0.0, 10.7304]], "positions": [[0.445727, -0.442081, -0.438811], [-0.00727, 1.785734, 1.789005], [1.778753, 0.016508, 1.805917], [1.778753, 1.802647, 0.019778], [-0.006157, 0.009803, 3.577549], [-0.004944, 1.799852, 5.371095], [1.784721, 0.008088, 5.373065], [1.780953, 1.794272, 3.582163], [-0.010128, 0.013774, 7.142146], [-0.012862, 1.802647, 8.958564], [1.808177, 0.038202, 8.92914], [1.783096, 1.800162, 7.159474], [-0.006157, 3.574278, 0.013073], [-0.004944, 5.367824, 1.803123], [1.780953, 3.578892, 1.797543], [1.784721, 5.369795, 0.011358], [-0.004786, 3.587723, 3.590994], [-0.004319, 5.377295, 5.380565], [1.78565, 3.581588, 5.371639], [1.78565, 5.368369, 3.584859], [-0.003126, 3.585213, 7.162923], [-0.004442, 5.369795, 8.952596], [1.783115, 3.579928, 8.954201], [1.785246, 5.367952, 7.161376], [-0.010128, 7.138875, 0.017045], [-0.012862, 8.955293, 1.805917], [1.783096, 7.156203, 1.803433], [1.808177, 8.925869, 0.041473], [-0.003126, 7.159652, 3.588484], [-0.004442, 8.949325, 5.373065], [1.785246, 7.158105, 5.371223], [1.783115, 8.950931, 3.583199], [-0.004843, 7.166999, 7.170269], [-0.034556, 8.925869, 8.92914], [1.787315, 7.151763, 8.950001], [1.787315, 8.946731, 7.155034], [3.595171, 0.013774, 0.017045], [3.569835, 1.793218, 1.796488], [5.366222, 0.00859, 1.803123], [5.366222, 1.799852, 0.01186], [3.574394, 0.006772, 3.588484], [3.574602, 1.795831, 5.371674], [5.356751, 0.007965, 5.380565], [5.36323, 1.795834, 3.584906], [3.567047, 0.008489, 7.170269], [3.577843, 1.800162, 8.95422], [5.364251, 0.008088, 8.952596], [5.365643, 1.795831, 7.162715], [3.574394, 3.585213, 0.010043], [3.574602, 5.368403, 1.799102], [5.36323, 3.581635, 1.799105], [5.356751, 5.377295, 0.011236], [3.573564, 3.582089, 3.585359], [3.573923, 5.371861, 5.375132], [5.362644, 3.583607, 5.374672], [5.362644, 5.371401, 3.586877], [3.574813, 3.583634, 7.162504], [3.575941, 5.367952, 8.952071], [5.365677, 3.581588, 8.951667], [5.362185, 5.371861, 7.163394], [3.567047, 7.166999, 0.01176], [3.577843, 8.95095, 1.803433], [5.365643, 7.159444, 1.799102], [5.364251, 8.949325, 0.011358], [3.574813, 7.159233, 3.586904], [3.575941, 8.9488, 5.371223], [5.362185, 7.160123, 5.375132], [5.365677, 8.948396, 3.584859], [3.573679, 7.160367, 7.163638], [3.582283, 8.946731, 8.950001], [5.366094, 7.158105, 8.952071], [5.366094, 8.9488, 7.161376], [7.159768, 0.009803, 0.013073], [7.155796, 1.79338, 1.79665], [8.948312, 0.010916, 1.789005], [8.948312, 1.785734, 0.014187], [7.146323, 0.008432, 3.590994], [7.152411, 1.795834, 5.374086], [8.934194, 0.00859, 5.371095], [8.940666, 1.79338, 3.581521], [7.148833, 0.006772, 7.162923], [7.155154, 1.794272, 8.956364], [8.931399, 0.016508, 8.958564], [8.940828, 1.793218, 7.167482], [7.146323, 3.587723, 0.011703], [7.152411, 5.370816, 1.799105], [8.940666, 3.57825, 1.79665], [8.934194, 5.367824, 0.01186], [7.151761, 3.582285, 3.585556], [7.150439, 5.371401, 5.374672], [8.938212, 3.581635, 5.374086], [8.938212, 5.370816, 3.584906], [7.151957, 3.582089, 7.163752], [7.152458, 5.368369, 8.951667], [8.939774, 3.578892, 8.956364], [8.938215, 5.368403, 7.162715], [7.148833, 7.159652, 0.010043], [7.155154, 8.953093, 1.797543], [8.940828, 7.164211, 1.796488], [8.931399, 8.955293, 0.019778], [7.151957, 7.160482, 3.585359], [7.152458, 8.948396, 5.371639], [8.938215, 7.159444, 5.371674], [8.939774, 8.953093, 3.582163], [7.150412, 7.159233, 7.162504], [7.154118, 8.950931, 8.954201], [8.933884, 7.156203, 8.95422], [8.933884, 8.95095, 7.159474]]}, "relaxed_by_dft_angstrom": {"symbols": ["O", "Cu", "Cu", "Cu", "Cu", "Cu", "Cu", "Cu", "Cu", "Cu", "Cu", "Cu", "Cu", "Cu", "Cu", "Cu", "Cu", "Cu", "Cu", "Cu", "Cu", "Cu", "Cu", "Cu", "Cu", "Cu", "Cu", "Cu", "Cu", "Cu", "Cu", "Cu", "Cu", "Cu", "Cu", "Cu", "Cu", "Cu", "Cu", "Cu", "Cu", "Cu", "Cu", "Cu", "Cu", "Cu", "Cu", "Cu", "Cu", "Cu", "Cu", "Cu", "Cu", "Cu", "Cu", "Cu", "Cu", "Cu", "Cu", "Cu", "Cu", "Cu", "Cu", "Cu", "Cu", "Cu", "Cu", "Cu", "Cu", "Cu", "Cu", "Cu", "Cu", "Cu", "Cu", "Cu", "Cu", "Cu", "Cu", "Cu", "Cu", "Cu", "Cu", "Cu", "Cu", "Cu", "Cu", "Cu", "Cu", "Cu", "Cu", "Cu", "Cu", "Cu", "Cu", "Cu", "Cu", "Cu", "Cu", "Cu", "Cu", "Cu", "Cu", "Cu", "Cu", "Cu", "Cu", "Cu"], "cell": [[10.7304, 0.0, 0.0], [0.0, 10.7304, 0.0], [0.0, 0.0, 10.7304]], "positions": [[0.456313, -0.452667, -0.449396], [-0.008964, 1.790445, 1.793715], [1.778449, 0.01651, 1.807387], [1.778449, 1.804117, 0.01978], [-0.007804, 0.01145, 3.579837], [-0.004653, 1.799877, 5.370971], [1.784476, 0.007728, 5.373373], [1.779776, 1.793093, 3.58084], [-0.010814, 0.01446, 7.138407], [-0.012864, 1.804117, 8.958868], [1.808621, 0.039233, 8.928696], [1.781637, 1.799493, 7.160209], [-0.007804, 3.576566, 0.014721], [-0.004653, 5.367701, 1.803147], [1.779776, 3.57757, 1.796364], [1.784476, 5.370102, 0.010999], [-0.00544, 3.589498, 3.592769], [-0.00393, 5.377004, 5.380275], [1.785708, 3.58044, 5.371097], [1.785708, 5.367826, 3.58371], [-0.003755, 3.585297, 7.162673], [-0.004082, 5.370102, 8.952841], [1.782617, 3.579273, 8.9547], [1.785302, 5.36728, 7.161643], [-0.010814, 7.135136, 0.017731], [-0.012864, 8.955597, 1.807387], [1.781637, 7.156938, 1.802764], [1.808621, 8.925425, 0.042504], [-0.003755, 7.159402, 3.588567], [-0.004082, 8.94957, 5.373373], [1.785302, 7.158372, 5.370551], [1.782617, 8.951429, 3.582543], [-0.005815, 7.166764, 7.170035], [-0.035587, 8.925425, 8.928696], [1.78732, 7.151615, 8.949997], [1.78732, 8.946726, 7.154885], [3.59891, 0.01446, 0.017731], [3.569593, 1.792155, 1.795425], [5.366345, 0.008299, 1.803147], [5.366345, 1.799877, 0.01157], [3.574644, 0.007401, 3.588567], [3.574649, 1.796376, 5.370931], [5.357042, 0.007576, 5.380275], [5.36324, 1.796209, 3.584652], [3.567282, 0.009461, 7.170035], [3.577108, 1.799493, 8.95568], [5.363944, 0.007728, 8.952841], [5.366386, 1.796376, 7.162667], [3.574644, 3.585297, 0.010672], [3.574649, 5.36766, 1.799647], [5.36324, 3.581381, 1.79948], [5.357042, 5.377004, 0.010846], [3.573587, 3.581556, 3.584826], [3.573361, 5.37125, 5.37452], [5.363044, 3.583807, 5.374273], [5.363044, 5.371002, 3.587078], [3.575653, 3.583127, 7.161664], [3.575674, 5.36728, 8.952015], [5.36622, 3.58044, 8.951608], [5.362796, 5.37125, 7.163955], [3.567282, 7.166764, 0.012731], [3.577108, 8.952409, 1.802764], [5.366386, 7.159397, 1.799647], [5.363944, 8.94957, 0.010999], [3.575653, 7.158393, 3.586398], [3.575674, 8.948744, 5.370551], [5.362796, 7.160685, 5.37452], [5.36622, 8.948337, 3.58371], [3.575122, 7.158924, 7.162195], [3.582431, 8.946726, 8.949997], [5.366766, 7.158372, 8.952015], [5.366766, 8.948744, 7.161643], [7.15748, 0.01145, 0.014721], [7.155315, 1.79348, 1.79675], [8.943601, 0.01261, 1.793715], [8.943601, 1.790445, 0.015881], [7.144548, 0.009086, 3.592769], [7.152665, 1.796209, 5.374077], [8.934169, 0.008299, 5.370971], [8.940566, 1.79348, 3.582002], [7.148749, 0.007401, 7.162673], [7.156476, 1.793093, 8.957541], [8.929929, 0.01651, 8.958868], [8.941891, 1.792155, 7.167724], [7.144548, 3.589498, 0.012357], [7.152665, 5.370806, 1.79948], [8.940566, 3.578731, 1.79675], [8.934169, 5.367701, 0.01157], [7.152181, 3.581865, 3.585136], [7.150238, 5.371002, 5.374273], [8.937837, 3.581381, 5.374077], [8.937837, 5.370806, 3.584652], [7.15249, 3.581556, 7.16373], [7.153606, 5.367826, 8.951608], [8.940953, 3.57757, 8.957541], [8.93767, 5.36766, 7.162667], [7.148749, 7.159402, 0.010672], [7.156476, 8.95427, 1.796364], [8.941891, 7.164453, 1.795425], [8.929929, 8.955597, 0.01978], [7.15249, 7.160459, 3.584826], [7.153606, 8.948337, 5.371097], [8.93767, 7.159397, 5.370931], [8.940953, 8.95427, 3.58084], [7.150919, 7.158393, 7.161664], [7.154773, 8.951429, 8.9547], [8.934553, 7.156938, 8.95568], [8.934553, 8.952409, 7.160209]]}}, {"cell": "clean Σ5(210) tilt boundary", "dft_version": "0.2.0", "k_mesh": [5, 4, 2], "energy_eV": -583541.2245810655, "stress_GPa": [[1.6863, 0.0022, -0.0422], [0.0022, 2.2322, -0.0148], [-0.0422, -0.0148, 0.4077]], "total_site_moment_bohr_magnetons": 0.0, "start_made_by": "relaxation in the learned potential PET-OMat", "start_angstrom": {"symbols": ["Cu", "Cu", "Cu", "Cu", "Cu", "Cu", "Cu", "Cu", "Cu", "Cu", "Cu", "Cu", "Cu", "Cu", "Cu", "Cu", "Cu", "Cu", "Cu", "Cu", "Cu", "Cu", "Cu", "Cu", "Cu", "Cu", "Cu", "Cu", "Cu", "Cu", "Cu", "Cu", "Cu", "Cu", "Cu", "Cu", "Cu", "Cu", "Cu", "Cu", "Cu", "Cu", "Cu", "Cu", "Cu", "Cu", "Cu", "Cu", "Cu", "Cu", "Cu", "Cu", "Cu", "Cu", "Cu", "Cu", "Cu", "Cu", "Cu", "Cu", "Cu", "Cu", "Cu", "Cu", "Cu", "Cu", "Cu", "Cu", "Cu", "Cu", "Cu", "Cu", "Cu", "Cu", "Cu", "Cu", "Cu", "Cu", "Cu", "Cu", "Cu", "Cu", "Cu", "Cu", "Cu", "Cu", "Cu", "Cu"], "cell": [[7.1536, 0.0, 0.0], [0.0, 7.997968, -0.0], [1.758593, 0.866447, 18.300013]], "positions": [[3.562939, 0.94351, 14.136372], [5.345896, 2.512504, 15.267033], [3.558247, 4.099285, 15.811182], [3.557075, 1.659672, 16.693875], [5.344671, 3.305756, 17.542357], [7.162472, 0.019972, 0.011272], [1.796867, 1.599619, 0.7802], [3.584463, 3.245703, 1.628682], [3.583291, 0.806091, 2.511375], [1.795642, 2.392871, 3.055524], [1.790199, 7.960849, 4.186185], [5.35631, 2.478692, 12.999108], [3.5673, 4.066663, 12.468196], [3.568505, 1.630725, 11.571535], [5.35801, 3.269943, 10.727348], [1.781552, 0.850951, 9.980081], [3.570769, 2.452688, 9.161279], [5.359986, 4.054424, 8.342476], [1.783528, 1.635432, 7.595209], [3.573033, 3.27465, 6.751022], [3.574239, 0.838712, 5.854361], [1.785228, 2.426683, 5.32345], [5.351339, 4.942494, 14.136372], [7.134296, 6.511488, 15.267033], [5.346647, 8.098268, 15.811182], [5.345475, 5.658656, 16.693875], [7.133071, 7.30474, 17.542357], [1.797272, 4.018956, 0.011272], [3.585267, 5.598603, 0.7802], [5.372863, 7.244687, 1.628682], [5.371691, 4.805074, 2.511375], [3.584042, 6.391855, 3.055524], [3.578599, 3.961865, 4.186185], [7.14471, 6.477676, 12.999108], [5.3557, 8.065647, 12.468196], [5.356905, 5.629709, 11.571535], [7.14641, 7.268927, 10.727348], [3.569952, 4.849935, 9.980081], [5.359169, 6.451671, 9.161279], [7.148386, 8.053408, 8.342476], [3.571928, 5.634416, 7.595209], [5.361433, 7.273634, 6.751022], [5.362639, 4.837696, 5.854361], [3.573628, 6.425667, 5.32345], [7.139739, 0.94351, 14.136372], [1.769096, 2.512504, 15.267033], [7.135047, 4.099285, 15.811182], [7.133875, 1.659672, 16.693875], [1.767871, 3.305756, 17.542357], [3.585672, 0.019972, 0.011272], [5.373667, 1.599619, 0.7802], [7.161263, 3.245703, 1.628682], [7.160091, 0.806091, 2.511375], [5.372442, 2.392871, 3.055524], [5.366999, 7.960849, 4.186185], [1.77951, 2.478692, 12.999108], [7.1441, 4.066663, 12.468196], [7.145305, 1.630725, 11.571535], [1.78121, 3.269943, 10.727348], [5.358352, 0.850951, 9.980081], [7.147569, 2.452688, 9.161279], [1.783186, 4.054424, 8.342476], [5.360328, 1.635432, 7.595209], [7.149833, 3.27465, 6.751022], [7.151039, 0.838712, 5.854361], [5.362028, 2.426683, 5.32345], [1.774539, 4.942494, 14.136372], [3.557496, 6.511488, 15.267033], [1.769847, 8.098268, 15.811182], [1.768675, 5.658656, 16.693875], [3.556271, 7.30474, 17.542357], [5.374072, 4.018956, 0.011272], [7.162067, 5.598603, 0.7802], [1.796063, 7.244687, 1.628682], [1.794891, 4.805074, 2.511375], [7.160842, 6.391855, 3.055524], [7.155399, 3.961865, 4.186185], [3.56791, 6.477676, 12.999108], [1.7789, 8.065647, 12.468196], [1.780105, 5.629709, 11.571535], [3.56961, 7.268927, 10.727348], [7.146752, 4.849935, 9.980081], [1.782369, 6.451671, 9.161279], [3.571586, 8.053408, 8.342476], [7.148728, 5.634416, 7.595209], [1.784633, 7.273634, 6.751022], [1.785839, 4.837696, 5.854361], [7.150428, 6.425667, 5.32345]]}, "relaxed_by_dft_angstrom": {"symbols": ["Cu", "Cu", "Cu", "Cu", "Cu", "Cu", "Cu", "Cu", "Cu", "Cu", "Cu", "Cu", "Cu", "Cu", "Cu", "Cu", "Cu", "Cu", "Cu", "Cu", "Cu", "Cu", "Cu", "Cu", "Cu", "Cu", "Cu", "Cu", "Cu", "Cu", "Cu", "Cu", "Cu", "Cu", "Cu", "Cu", "Cu", "Cu", "Cu", "Cu", "Cu", "Cu", "Cu", "Cu", "Cu", "Cu", "Cu", "Cu", "Cu", "Cu", "Cu", "Cu", "Cu", "Cu", "Cu", "Cu", "Cu", "Cu", "Cu", "Cu", "Cu", "Cu", "Cu", "Cu", "Cu", "Cu", "Cu", "Cu", "Cu", "Cu", "Cu", "Cu", "Cu", "Cu", "Cu", "Cu", "Cu", "Cu", "Cu", "Cu", "Cu", "Cu", "Cu", "Cu", "Cu", "Cu", "Cu", "Cu"], "cell": [[7.1536, 0.0, 0.0], [0.0, 7.997968, 0.0], [1.758593, 0.866447, 18.300013]], "positions": [[3.562939, 0.94351, 14.136372], [5.345896, 2.512504, 15.267033], [3.558247, 4.099284, 15.811182], [3.557075, 1.659672, 16.693875], [5.344671, 3.305756, 17.542357], [7.162473, 0.019972, 0.011272], [1.796867, 1.599619, 0.7802], [3.584463, 3.245703, 1.628682], [3.583291, 0.806091, 2.511375], [1.795642, 2.392871, 3.055524], [1.790199, 7.960849, 4.186185], [5.35631, 2.478692, 12.999108], [3.5673, 4.066663, 12.468196], [3.568505, 1.630725, 11.571535], [5.35801, 3.269943, 10.727348], [1.781552, 0.850951, 9.980081], [3.570769, 2.452687, 9.161279], [5.359986, 4.054424, 8.342476], [1.783528, 1.635432, 7.595209], [3.573033, 3.27465, 6.751022], [3.574239, 0.838712, 5.854361], [1.785228, 2.426683, 5.32345], [5.351339, 4.942494, 14.136372], [7.134296, 6.511488, 15.267033], [5.346647, 8.098268, 15.811182], [5.345475, 5.658656, 16.693875], [7.133071, 7.30474, 17.542357], [1.797273, 4.018956, 0.011272], [3.585267, 5.598603, 0.7802], [5.372863, 7.244687, 1.628682], [5.371691, 4.805075, 2.511375], [3.584042, 6.391855, 3.055524], [3.578599, 3.961865, 4.186185], [7.14471, 6.477676, 12.999108], [5.3557, 8.065647, 12.468196], [5.356905, 5.629709, 11.571535], [7.14641, 7.268927, 10.727348], [3.569952, 4.849935, 9.980081], [5.359169, 6.451672, 9.161279], [7.148386, 8.053408, 8.342476], [3.571928, 5.634416, 7.595209], [5.361433, 7.273634, 6.751022], [5.362639, 4.837696, 5.854361], [3.573628, 6.425667, 5.32345], [7.139739, 0.94351, 14.136372], [1.769096, 2.512504, 15.267033], [7.135047, 4.099284, 15.811182], [7.133875, 1.659672, 16.693875], [1.767871, 3.305756, 17.542357], [3.585673, 0.019972, 0.011272], [5.373667, 1.599619, 0.7802], [7.161263, 3.245703, 1.628682], [7.160091, 0.806091, 2.511375], [5.372442, 2.392871, 3.055524], [5.366999, 7.960849, 4.186185], [1.77951, 2.478692, 12.999108], [7.1441, 4.066663, 12.468196], [7.145305, 1.630725, 11.571535], [1.78121, 3.269943, 10.727348], [5.358352, 0.850951, 9.980081], [7.147569, 2.452687, 9.161279], [1.783186, 4.054424, 8.342476], [5.360328, 1.635432, 7.595209], [7.149833, 3.27465, 6.751022], [7.151039, 0.838712, 5.854361], [5.362028, 2.426683, 5.32345], [1.774539, 4.942494, 14.136372], [3.557496, 6.511488, 15.267033], [1.769847, 8.098268, 15.811182], [1.768675, 5.658656, 16.693875], [3.556271, 7.30474, 17.542357], [5.374073, 4.018956, 0.011272], [7.162067, 5.598603, 0.7802], [1.796063, 7.244687, 1.628682], [1.794891, 4.805075, 2.511375], [7.160842, 6.391855, 3.055524], [7.155399, 3.961865, 4.186185], [3.56791, 6.477676, 12.999108], [1.7789, 8.065647, 12.468196], [1.780105, 5.629709, 11.571535], [3.56961, 7.268927, 10.727348], [7.146752, 4.849935, 9.980081], [1.782369, 6.451672, 9.161279], [3.571586, 8.053408, 8.342476], [7.148728, 5.634416, 7.595209], [1.784633, 7.273634, 6.751022], [1.785839, 4.837696, 5.854361], [7.150428, 6.425667, 5.32345]]}}, {"cell": "Σ5(210) tilt boundary with one O", "site": "interstitial, 5 neighbours at 1.94–2.02 Å and the next at 2.98", "energy_from_the_grain_eV": -1.205, "k_mesh": [5, 4, 2], "energy_eV": -584108.3242725448, "stress_GPa": [[0.5615, 0.0652, -0.0508], [0.0652, 0.883, 0.0368], [-0.0508, 0.0368, -0.7656]], "total_site_moment_bohr_magnetons": 0.0, "start_made_by": "relaxation in the learned potential PET-OMat", "start_angstrom": {"symbols": ["Cu", "Cu", "Cu", "Cu", "Cu", "Cu", "Cu", "Cu", "Cu", "Cu", "Cu", "Cu", "Cu", "Cu", "Cu", "Cu", "Cu", "Cu", "Cu", "Cu", "Cu", "Cu", "Cu", "Cu", "Cu", "Cu", "Cu", "Cu", "Cu", "Cu", "Cu", "Cu", "Cu", "Cu", "Cu", "Cu", "Cu", "Cu", "Cu", "Cu", "Cu", "Cu", "Cu", "Cu", "Cu", "Cu", "Cu", "Cu", "Cu", "Cu", "Cu", "Cu", "Cu", "Cu", "Cu", "Cu", "Cu", "Cu", "Cu", "Cu", "Cu", "Cu", "Cu", "Cu", "Cu", "Cu", "Cu", "Cu", "Cu", "Cu", "Cu", "Cu", "Cu", "Cu", "Cu", "Cu", "Cu", "Cu", "Cu", "Cu", "Cu", "Cu", "Cu", "Cu", "Cu", "Cu", "Cu", "Cu", "O"], "cell": [[7.1536, 0.0, 0.0], [0.0, 7.997968, 0.0], [1.758593, 0.866447, 18.300013]], "positions": [[3.619628, 0.938306, 14.125142], [5.269028, 2.549061, 15.271403], [3.543257, 4.120181, 15.877821], [3.547237, 1.661376, 16.729102], [5.328444, 3.298482, 17.565037], [7.146858, 0.014811, 0.015944], [1.783712, 1.598589, 0.796403], [3.578411, 3.249551, 1.634698], [3.572592, 0.812165, 2.518092], [1.785408, 2.401788, 3.054053], [1.779468, 7.970152, 4.178971], [5.276214, 2.532027, 12.971592], [3.550434, 4.102884, 12.378234], [3.556599, 1.646229, 11.513589], [5.340557, 3.275537, 10.681548], [1.764228, 0.858322, 9.950368], [3.557533, 2.465494, 9.120928], [5.352019, 4.070819, 8.311726], [1.770427, 1.647939, 7.5741], [3.561818, 3.295284, 6.729456], [3.563385, 0.858334, 5.831352], [1.775449, 2.445264, 5.31428], [5.299874, 4.91541, 14.124925], [7.075222, 6.417611, 15.288082], [5.328024, 8.115909, 15.857478], [5.345046, 5.641497, 16.719596], [7.116538, 7.304524, 17.546338], [1.787125, 4.020319, 0.034648], [3.575714, 5.596543, 0.789324], [5.364311, 7.247243, 1.634098], [5.361511, 4.81077, 2.510957], [3.574822, 6.398041, 3.051505], [3.569893, 3.97251, 4.177112], [7.090983, 6.395069, 12.956579], [5.337833, 8.097693, 12.401687], [5.353988, 5.627752, 11.524806], [7.128822, 7.279348, 10.700288], [3.558787, 4.862327, 9.936006], [5.347061, 6.463209, 9.127861], [7.137242, 8.067007, 8.312858], [3.557901, 5.649928, 7.56988], [5.350294, 7.291627, 6.730151], [5.351366, 4.859522, 5.830865], [3.561289, 6.446508, 5.311804], [7.010796, 1.298994, 14.1296], [1.811397, 2.527209, 15.271828], [7.125686, 4.052658, 15.798354], [7.115457, 1.683064, 16.707119], [1.753407, 3.300025, 17.558822], [3.579714, 0.018128, 0.031776], [5.364405, 1.599952, 0.791841], [7.150306, 3.249921, 1.633474], [7.150755, 0.80937, 2.512105], [5.36411, 2.397375, 3.054296], [5.356998, 7.968337, 4.178553], [1.818916, 2.509088, 12.974067], [7.13284, 4.033287, 12.451747], [7.125525, 1.666243, 11.537222], [1.765229, 3.274977, 10.687609], [5.352606, 0.860472, 9.941352], [7.136018, 2.467416, 9.125232], [1.771135, 4.069031, 8.312906], [5.349864, 1.649935, 7.571144], [7.138771, 3.294011, 6.726359], [7.139303, 0.858707, 5.827369], [5.349098, 2.446977, 5.313387], [1.834337, 4.845677, 14.123786], [3.589319, 6.496582, 15.26579], [1.804189, 8.102441, 15.889601], [1.760699, 5.64806, 16.703203], [3.547711, 7.293273, 17.554093], [5.367257, 4.012891, 0.01271], [7.145384, 5.598527, 0.783758], [1.78562, 7.245934, 1.631774], [1.783983, 4.811148, 2.518633], [7.151476, 6.396215, 3.051304], [7.142177, 3.969737, 4.177083], [3.595731, 6.480141, 12.979772], [1.810517, 8.084994, 12.358665], [1.772741, 5.632049, 11.537739], [3.559934, 7.270499, 10.69329], [7.139057, 4.857355, 9.955625], [1.766644, 6.464413, 9.133287], [3.560368, 8.067693, 8.315516], [7.138268, 5.649836, 7.575216], [1.773587, 7.291972, 6.732243], [1.773715, 4.857004, 5.828279], [7.140235, 6.444927, 5.312683], [8.081249, 7.667752, 14.120191]]}, "relaxed_by_dft_angstrom": {"symbols": ["Cu", "Cu", "Cu", "Cu", "Cu", "Cu", "Cu", "Cu", "Cu", "Cu", "Cu", "Cu", "Cu", "Cu", "Cu", "Cu", "Cu", "Cu", "Cu", "Cu", "Cu", "Cu", "Cu", "Cu", "Cu", "Cu", "Cu", "Cu", "Cu", "Cu", "Cu", "Cu", "Cu", "Cu", "Cu", "Cu", "Cu", "Cu", "Cu", "Cu", "Cu", "Cu", "Cu", "Cu", "Cu", "Cu", "Cu", "Cu", "Cu", "Cu", "Cu", "Cu", "Cu", "Cu", "Cu", "Cu", "Cu", "Cu", "Cu", "Cu", "Cu", "Cu", "Cu", "Cu", "Cu", "Cu", "Cu", "Cu", "Cu", "Cu", "Cu", "Cu", "Cu", "Cu", "Cu", "Cu", "Cu", "Cu", "Cu", "Cu", "Cu", "Cu", "Cu", "Cu", "Cu", "Cu", "Cu", "Cu", "O"], "cell": [[7.1536, 0.0, 0.0], [0.0, 7.997968, 0.0], [1.758593, 0.866447, 18.300013]], "positions": [[3.641326, 0.941131, 14.124273], [5.273371, 2.54664, 15.27218], [3.544756, 4.117001, 15.889855], [3.547041, 1.657227, 16.723922], [5.327929, 3.295181, 17.567408], [7.147253, 0.012803, 0.013464], [1.780567, 1.599714, 0.795622], [3.578238, 3.25312, 1.63612], [3.569543, 0.82022, 2.510853], [1.783052, 2.410166, 3.053431], [1.773538, 7.978132, 4.177801], [5.280549, 2.532728, 12.971328], [3.552331, 4.10271, 12.368161], [3.555956, 1.644793, 11.519839], [5.340759, 3.272345, 10.678824], [1.764785, 0.856359, 9.952356], [3.555791, 2.463213, 9.121266], [5.353691, 4.07037, 8.310871], [1.768802, 1.649994, 7.572458], [3.560915, 3.295542, 6.729338], [3.560068, 0.85931, 5.841193], [1.775129, 2.445781, 5.311664], [5.300295, 4.905053, 14.126035], [7.074989, 6.404048, 15.291134], [5.328296, 8.113101, 15.879417], [5.347075, 5.637111, 16.723974], [7.118507, 7.301156, 17.549017], [1.784115, 4.019347, 0.040223], [3.572363, 5.599335, 0.792185], [5.361821, 7.249312, 1.636135], [5.359966, 4.818248, 2.499735], [3.571854, 6.405687, 3.052904], [3.567033, 3.980851, 4.17639], [7.090374, 6.38691, 12.955198], [5.338344, 8.096544, 12.379749], [5.356278, 5.624979, 11.523053], [7.131285, 7.277822, 10.696427], [3.557924, 4.860923, 9.93217], [5.346567, 6.463874, 9.125798], [7.136328, 8.066435, 8.308757], [3.556864, 5.651683, 7.567722], [5.34822, 7.292143, 6.72871], [5.346949, 4.860321, 5.842837], [3.558945, 6.448621, 5.309729], [7.010312, 1.292814, 14.127799], [1.813252, 2.525383, 15.27188], [7.129573, 4.046831, 15.811516], [7.11788, 1.680543, 16.70961], [1.752759, 3.298202, 17.56051], [3.578998, 0.019313, 0.038606], [5.365313, 1.602503, 0.792784], [7.148086, 3.25235, 1.636644], [7.146695, 0.817906, 2.500643], [5.360705, 2.405903, 3.055951], [5.353033, 7.97759, 4.179144], [1.820837, 2.51218, 12.974881], [7.137139, 4.030484, 12.441433], [7.129575, 1.6659, 11.534977], [1.765812, 3.274559, 10.686239], [5.353298, 0.861464, 9.93775], [7.137874, 2.467086, 9.12461], [1.769643, 4.069024, 8.310129], [5.3484, 1.652815, 7.570085], [7.137946, 3.295049, 6.722506], [7.137209, 0.858788, 5.836795], [5.346369, 2.447166, 5.311596], [1.846979, 4.829305, 14.122897], [3.601639, 6.49057, 15.265881], [1.808202, 8.095263, 15.878346], [1.765404, 5.6473, 16.703771], [3.546486, 7.290628, 17.553587], [5.369126, 4.013428, 0.013754], [7.144282, 5.600547, 0.785933], [1.78247, 7.249155, 1.634212], [1.779345, 4.819414, 2.51283], [7.148485, 6.406622, 3.053086], [7.135222, 3.976643, 4.175914], [3.605995, 6.476611, 12.979684], [1.816415, 8.082789, 12.373436], [1.776209, 5.633935, 11.53638], [3.559526, 7.267875, 10.693343], [7.141122, 4.858053, 9.95535], [1.766259, 6.464633, 9.129925], [3.558254, 8.068217, 8.312497], [7.136974, 5.651641, 7.57504], [1.771539, 7.292749, 6.727804], [1.770707, 4.857844, 5.838298], [7.136195, 6.443957, 5.31129], [8.065559, 7.65824, 14.12222]]}}, {"cell": "Σ5(210) tilt boundary with one O", "site": "in place of one Cu, with the grains slid, 4 neighbours at 1.96–2.00 Å and the next at 2.38", "energy_from_the_grain_eV": -1.047, "k_mesh": [5, 4, 2], "energy_eV": -577476.9473523551, "stress_GPa": [[1.9687, 0.0018, -0.0541], [0.0018, 2.2363, 0.0384], [-0.0541, 0.0384, 1.1156]], "total_site_moment_bohr_magnetons": 0.0, "start_made_by": "relaxation in the learned potential PET-OMat", "start_angstrom": {"symbols": ["Cu", "Cu", "Cu", "Cu", "Cu", "Cu", "Cu", "Cu", "Cu", "Cu", "Cu", "Cu", "Cu", "Cu", "Cu", "Cu", "Cu", "Cu", "Cu", "Cu", "Cu", "Cu", "Cu", "Cu", "Cu", "Cu", "Cu", "Cu", "Cu", "Cu", "Cu", "Cu", "Cu", "Cu", "Cu", "Cu", "Cu", "Cu", "Cu", "Cu", "Cu", "Cu", "Cu", "Cu", "Cu", "Cu", "Cu", "Cu", "O", "Cu", "Cu", "Cu", "Cu", "Cu", "Cu", "Cu", "Cu", "Cu", "Cu", "Cu", "Cu", "Cu", "Cu", "Cu", "Cu", "Cu", "Cu", "Cu", "Cu", "Cu", "Cu", "Cu", "Cu", "Cu", "Cu", "Cu", "Cu", "Cu", "Cu", "Cu", "Cu", "Cu", "Cu", "Cu", "Cu", "Cu", "Cu", "Cu"], "cell": [[7.1536, 0.0, 0.0], [0.0, 7.997968, 0.0], [1.758593, 0.866447, 18.300013]], "positions": [[3.482271, 1.565995, 14.164253], [5.351749, 2.419194, 15.496165], [3.537712, 3.992295, 14.966449], [3.717044, 0.777832, 16.636118], [5.342901, 2.435699, 17.767607], [7.162022, -0.781429, -0.136911], [1.752438, 0.71667, 0.847032], [3.582551, 2.356025, 1.717501], [3.582387, -0.037955, 2.524926], [1.778254, 1.528435, 3.247753], [1.78671, 7.174772, 4.129588], [5.353258, 3.182332, 13.241647], [3.548554, 4.771815, 12.493771], [3.547664, 2.375647, 11.70363], [5.355145, 3.976575, 10.869152], [1.779037, 1.56267, 10.103493], [3.566195, 3.193656, 9.26935], [5.357892, 4.756919, 8.37196], [1.780903, 2.351329, 7.820301], [3.573904, 3.887019, 6.683978], [3.579688, 0.733947, 4.996147], [1.790975, 2.316052, 5.543083], [5.35163, 5.537993, 14.044165], [7.075769, 6.416091, 15.481931], [5.35084, 8.013643, 14.853612], [5.348186, 4.836665, 16.627718], [7.10032, 6.460559, 17.767534], [1.761553, 3.149424, -0.016505], [3.583879, 4.668692, 0.870272], [5.367413, 6.376366, 1.742484], [5.383837, 3.942485, 2.481717], [3.58229, 5.523618, 3.266338], [3.580983, 3.165438, 4.103923], [7.148206, 7.214342, 13.214521], [5.353861, 8.803406, 12.488895], [5.353686, 6.382187, 11.662378], [7.141657, 7.987579, 10.840076], [3.565398, 5.55614, 10.101587], [5.355151, 7.200728, 9.254048], [7.144715, 8.762704, 8.354581], [3.56991, 6.345054, 7.822297], [5.361251, 7.888866, 6.68372], [5.366503, 4.723906, 4.994412], [3.580517, 6.315237, 5.549682], [7.220924, 1.566012, 14.163379], [1.773019, 2.333419, 15.925838], [7.163983, 3.993143, 14.964938], [6.977725, 0.777877, 16.637277], [1.765028, 3.389157, 17.547908], [3.585025, -0.829243, 0.110992], [5.415301, 0.716298, 0.847457], [7.160511, 2.341847, 1.673271], [7.159447, -0.058623, 2.467683], [5.385857, 1.528609, 3.247444], [5.375067, 7.174871, 4.129339], [1.775607, 3.180988, 13.360434], [7.158443, 4.771937, 12.494452], [7.160897, 2.375757, 11.702252], [1.778333, 3.96922, 10.883939], [5.355649, 1.570858, 10.105813], [7.14712, 3.194257, 9.267747], [1.780916, 4.756207, 8.373471], [5.357145, 2.355024, 7.820826], [7.152469, 3.887079, 6.681569], [7.156381, 0.728608, 5.002084], [5.369649, 2.315736, 5.543125], [1.775348, 5.608173, 14.067095], [3.626011, 6.416009, 15.482082], [1.773349, 7.98001, 15.107418], [1.771741, 5.126809, 16.559377], [3.586466, 6.461517, 17.767632], [5.407645, 3.149009, -0.014762], [7.160817, 4.817737, 0.927015], [1.798672, 6.376984, 1.742506], [1.781452, 3.942786, 2.481725], [7.158698, 5.53238, 3.294712], [7.157907, 3.161461, 4.099357], [3.557952, 7.214617, 13.21456], [1.77655, 8.773561, 12.501846], [1.778156, 6.385649, 11.654414], [3.568887, 7.988246, 10.840552], [7.145785, 5.556123, 10.105629], [1.781344, 7.201358, 9.248277], [3.571216, 8.762485, 8.353447], [7.144668, 6.346144, 7.830946], [1.788423, 7.888653, 6.683097], [1.792998, 4.724529, 4.993184], [7.156923, 6.313939, 5.563875]]}, "relaxed_by_dft_angstrom": {"symbols": ["Cu", "Cu", "Cu", "Cu", "Cu", "Cu", "Cu", "Cu", "Cu", "Cu", "Cu", "Cu", "Cu", "Cu", "Cu", "Cu", "Cu", "Cu", "Cu", "Cu", "Cu", "Cu", "Cu", "Cu", "Cu", "Cu", "Cu", "Cu", "Cu", "Cu", "Cu", "Cu", "Cu", "Cu", "Cu", "Cu", "Cu", "Cu", "Cu", "Cu", "Cu", "Cu", "Cu", "Cu", "Cu", "Cu", "Cu", "Cu", "O", "Cu", "Cu", "Cu", "Cu", "Cu", "Cu", "Cu", "Cu", "Cu", "Cu", "Cu", "Cu", "Cu", "Cu", "Cu", "Cu", "Cu", "Cu", "Cu", "Cu", "Cu", "Cu", "Cu", "Cu", "Cu", "Cu", "Cu", "Cu", "Cu", "Cu", "Cu", "Cu", "Cu", "Cu", "Cu", "Cu", "Cu", "Cu", "Cu"], "cell": [[7.1536, 0.0, 0.0], [0.0, 7.997968, 0.0], [1.758593, 0.866447, 18.300013]], "positions": [[3.485365, 1.567716, 14.166316], [5.350967, 2.415563, 15.501816], [3.540134, 3.99251, 14.956031], [3.707655, 0.764722, 16.636928], [5.343303, 2.414783, 17.768984], [7.162302, -0.794585, -0.106732], [1.757051, 0.710478, 0.848341], [3.583135, 2.355524, 1.712982], [3.581943, -0.038726, 2.517684], [1.776733, 1.532895, 3.244304], [1.788804, 7.177046, 4.128452], [5.353676, 3.182954, 13.248166], [3.55051, 4.773342, 12.494747], [3.548811, 2.377278, 11.705592], [5.355211, 3.976419, 10.867922], [1.77842, 1.566044, 10.105893], [3.566679, 3.194472, 9.268444], [5.358414, 4.757646, 8.37849], [1.780982, 2.350992, 7.820129], [3.571156, 3.891251, 6.683979], [3.577958, 0.739765, 4.981242], [1.790841, 2.321197, 5.544453], [5.35127, 5.544119, 14.051484], [7.088238, 6.416509, 15.482747], [5.350721, 8.011062, 14.856705], [5.347998, 4.840846, 16.62253], [7.109351, 6.451715, 17.764833], [1.776309, 3.14734, -0.006315], [3.584987, 4.671856, 0.867348], [5.370833, 6.376018, 1.738952], [5.386658, 3.945412, 2.480636], [3.581985, 5.528419, 3.263105], [3.58096, 3.168632, 4.102796], [7.146724, 7.215331, 13.211802], [5.354743, 8.805209, 12.492325], [5.353486, 6.38309, 11.661988], [7.140552, 7.989185, 10.837529], [3.566565, 5.559247, 10.102366], [5.355566, 7.201276, 9.251582], [7.144601, 8.7645, 8.35995], [3.568269, 6.345869, 7.821889], [5.358335, 7.892654, 6.683416], [5.366409, 4.728759, 4.984572], [3.579409, 6.31725, 5.55184], [7.216995, 1.56843, 14.164236], [1.77027, 2.347006, 15.934608], [7.161136, 3.993269, 14.956862], [6.988352, 0.765143, 16.636566], [1.76718, 3.387898, 17.595111], [3.585688, -0.839582, 0.103876], [5.411079, 0.709895, 0.848769], [7.160651, 2.336122, 1.664759], [7.159684, -0.059216, 2.473816], [5.386958, 1.531665, 3.243953], [5.372262, 7.177753, 4.130388], [1.774862, 3.180491, 13.359831], [7.155872, 4.773618, 12.497276], [7.159881, 2.377846, 11.702079], [1.778262, 3.970037, 10.883735], [5.356367, 1.572677, 10.105977], [7.14676, 3.195017, 9.265084], [1.780662, 4.754644, 8.387566], [5.357669, 2.35608, 7.81867], [7.154747, 3.893537, 6.676869], [7.157544, 0.732117, 4.992654], [5.369336, 2.318812, 5.543759], [1.77553, 5.608832, 14.065338], [3.61348, 6.416116, 15.483287], [1.773887, 7.992143, 15.084071], [1.771608, 5.087564, 16.549886], [3.578749, 6.451709, 17.764628], [5.394493, 3.146628, -0.006892], [7.16092, 4.813775, 0.927722], [1.795371, 6.375651, 1.737793], [1.778919, 3.944989, 2.479068], [7.157786, 5.535272, 3.295931], [7.157422, 3.160488, 4.094896], [3.558745, 7.215491, 13.213804], [1.775886, 8.775223, 12.502097], [1.778406, 6.387009, 11.655372], [3.570164, 7.990258, 10.840162], [7.144939, 5.559181, 10.10622], [1.781364, 7.204517, 9.249267], [3.571521, 8.764673, 8.36159], [7.147186, 6.347008, 7.829192], [1.78968, 7.891612, 6.681507], [1.792667, 4.729215, 4.976879], [7.157352, 6.319632, 5.565096]]}}, {"cell": "Σ5(210) tilt boundary with one O", "site": "interstitial, 6 neighbours at 2.00–2.06 Å and the next at 3.24", "energy_from_the_grain_eV": -1.045, "k_mesh": [5, 4, 2], "energy_eV": -584108.142278579, "stress_GPa": [[0.5093, 0.0025, -0.0294], [0.0025, 0.8784, 0.0118], [-0.0294, 0.0118, -1.2113]], "total_site_moment_bohr_magnetons": 0.0, "start_made_by": "relaxation in the learned potential PET-OMat", "start_angstrom": {"symbols": ["Cu", "Cu", "Cu", "Cu", "Cu", "Cu", "Cu", "Cu", "Cu", "Cu", "Cu", "Cu", "Cu", "Cu", "Cu", "Cu", "Cu", "Cu", "Cu", "Cu", "Cu", "Cu", "Cu", "Cu", "Cu", "Cu", "Cu", "Cu", "Cu", "Cu", "Cu", "Cu", "Cu", "Cu", "Cu", "Cu", "Cu", "Cu", "Cu", "Cu", "Cu", "Cu", "Cu", "Cu", "Cu", "Cu", "Cu", "Cu", "Cu", "Cu", "Cu", "Cu", "Cu", "Cu", "Cu", "Cu", "Cu", "Cu", "Cu", "Cu", "Cu", "Cu", "Cu", "Cu", "Cu", "Cu", "Cu", "Cu", "Cu", "Cu", "Cu", "Cu", "Cu", "Cu", "Cu", "Cu", "Cu", "Cu", "Cu", "Cu", "Cu", "Cu", "Cu", "Cu", "Cu", "Cu", "Cu", "Cu", "O"], "cell": [[7.1536, 0.0, 0.0], [0.0, 7.997968, 0.0], [1.758593, 0.866447, 18.300013]], "positions": [[3.832407, 0.820405, 14.135241], [5.343744, 2.502374, 15.289016], [3.571303, 4.095391, 15.858921], [3.560458, 1.665759, 16.757498], [5.341245, 3.29521, 17.576682], [7.160258, 0.017052, 0.06479], [1.794725, 1.595472, 0.822045], [3.58183, 3.241174, 1.655799], [3.580845, 0.808549, 2.551749], [1.79265, 2.397543, 3.075287], [1.788681, 7.964513, 4.200562], [5.359041, 2.490377, 12.988402], [3.586673, 4.08419, 12.42738], [3.577794, 1.655892, 11.517752], [5.360547, 3.277798, 10.703541], [1.784058, 0.86399, 9.942278], [3.573971, 2.467948, 9.128229], [5.361979, 4.067428, 8.323491], [1.785277, 1.651229, 7.580913], [3.574904, 3.297355, 6.738243], [3.575517, 0.861587, 5.837307], [1.786408, 2.449877, 5.329712], [5.351495, 4.907922, 14.144138], [7.105614, 6.472773, 15.290329], [5.34314, 8.071418, 15.966701], [5.342248, 5.639776, 16.746634], [7.135112, 7.285032, 17.587868], [1.794962, 4.008227, 0.053735], [3.582855, 5.591842, 0.812515], [5.372983, 7.24243, 1.665414], [5.368844, 4.805975, 2.535356], [3.582763, 6.391158, 3.073546], [3.578458, 3.969891, 4.193402], [7.121071, 6.460959, 12.995317], [5.359223, 8.057271, 12.325421], [5.360091, 5.630077, 11.53293], [7.155256, 7.266812, 10.698935], [3.571776, 4.856732, 9.952143], [5.361344, 6.463859, 9.142397], [7.15266, 8.066071, 8.318078], [3.575271, 5.649126, 7.586489], [5.363196, 7.291918, 6.744295], [5.363446, 4.861573, 5.842419], [3.573387, 6.447694, 5.331027], [6.869813, 0.820657, 14.147574], [1.763431, 2.581553, 15.315905], [7.115635, 4.096088, 15.861524], [7.123967, 1.666054, 16.759762], [1.765543, 3.303124, 17.581426], [3.582487, 0.012937, 0.079672], [5.370566, 1.59575, 0.821716], [7.159218, 3.240415, 1.654346], [7.158461, 0.807591, 2.546476], [5.371192, 2.397077, 3.073941], [5.367898, 7.965035, 4.200367], [1.785716, 2.565356, 12.960183], [7.130944, 4.083095, 12.429425], [7.142503, 1.656153, 11.519486], [1.783476, 3.285386, 10.6983], [5.361117, 0.860172, 9.929927], [7.148801, 2.467969, 9.128596], [1.784764, 4.06656, 8.323757], [5.362051, 1.650017, 7.576305], [7.150776, 3.297559, 6.738255], [7.151931, 0.861621, 5.838374], [5.363476, 2.450922, 5.327701], [1.775172, 4.951966, 14.142039], [3.580655, 6.474661, 15.289443], [1.764617, 8.044091, 15.972136], [1.766598, 5.636764, 16.716747], [3.548803, 7.285663, 17.587328], [5.371528, 4.007939, 0.053491], [7.159593, 5.583563, 0.810301], [1.791522, 7.241646, 1.666162], [1.793881, 4.806579, 2.537062], [7.157941, 6.38911, 3.071848], [7.155302, 3.970078, 4.192409], [3.597249, 6.460208, 12.994468], [1.783971, 8.033674, 12.32471], [1.782398, 5.628157, 11.564754], [3.565821, 7.266258, 10.697861], [7.149879, 4.856791, 9.952063], [1.784182, 6.455205, 9.142317], [3.57152, 8.066028, 8.31741], [7.148859, 5.649315, 7.585957], [1.78571, 7.292315, 6.746968], [1.787013, 4.860309, 5.846182], [7.153208, 6.446537, 5.329656], [1.773406, 8.940978, 14.148042]]}, "relaxed_by_dft_angstrom": {"symbols": ["Cu", "Cu", "Cu", "Cu", "Cu", "Cu", "Cu", "Cu", "Cu", "Cu", "Cu", "Cu", "Cu", "Cu", "Cu", "Cu", "Cu", "Cu", "Cu", "Cu", "Cu", "Cu", "Cu", "Cu", "Cu", "Cu", "Cu", "Cu", "Cu", "Cu", "Cu", "Cu", "Cu", "Cu", "Cu", "Cu", "Cu", "Cu", "Cu", "Cu", "Cu", "Cu", "Cu", "Cu", "Cu", "Cu", "Cu", "Cu", "Cu", "Cu", "Cu", "Cu", "Cu", "Cu", "Cu", "Cu", "Cu", "Cu", "Cu", "Cu", "Cu", "Cu", "Cu", "Cu", "Cu", "Cu", "Cu", "Cu", "Cu", "Cu", "Cu", "Cu", "Cu", "Cu", "Cu", "Cu", "Cu", "Cu", "Cu", "Cu", "Cu", "Cu", "Cu", "Cu", "Cu", "Cu", "Cu", "Cu", "O"], "cell": [[7.1536, 0.0, 0.0], [0.0, 7.997968, 0.0], [1.758593, 0.866447, 18.300013]], "positions": [[3.826623, 0.808597, 14.137014], [5.343483, 2.495983, 15.290168], [3.575026, 4.091472, 15.876671], [3.560301, 1.661087, 16.757974], [5.341721, 3.293145, 17.578179], [7.160231, 0.017081, 0.063548], [1.795246, 1.596881, 0.821276], [3.581364, 3.243275, 1.659488], [3.580086, 0.812046, 2.540263], [1.793028, 2.401319, 3.076928], [1.788042, 7.972241, 4.200554], [5.359319, 2.482928, 12.988083], [3.592567, 4.082481, 12.415012], [3.576724, 1.650714, 11.516984], [5.360573, 3.274523, 10.703417], [1.783792, 0.862987, 9.942825], [3.575196, 2.466515, 9.126216], [5.362052, 4.067175, 8.320733], [1.78572, 1.653051, 7.580084], [3.575474, 3.296531, 6.73585], [3.573387, 0.864441, 5.849445], [1.785585, 2.451402, 5.327293], [5.351955, 4.901938, 14.143592], [7.103223, 6.462374, 15.288778], [5.342957, 8.064881, 15.964855], [5.342463, 5.639785, 16.751205], [7.136539, 7.282121, 17.584123], [1.793605, 4.008318, 0.05913], [3.58163, 5.59386, 0.814585], [5.371045, 7.24235, 1.665882], [5.367839, 4.810788, 2.530487], [3.581706, 6.39742, 3.075382], [3.577208, 3.976169, 4.194481], [7.119656, 6.453568, 12.994009], [5.359616, 8.052708, 12.327303], [5.359848, 5.633085, 11.529368], [7.156029, 7.263656, 10.698355], [3.572146, 4.855585, 9.950776], [5.362184, 6.462892, 9.13803], [7.152128, 8.065648, 8.316444], [3.575919, 5.651604, 7.584505], [5.364409, 7.293127, 6.740924], [5.363111, 4.863561, 5.85426], [3.572992, 6.452151, 5.329083], [6.876288, 0.808499, 14.14936], [1.764505, 2.589922, 15.322216], [7.112055, 4.0917, 15.87868], [7.124818, 1.660945, 16.758772], [1.76508, 3.30153, 17.585599], [3.582049, 0.011381, 0.075665], [5.369636, 1.595949, 0.821623], [7.15913, 3.244237, 1.658618], [7.15901, 0.813571, 2.534848], [5.370021, 2.400816, 3.075497], [5.368051, 7.974736, 4.200914], [1.785286, 2.579104, 12.952709], [7.125659, 4.081813, 12.416264], [7.143505, 1.651431, 11.518286], [1.783659, 3.281506, 10.692995], [5.361314, 0.857774, 9.933056], [7.14765, 2.466241, 9.127559], [1.785435, 4.067297, 8.321706], [5.362168, 1.650951, 7.575854], [7.150564, 3.297244, 6.736557], [7.153698, 0.863209, 5.849058], [5.364466, 2.451729, 5.325533], [1.77462, 4.950989, 14.142079], [3.583044, 6.463626, 15.288947], [1.765028, 8.043073, 15.963712], [1.766146, 5.635506, 16.714796], [3.547301, 7.282675, 17.583591], [5.372085, 4.008022, 0.058346], [7.15952, 5.586301, 0.809912], [1.792338, 7.241837, 1.664801], [1.793909, 4.811494, 2.533002], [7.157845, 6.397107, 3.070531], [7.15596, 3.978952, 4.191703], [3.599123, 6.452989, 12.994897], [1.782414, 8.032579, 12.33132], [1.783167, 5.623269, 11.56875], [3.564799, 7.26204, 10.698885], [7.149568, 4.855647, 9.950381], [1.784562, 6.453163, 9.143862], [3.572174, 8.064505, 8.317683], [7.149148, 5.651685, 7.583891], [1.784819, 7.292336, 6.747872], [1.78761, 4.862725, 5.859985], [7.154374, 6.447432, 5.325801], [1.774757, 8.975574, 14.146623]]}}, {"cell": "clean Σ9(221) tilt boundary", "dft_version": "0.2.0", "k_mesh": [4, 4, 2], "energy_eV": -636592.3994712739, "stress_GPa": [[0.9708, -0.0, -0.0], [-0.0, -0.3315, -0.0619], [-0.0, -0.0619, -0.0917]], "total_site_moment_bohr_magnetons": 0.0, "start_made_by": "relaxation in the learned potential PET-OMat", "start_angstrom": {"symbols": ["Cu", "Cu", "Cu", "Cu", "Cu", "Cu", "Cu", "Cu", "Cu", "Cu", "Cu", "Cu", "Cu", "Cu", "Cu", "Cu", "Cu", "Cu", "Cu", "Cu", "Cu", "Cu", "Cu", "Cu", "Cu", "Cu", "Cu", "Cu", "Cu", "Cu", "Cu", "Cu", "Cu", "Cu", "Cu", "Cu", "Cu", "Cu", "Cu", "Cu", "Cu", "Cu", "Cu", "Cu", "Cu", "Cu", "Cu", "Cu", "Cu", "Cu", "Cu", "Cu", "Cu", "Cu", "Cu", "Cu", "Cu", "Cu", "Cu", "Cu", "Cu", "Cu", "Cu", "Cu", "Cu", "Cu", "Cu", "Cu", "Cu", "Cu", "Cu", "Cu", "Cu", "Cu", "Cu", "Cu", "Cu", "Cu", "Cu", "Cu", "Cu", "Cu", "Cu", "Cu", "Cu", "Cu", "Cu", "Cu", "Cu", "Cu", "Cu", "Cu", "Cu", "Cu", "Cu", "Cu"], "cell": [[7.587539, -0.0, -0.0], [-0.0, 7.587539, -0.0], [-0.0, 2.402721, 19.598203]], "positions": [[5.68812, 9.375625, 15.15162], [6.95271, 3.921961, 15.783178], [5.68812, 6.052104, 16.300645], [6.95271, 8.132839, 16.919518], [5.68812, 2.650113, 17.546011], [6.95271, 4.77967, 18.116128], [5.68812, 6.873918, 18.711357], [6.95271, 8.972831, 19.317715], [0.629761, 1.107482, 0.306869], [1.894351, 3.206395, 0.913228], [0.629761, 5.300643, 1.508456], [1.894351, 7.430201, 2.078573], [0.629761, 1.947474, 2.705067], [1.894351, 4.02821, 3.323939], [0.629761, 6.158352, 3.841406], [1.894351, 0.704688, 4.472964], [6.95271, 7.332763, 14.467547], [6.95271, 3.095107, 13.490438], [5.68812, 5.159107, 13.942937], [0.629761, 6.926762, 12.363475], [6.95271, 8.973816, 11.868933], [0.629761, 3.618457, 11.425226], [6.95271, 5.651525, 10.679329], [0.629761, 7.741264, 10.023437], [6.95271, 2.33905, 9.601147], [0.629761, 4.428788, 8.945255], [6.95271, 6.461857, 8.199358], [0.629761, 1.106497, 7.755652], [6.95271, 3.153552, 7.26111], [1.894351, 4.921206, 5.681647], [0.629761, 6.985206, 6.134146], [0.629761, 2.74755, 5.157038], [0.629761, 9.375625, 15.15162], [1.894351, 3.921961, 15.783178], [0.629761, 6.052104, 16.300645], [1.894351, 8.132839, 16.919518], [0.629761, 2.650113, 17.546011], [1.894351, 4.77967, 18.116128], [0.629761, 6.873918, 18.711357], [1.894351, 8.972831, 19.317715], [3.15894, 1.107482, 0.306869], [4.42353, 3.206395, 0.913228], [3.15894, 5.300643, 1.508456], [4.42353, 7.430201, 2.078573], [3.15894, 1.947474, 2.705067], [4.42353, 4.02821, 3.323939], [3.15894, 6.158352, 3.841406], [4.42353, 0.704688, 4.472964], [1.894351, 7.332763, 14.467547], [1.894351, 3.095107, 13.490438], [0.629761, 5.159107, 13.942937], [3.15894, 6.926762, 12.363475], [1.894351, 8.973816, 11.868933], [3.15894, 3.618457, 11.425226], [1.894351, 5.651525, 10.679329], [3.15894, 7.741264, 10.023437], [1.894351, 2.33905, 9.601147], [3.15894, 4.428788, 8.945255], [1.894351, 6.461857, 8.199358], [3.15894, 1.106497, 7.755652], [1.894351, 3.153552, 7.26111], [4.42353, 4.921206, 5.681647], [3.15894, 6.985206, 6.134146], [3.15894, 2.74755, 5.157038], [3.15894, 9.375625, 15.15162], [4.42353, 3.921961, 15.783178], [3.15894, 6.052104, 16.300645], [4.42353, 8.132839, 16.919518], [3.15894, 2.650113, 17.546011], [4.42353, 4.77967, 18.116128], [3.15894, 6.873918, 18.711357], [4.42353, 8.972831, 19.317715], [5.68812, 1.107482, 0.306869], [6.95271, 3.206395, 0.913228], [5.68812, 5.300643, 1.508456], [6.95271, 7.430201, 2.078573], [5.68812, 1.947474, 2.705067], [6.95271, 4.02821, 3.323939], [5.68812, 6.158352, 3.841406], [6.95271, 0.704688, 4.472964], [4.42353, 7.332763, 14.467547], [4.42353, 3.095107, 13.490438], [3.15894, 5.159107, 13.942937], [5.68812, 6.926762, 12.363475], [4.42353, 8.973816, 11.868933], [5.68812, 3.618457, 11.425226], [4.42353, 5.651525, 10.679329], [5.68812, 7.741264, 10.023437], [4.42353, 2.33905, 9.601147], [5.68812, 4.428788, 8.945255], [4.42353, 6.461857, 8.199358], [5.68812, 1.106497, 7.755652], [4.42353, 3.153552, 7.26111], [6.95271, 4.921206, 5.681647], [5.68812, 6.985206, 6.134146], [5.68812, 2.74755, 5.157038]]}, "relaxed_by_dft_angstrom": {"symbols": ["Cu", "Cu", "Cu", "Cu", "Cu", "Cu", "Cu", "Cu", "Cu", "Cu", "Cu", "Cu", "Cu", "Cu", "Cu", "Cu", "Cu", "Cu", "Cu", "Cu", "Cu", "Cu", "Cu", "Cu", "Cu", "Cu", "Cu", "Cu", "Cu", "Cu", "Cu", "Cu", "Cu", "Cu", "Cu", "Cu", "Cu", "Cu", "Cu", "Cu", "Cu", "Cu", "Cu", "Cu", "Cu", "Cu", "Cu", "Cu", "Cu", "Cu", "Cu", "Cu", "Cu", "Cu", "Cu", "Cu", "Cu", "Cu", "Cu", "Cu", "Cu", "Cu", "Cu", "Cu", "Cu", "Cu", "Cu", "Cu", "Cu", "Cu", "Cu", "Cu", "Cu", "Cu", "Cu", "Cu", "Cu", "Cu", "Cu", "Cu", "Cu", "Cu", "Cu", "Cu", "Cu", "Cu", "Cu", "Cu", "Cu", "Cu", "Cu", "Cu", "Cu", "Cu", "Cu", "Cu"], "cell": [[7.587539, 0.0, 0.0], [0.0, 7.587539, 0.0], [0.0, 2.402721, 19.598203]], "positions": [[5.68812, 9.375625, 15.15162], [6.95271, 3.921961, 15.783178], [5.68812, 6.052104, 16.300645], [6.95271, 8.132839, 16.919518], [5.68812, 2.650113, 17.546011], [6.95271, 4.77967, 18.116128], [5.68812, 6.873918, 18.711357], [6.95271, 8.972831, 19.317715], [0.629761, 1.107482, 0.306869], [1.894351, 3.206395, 0.913228], [0.629761, 5.300643, 1.508456], [1.894351, 7.430201, 2.078573], [0.629761, 1.947474, 2.705067], [1.894351, 4.02821, 3.323939], [0.629761, 6.158352, 3.841406], [1.894351, 0.704688, 4.472964], [6.95271, 7.332763, 14.467547], [6.95271, 3.095107, 13.490438], [5.68812, 5.159107, 13.942937], [0.629761, 6.926762, 12.363475], [6.95271, 8.973816, 11.868933], [0.629761, 3.618457, 11.425226], [6.95271, 5.651525, 10.679329], [0.629761, 7.741264, 10.023437], [6.95271, 2.33905, 9.601147], [0.629761, 4.428788, 8.945255], [6.95271, 6.461857, 8.199358], [0.629761, 1.106497, 7.755652], [6.95271, 3.153552, 7.26111], [1.894351, 4.921206, 5.681647], [0.629761, 6.985206, 6.134146], [0.629761, 2.74755, 5.157038], [0.629761, 9.375625, 15.15162], [1.894351, 3.921961, 15.783178], [0.629761, 6.052104, 16.300645], [1.894351, 8.132839, 16.919518], [0.629761, 2.650113, 17.546011], [1.894351, 4.77967, 18.116128], [0.629761, 6.873918, 18.711357], [1.894351, 8.972831, 19.317715], [3.15894, 1.107482, 0.306869], [4.42353, 3.206395, 0.913228], [3.15894, 5.300643, 1.508456], [4.42353, 7.430201, 2.078573], [3.15894, 1.947474, 2.705067], [4.42353, 4.02821, 3.323939], [3.15894, 6.158352, 3.841406], [4.42353, 0.704688, 4.472964], [1.894351, 7.332763, 14.467547], [1.894351, 3.095107, 13.490438], [0.629761, 5.159107, 13.942937], [3.15894, 6.926762, 12.363475], [1.894351, 8.973816, 11.868933], [3.15894, 3.618457, 11.425226], [1.894351, 5.651525, 10.679329], [3.15894, 7.741264, 10.023437], [1.894351, 2.33905, 9.601147], [3.15894, 4.428788, 8.945255], [1.894351, 6.461857, 8.199358], [3.15894, 1.106497, 7.755652], [1.894351, 3.153552, 7.26111], [4.42353, 4.921206, 5.681647], [3.15894, 6.985206, 6.134146], [3.15894, 2.74755, 5.157038], [3.15894, 9.375625, 15.15162], [4.42353, 3.921961, 15.783178], [3.15894, 6.052104, 16.300645], [4.42353, 8.132839, 16.919518], [3.15894, 2.650113, 17.546011], [4.42353, 4.77967, 18.116128], [3.15894, 6.873918, 18.711357], [4.42353, 8.972831, 19.317715], [5.68812, 1.107482, 0.306869], [6.95271, 3.206395, 0.913228], [5.68812, 5.300643, 1.508456], [6.95271, 7.430201, 2.078573], [5.68812, 1.947474, 2.705067], [6.95271, 4.02821, 3.323939], [5.68812, 6.158352, 3.841406], [6.95271, 0.704688, 4.472964], [4.42353, 7.332763, 14.467547], [4.42353, 3.095107, 13.490438], [3.15894, 5.159107, 13.942937], [5.68812, 6.926762, 12.363475], [4.42353, 8.973816, 11.868933], [5.68812, 3.618457, 11.425226], [4.42353, 5.651525, 10.679329], [5.68812, 7.741264, 10.023437], [4.42353, 2.33905, 9.601147], [5.68812, 4.428788, 8.945255], [4.42353, 6.461857, 8.199358], [5.68812, 1.106497, 7.755652], [4.42353, 3.153552, 7.26111], [6.95271, 4.921206, 5.681647], [5.68812, 6.985206, 6.134146], [5.68812, 2.74755, 5.157038]]}}, {"cell": "Σ9(221) tilt boundary with one O", "site": "interstitial, with like sites only 2.52 Å apart, 8 neighbours at 2.02–2.56 Å and the next at 3.20", "energy_from_the_grain_eV": -0.95, "k_mesh": [4, 4, 2], "energy_eV": -637159.2452096473, "stress_GPa": [[0.188, -0.0, -0.0], [-0.0, -1.1596, -0.1145], [-0.0, -0.1145, -1.2326]], "total_site_moment_bohr_magnetons": 0.0, "start_made_by": "relaxation in the learned potential PET-OMat", "start_angstrom": {"symbols": ["Cu", "Cu", "Cu", "Cu", "Cu", "Cu", "Cu", "Cu", "Cu", "Cu", "Cu", "Cu", "Cu", "Cu", "Cu", "Cu", "Cu", "Cu", "Cu", "Cu", "Cu", "Cu", "Cu", "Cu", "Cu", "Cu", "Cu", "Cu", "Cu", "Cu", "Cu", "Cu", "Cu", "Cu", "Cu", "Cu", "Cu", "Cu", "Cu", "Cu", "Cu", "Cu", "Cu", "Cu", "Cu", "Cu", "Cu", "Cu", "Cu", "Cu", "Cu", "Cu", "Cu", "Cu", "Cu", "Cu", "Cu", "Cu", "Cu", "Cu", "Cu", "Cu", "Cu", "Cu", "Cu", "Cu", "Cu", "Cu", "Cu", "Cu", "Cu", "Cu", "Cu", "Cu", "Cu", "Cu", "Cu", "Cu", "Cu", "Cu", "Cu", "Cu", "Cu", "Cu", "Cu", "Cu", "Cu", "Cu", "Cu", "Cu", "Cu", "Cu", "Cu", "Cu", "Cu", "Cu", "O"], "cell": [[7.587539, 0.0, 0.0], [0.0, 7.587539, 0.0], [0.0, 2.402721, 19.598203]], "positions": [[5.688444, 9.372261, 15.156775], [6.953184, 3.922312, 15.786797], [5.688073, 6.046633, 16.305109], [6.953184, 8.130158, 16.923467], [5.687819, 2.647341, 17.540577], [6.953184, 4.775899, 18.111522], [5.687973, 6.869656, 18.704747], [6.953184, 8.970814, 19.309515], [0.631132, 1.102889, 0.292876], [1.89756, 3.204202, 0.900844], [0.632437, 5.296902, 1.488213], [1.895244, 7.424328, 2.064626], [0.634442, 1.945669, 2.678301], [1.895053, 4.023979, 3.310128], [0.638195, 6.148639, 3.824462], [1.907386, 0.692119, 4.444619], [6.953184, 7.327277, 14.492497], [6.953184, 3.096181, 13.508272], [5.688396, 5.158932, 13.943397], [0.632068, 6.954795, 12.398574], [6.953184, 8.983973, 11.888524], [0.631493, 3.627531, 11.455871], [6.953184, 5.66524, 10.739126], [0.627545, 7.736007, 10.051462], [6.953184, 2.34529, 9.63528], [0.638374, 4.446288, 9.013696], [6.953184, 6.434534, 8.212114], [0.660199, 1.096148, 7.824532], [6.953184, 3.271173, 7.337153], [1.903986, 4.921421, 5.662521], [0.663379, 6.949345, 6.147226], [0.67638, 2.806088, 5.105893], [0.630384, 9.372261, 15.156775], [1.895714, 3.923168, 15.785361], [0.630755, 6.046633, 16.305109], [1.894647, 8.130291, 16.923661], [0.631009, 2.647341, 17.540577], [1.895951, 4.776342, 18.114382], [0.630855, 6.869656, 18.704747], [1.896248, 8.969575, 19.311666], [3.159414, 1.103221, 0.301205], [4.421269, 3.204202, 0.900844], [3.159414, 5.293935, 1.507452], [4.423585, 7.424328, 2.064626], [3.159414, 1.947837, 2.692627], [4.423776, 4.023979, 3.310128], [3.159414, 6.156457, 3.834018], [4.411443, 0.692119, 4.444619], [1.895358, 7.327338, 14.492314], [1.896283, 3.094008, 13.505861], [0.630433, 5.158932, 13.943397], [3.159414, 6.960378, 12.393562], [1.894213, 8.986589, 11.877325], [3.159414, 3.617638, 11.444787], [1.897002, 5.666656, 10.734746], [3.159414, 7.747762, 10.039876], [1.894932, 2.34585, 9.618986], [3.159414, 4.449464, 9.003129], [1.899451, 6.466653, 8.226567], [3.159414, 1.12587, 7.7585], [1.906581, 3.199789, 7.292367], [4.414843, 4.921421, 5.662521], [3.159414, 6.992051, 6.141593], [3.159414, 2.737777, 5.172527], [3.159414, 9.372477, 15.158772], [4.423115, 3.923168, 15.785361], [3.159414, 6.046602, 16.304824], [4.424182, 8.130291, 16.923661], [3.159414, 2.648752, 17.543313], [4.422878, 4.776342, 18.114382], [3.159414, 6.872578, 18.707827], [4.422581, 8.969575, 19.311666], [5.687696, 1.102889, 0.292876], [6.953184, 3.201848, 0.895369], [5.686392, 5.296902, 1.488213], [6.953184, 7.422044, 2.060486], [5.684386, 1.945669, 2.678301], [6.953184, 4.031659, 3.285587], [5.680633, 6.148639, 3.824462], [6.953184, 0.642449, 4.384073], [4.423471, 7.327338, 14.492314], [4.422546, 3.094008, 13.505861], [3.159414, 5.160773, 13.935746], [5.686761, 6.954795, 12.398574], [4.424616, 8.986589, 11.877325], [5.687336, 3.627531, 11.455871], [4.421827, 5.666656, 10.734746], [5.691284, 7.736007, 10.051462], [4.423897, 2.34585, 9.618986], [5.680454, 4.446288, 9.013696], [4.419377, 6.466653, 8.226567], [5.65863, 1.096148, 7.824532], [4.412248, 3.199789, 7.292367], [6.953184, 4.942608, 5.641057], [5.65545, 6.949345, 6.147226], [5.642449, 2.806088, 5.105893], [6.953184, 1.565949, 6.187205]]}, "relaxed_by_dft_angstrom": {"symbols": ["Cu", "Cu", "Cu", "Cu", "Cu", "Cu", "Cu", "Cu", "Cu", "Cu", "Cu", "Cu", "Cu", "Cu", "Cu", "Cu", "Cu", "Cu", "Cu", "Cu", "Cu", "Cu", "Cu", "Cu", "Cu", "Cu", "Cu", "Cu", "Cu", "Cu", "Cu", "Cu", "Cu", "Cu", "Cu", "Cu", "Cu", "Cu", "Cu", "Cu", "Cu", "Cu", "Cu", "Cu", "Cu", "Cu", "Cu", "Cu", "Cu", "Cu", "Cu", "Cu", "Cu", "Cu", "Cu", "Cu", "Cu", "Cu", "Cu", "Cu", "Cu", "Cu", "Cu", "Cu", "Cu", "Cu", "Cu", "Cu", "Cu", "Cu", "Cu", "Cu", "Cu", "Cu", "Cu", "Cu", "Cu", "Cu", "Cu", "Cu", "Cu", "Cu", "Cu", "Cu", "Cu", "Cu", "Cu", "Cu", "Cu", "Cu", "Cu", "Cu", "Cu", "Cu", "Cu", "Cu", "O"], "cell": [[7.587539, 0.0, 0.0], [0.0, 7.587539, 0.0], [0.0, 2.402721, 19.598203]], "positions": [[5.689861, 9.37647, 15.15599], [6.953184, 3.92019, 15.784088], [5.68747, 6.045435, 16.310183], [6.953184, 8.132268, 16.925201], [5.687254, 2.64791, 17.539163], [6.953184, 4.775493, 18.111637], [5.687495, 6.868876, 18.705406], [6.953184, 8.970923, 19.309986], [0.631275, 1.099783, 0.292315], [1.897476, 3.200102, 0.903545], [0.63195, 5.293241, 1.487142], [1.894555, 7.421795, 2.066134], [0.634127, 1.940648, 2.682051], [1.89407, 4.020604, 3.310407], [0.63822, 6.147444, 3.827055], [1.910048, 0.683696, 4.442969], [6.953184, 7.323583, 14.501023], [6.953184, 3.104912, 13.501128], [5.688275, 5.164607, 13.953317], [0.631078, 6.959585, 12.400791], [6.953184, 8.99228, 11.878434], [0.631441, 3.629539, 11.444543], [6.953184, 5.670353, 10.735031], [0.627754, 7.743425, 10.051684], [6.953184, 2.350817, 9.629668], [0.638371, 4.449385, 9.009708], [6.953184, 6.442869, 8.23063], [0.656467, 1.101018, 7.820911], [6.953184, 3.26838, 7.3319], [1.904555, 4.914238, 5.652949], [0.665236, 6.935831, 6.154931], [0.677492, 2.799925, 5.111003], [0.628968, 9.37647, 15.15599], [1.895205, 3.923432, 15.783075], [0.631358, 6.045435, 16.310183], [1.893015, 8.135062, 16.924269], [0.631575, 2.64791, 17.539163], [1.896088, 4.776545, 18.117445], [0.631334, 6.868876, 18.705406], [1.897075, 8.969146, 19.312409], [3.159414, 1.099399, 0.299872], [4.421352, 3.200102, 0.903545], [3.159414, 5.288925, 1.50671], [4.424274, 7.421795, 2.066134], [3.159414, 1.940089, 2.693161], [4.424759, 4.020604, 3.310407], [3.159414, 6.155528, 3.83323], [4.408781, 0.683696, 4.442969], [1.895358, 7.324336, 14.501134], [1.895802, 3.098371, 13.501917], [0.630554, 5.164607, 13.953317], [3.159414, 6.966625, 12.397069], [1.892794, 8.991861, 11.868602], [3.159414, 3.618054, 11.435327], [1.896872, 5.673097, 10.731172], [3.159414, 7.75587, 10.044232], [1.895704, 2.348752, 9.61194], [3.159414, 4.456174, 8.998368], [1.898653, 6.478801, 8.239154], [3.159414, 1.123758, 7.761053], [1.909279, 3.20059, 7.291928], [4.414274, 4.914238, 5.652949], [3.159414, 6.983036, 6.14534], [3.159414, 2.73535, 5.168305], [3.159414, 9.374805, 15.15747], [4.423624, 3.923432, 15.783075], [3.159414, 6.046879, 16.309414], [4.425813, 8.135062, 16.924269], [3.159414, 2.650227, 17.539562], [4.422741, 4.776545, 18.117445], [3.159414, 6.873534, 18.705824], [4.421754, 8.969146, 19.312409], [5.687553, 1.099783, 0.292315], [6.953184, 3.197415, 0.896172], [5.686878, 5.293241, 1.487142], [6.953184, 7.418884, 2.062358], [5.684701, 1.940648, 2.682051], [6.953184, 4.026414, 3.284883], [5.680609, 6.147444, 3.827055], [6.953184, 0.633059, 4.387173], [4.423471, 7.324336, 14.501134], [4.423026, 3.098371, 13.501917], [3.159414, 5.164667, 13.943923], [5.687751, 6.959585, 12.400791], [4.426034, 8.991861, 11.868602], [5.687388, 3.629539, 11.444543], [4.421957, 5.673097, 10.731172], [5.691075, 7.743425, 10.051684], [4.423125, 2.348752, 9.61194], [5.680458, 4.449385, 9.009708], [4.420175, 6.478801, 8.239154], [5.662361, 1.101018, 7.820911], [4.40955, 3.20059, 7.291928], [6.953184, 4.938251, 5.63382], [5.653592, 6.935831, 6.154931], [5.641337, 2.799925, 5.111003], [6.953184, 1.551732, 6.18069]]}}, {"cell": "Σ9(221) tilt boundary with one O", "site": "interstitial, with like sites only 2.44 Å apart, 8 neighbours at 2.02–2.44 Å and the next at 3.15", "energy_from_the_grain_eV": -0.928, "k_mesh": [4, 4, 2], "energy_eV": -637159.2251255763, "stress_GPa": [[0.2558, -0.05, 0.0445], [-0.05, -1.1149, -0.1056], [0.0445, -0.1056, -1.1979]], "total_site_moment_bohr_magnetons": 0.0, "start_made_by": "relaxation in the learned potential PET-OMat", "start_angstrom": {"symbols": ["Cu", "Cu", "Cu", "Cu", "Cu", "Cu", "Cu", "Cu", "Cu", "Cu", "Cu", "Cu", "Cu", "Cu", "Cu", "Cu", "Cu", "Cu", "Cu", "Cu", "Cu", "Cu", "Cu", "Cu", "Cu", "Cu", "Cu", "Cu", "Cu", "Cu", "Cu", "Cu", "Cu", "Cu", "Cu", "Cu", "Cu", "Cu", "Cu", "Cu", "Cu", "Cu", "Cu", "Cu", "Cu", "Cu", "Cu", "Cu", "Cu", "Cu", "Cu", "Cu", "Cu", "Cu", "Cu", "Cu", "Cu", "Cu", "Cu", "Cu", "Cu", "Cu", "Cu", "Cu", "Cu", "Cu", "Cu", "Cu", "Cu", "Cu", "Cu", "Cu", "Cu", "Cu", "Cu", "Cu", "Cu", "Cu", "Cu", "Cu", "Cu", "Cu", "Cu", "Cu", "Cu", "Cu", "Cu", "Cu", "Cu", "Cu", "Cu", "Cu", "Cu", "Cu", "Cu", "Cu", "O"], "cell": [[7.587539, 0.0, 0.0], [0.0, 7.587539, 0.0], [0.0, 2.402721, 19.598203]], "positions": [[5.684096, 9.389174, 15.151113], [6.950409, 3.933019, 15.788051], [5.685982, 6.054081, 16.312145], [6.951361, 8.138295, 16.922877], [5.688274, 2.652083, 17.540914], [6.953294, 4.777327, 18.118853], [5.689749, 6.868985, 18.706404], [6.956627, 8.967831, 19.307681], [0.632484, 1.099603, 0.301127], [1.899329, 3.192123, 0.904797], [0.634024, 5.286502, 1.497822], [1.898703, 7.41642, 2.061854], [0.637554, 1.925482, 2.70092], [1.905381, 4.003003, 3.293595], [0.634319, 6.147119, 3.820205], [1.898989, 0.667212, 4.466922], [6.949303, 7.340967, 14.50138], [6.944821, 3.124448, 13.501804], [5.682393, 5.181219, 13.950696], [0.617891, 6.970053, 12.398127], [6.951219, 9.013445, 11.88464], [0.622982, 3.638816, 11.440846], [6.943794, 5.682156, 10.719946], [0.624287, 7.777426, 10.063145], [6.949929, 2.363468, 9.604412], [0.618911, 4.459509, 8.965376], [6.969009, 6.494946, 8.235121], [0.628694, 1.100816, 7.761359], [6.96831, 3.166554, 7.264241], [1.870142, 4.884687, 5.601749], [0.646551, 6.950043, 6.150522], [0.635668, 2.716432, 5.15097], [0.624086, 9.388883, 15.151314], [1.890884, 3.933164, 15.790754], [0.627845, 6.05372, 16.312506], [1.89154, 8.138452, 16.921265], [0.628697, 2.653229, 17.541831], [1.894903, 4.776965, 18.119061], [0.630433, 6.869237, 18.710322], [1.893743, 8.967485, 19.307753], [3.161592, 1.095952, 0.295893], [4.427565, 3.189872, 0.897132], [3.162393, 5.290047, 1.483452], [4.429096, 7.414487, 2.059347], [3.164683, 1.918341, 2.690776], [4.431662, 3.995442, 3.265988], [3.158707, 6.145318, 3.8109], [4.431048, 0.670061, 4.457566], [1.886904, 7.341992, 14.496896], [1.887553, 3.124174, 13.507816], [0.624534, 5.180061, 13.947611], [3.150962, 6.973994, 12.408519], [1.887249, 9.005729, 11.901911], [3.150208, 3.630326, 11.443196], [1.880145, 5.684647, 10.74177], [3.147907, 7.782281, 10.081704], [1.875716, 2.342923, 9.615464], [3.107452, 4.407451, 9.07407], [1.876914, 6.525245, 8.270109], [3.144582, 1.113644, 7.760178], [1.864018, 3.146308, 7.261544], [4.447202, 4.869764, 5.506002], [3.158469, 6.970213, 6.13093], [3.152214, 2.697433, 5.13911], [3.154623, 9.387688, 15.152191], [4.420905, 3.932508, 15.790508], [3.15652, 6.054818, 16.311389], [4.422515, 8.138637, 16.920087], [3.157405, 2.651253, 17.541087], [4.423842, 4.775895, 18.11666], [3.159714, 6.869948, 18.704337], [4.42591, 8.967905, 19.304747], [5.692887, 1.097011, 0.296969], [6.956672, 3.192459, 0.909878], [5.695131, 5.289557, 1.48538], [6.958296, 7.414574, 2.062188], [5.696351, 1.919338, 2.692051], [6.958508, 4.006488, 3.307144], [5.701665, 6.146373, 3.81382], [6.96891, 0.67307, 4.459617], [4.419422, 7.341039, 14.498759], [4.416613, 3.128799, 13.505432], [3.152161, 5.180206, 13.952821], [5.690434, 6.976886, 12.406571], [4.420078, 9.005428, 11.906331], [5.680066, 3.632694, 11.432801], [4.420752, 5.68053, 10.757447], [5.700335, 7.785774, 10.0783], [4.421535, 2.339161, 9.617993], [5.700798, 4.442125, 9.002036], [4.472482, 6.634398, 8.325979], [5.709387, 1.116329, 7.760417], [4.458402, 3.078918, 7.244069], [6.968612, 4.90296, 5.646651], [5.71399, 6.983165, 6.128943], [5.708216, 2.702811, 5.136276], [3.990734, 4.99661, 7.409257]]}, "relaxed_by_dft_angstrom": {"symbols": ["Cu", "Cu", "Cu", "Cu", "Cu", "Cu", "Cu", "Cu", "Cu", "Cu", "Cu", "Cu", "Cu", "Cu", "Cu", "Cu", "Cu", "Cu", "Cu", "Cu", "Cu", "Cu", "Cu", "Cu", "Cu", "Cu", "Cu", "Cu", "Cu", "Cu", "Cu", "Cu", "Cu", "Cu", "Cu", "Cu", "Cu", "Cu", "Cu", "Cu", "Cu", "Cu", "Cu", "Cu", "Cu", "Cu", "Cu", "Cu", "Cu", "Cu", "Cu", "Cu", "Cu", "Cu", "Cu", "Cu", "Cu", "Cu", "Cu", "Cu", "Cu", "Cu", "Cu", "Cu", "Cu", "Cu", "Cu", "Cu", "Cu", "Cu", "Cu", "Cu", "Cu", "Cu", "Cu", "Cu", "Cu", "Cu", "Cu", "Cu", "Cu", "Cu", "Cu", "Cu", "Cu", "Cu", "Cu", "Cu", "Cu", "Cu", "Cu", "Cu", "Cu", "Cu", "Cu", "Cu", "O"], "cell": [[7.587539, 0.0, 0.0], [0.0, 7.587539, 0.0], [0.0, 2.402721, 19.598203]], "positions": [[5.688685, 9.378497, 15.158359], [6.956602, 3.924725, 15.783598], [5.693265, 6.043477, 16.313083], [6.961176, 8.131612, 16.927825], [5.700613, 2.646005, 17.543641], [6.968535, 4.772346, 18.118958], [5.707862, 6.863205, 18.71058], [6.973254, 8.962219, 19.31411], [0.651768, 1.094813, 0.300638], [1.919981, 3.190546, 0.905704], [0.65618, 5.281907, 1.499265], [1.922925, 7.41554, 2.061594], [0.659162, 1.928344, 2.694962], [1.924255, 4.0006, 3.304368], [0.661596, 6.14672, 3.825757], [1.918309, 0.681753, 4.448546], [6.949433, 7.323329, 14.512073], [6.948132, 3.101066, 13.501315], [5.684981, 5.168512, 13.944867], [0.61469, 6.979078, 12.406168], [6.943067, 9.003967, 11.853587], [0.620076, 3.628822, 11.442013], [6.943979, 5.681727, 10.739599], [0.623688, 7.756259, 10.044758], [6.939937, 2.346252, 9.599807], [0.605336, 4.445459, 9.012642], [6.954374, 6.47681, 8.220801], [0.60111, 1.111833, 7.759764], [6.932505, 3.186899, 7.281739], [1.902212, 4.894818, 5.58838], [0.654774, 6.986547, 6.131621], [0.644142, 2.725815, 5.154107], [0.628594, 9.378769, 15.15756], [1.897554, 3.923435, 15.789023], [0.636228, 6.043721, 16.31299], [1.901125, 8.130166, 16.926305], [0.640686, 2.645959, 17.543234], [1.909175, 4.771595, 18.120356], [0.645509, 6.863232, 18.711338], [1.91245, 8.962225, 19.311371], [3.182728, 1.092735, 0.296454], [4.449402, 3.190102, 0.903849], [3.185134, 5.284358, 1.492237], [4.454179, 7.41614, 2.06079], [3.188235, 1.925762, 2.687476], [4.450311, 3.998194, 3.298044], [3.191801, 6.149699, 3.810873], [4.459039, 0.681789, 4.446802], [1.890494, 7.328042, 14.505868], [1.892674, 3.10772, 13.508431], [0.628916, 5.168444, 13.945269], [3.149574, 6.973416, 12.410542], [1.882614, 8.999879, 11.884338], [3.149936, 3.62837, 11.445596], [1.877938, 5.683481, 10.750798], [3.150813, 7.766917, 10.064702], [1.871254, 2.34004, 9.613598], [3.143653, 4.40462, 9.093995], [1.860474, 6.527127, 8.265395], [3.134351, 1.139973, 7.769437], [1.835339, 3.151253, 7.274167], [4.501275, 4.898536, 5.565027], [3.19548, 7.031242, 6.105948], [3.177286, 2.693888, 5.154917], [3.158681, 9.37745, 15.162906], [4.428576, 3.923102, 15.788794], [3.164923, 6.043615, 16.313141], [4.432783, 8.130055, 16.926527], [3.170639, 2.645329, 17.544458], [4.439407, 4.771329, 18.119998], [3.176305, 6.864949, 18.708336], [4.445564, 8.962275, 19.311142], [5.714577, 1.094705, 0.300323], [6.978316, 3.190775, 0.913651], [5.714907, 5.28243, 1.497544], [6.983262, 7.410992, 2.06758], [5.718757, 1.927729, 2.695126], [6.980035, 4.008588, 3.317093], [5.726771, 6.149529, 3.821658], [6.983006, 0.690126, 4.453203], [4.421078, 7.327854, 14.505786], [4.416067, 3.107626, 13.508529], [3.157037, 5.169849, 13.953151], [5.685129, 6.979458, 12.405808], [4.415177, 9.000154, 11.883243], [5.678559, 3.629229, 11.442664], [4.420186, 5.68492, 10.750534], [5.682205, 7.759842, 10.042575], [4.418463, 2.342682, 9.612238], [5.697148, 4.444951, 9.023006], [4.462115, 6.541117, 8.273325], [5.656846, 1.126489, 7.750998], [4.433639, 3.176904, 7.275951], [6.994066, 4.914186, 5.660723], [5.731497, 6.987983, 6.132107], [5.70842, 2.721498, 5.160369], [3.214287, 5.157386, 7.216995]]}}, {"cell": "Σ9(221) tilt boundary with one O", "site": "interstitial, with like sites only 2.52 Å apart, 5 neighbours at 1.93–2.03 Å and the next at 2.71", "energy_from_the_grain_eV": -0.851, "k_mesh": [4, 4, 2], "energy_eV": -637159.1439590881, "stress_GPa": [[0.0216, -0.0, -0.0], [-0.0, -1.623, 0.0641], [-0.0, 0.0641, -1.2933]], "total_site_moment_bohr_magnetons": 0.0, "start_made_by": "relaxation in the learned potential PET-OMat", "start_angstrom": {"symbols": ["Cu", "Cu", "Cu", "Cu", "Cu", "Cu", "Cu", "Cu", "Cu", "Cu", "Cu", "Cu", "Cu", "Cu", "Cu", "Cu", "Cu", "Cu", "Cu", "Cu", "Cu", "Cu", "Cu", "Cu", "Cu", "Cu", "Cu", "Cu", "Cu", "Cu", "Cu", "Cu", "Cu", "Cu", "Cu", "Cu", "Cu", "Cu", "Cu", "Cu", "Cu", "Cu", "Cu", "Cu", "Cu", "Cu", "Cu", "Cu", "Cu", "Cu", "Cu", "Cu", "Cu", "Cu", "Cu", "Cu", "Cu", "Cu", "Cu", "Cu", "Cu", "Cu", "Cu", "Cu", "Cu", "Cu", "Cu", "Cu", "Cu", "Cu", "Cu", "Cu", "Cu", "Cu", "Cu", "Cu", "Cu", "Cu", "Cu", "Cu", "Cu", "Cu", "Cu", "Cu", "Cu", "Cu", "Cu", "Cu", "Cu", "Cu", "Cu", "Cu", "Cu", "Cu", "Cu", "Cu", "O"], "cell": [[7.587539, 0.0, 0.0], [0.0, 7.587539, 0.0], [0.0, 2.402721, 19.598203]], "positions": [[5.692036, 9.386305, 15.152644], [6.95692, 3.93325, 15.789961], [5.692571, 6.06556, 16.302888], [6.95692, 8.148203, 16.916856], [5.693049, 2.664044, 17.542529], [6.95692, 4.795174, 18.11464], [5.694533, 6.891941, 18.702257], [6.95692, 8.992099, 19.309647], [0.63352, 1.122458, 0.299686], [1.895354, 3.22701, 0.889293], [0.631125, 5.325935, 1.488729], [1.89863, 7.443842, 2.07591], [0.632145, 1.962834, 2.690629], [1.884032, 4.062471, 3.269748], [0.628958, 6.176248, 3.839132], [1.856704, 0.694419, 4.433784], [6.95692, 7.34436, 14.473485], [6.95692, 3.105856, 13.501623], [5.693088, 5.164398, 13.95877], [0.633352, 6.916386, 12.380441], [6.95692, 8.963536, 11.90248], [0.634913, 3.600815, 11.442479], [6.95692, 5.633157, 10.703574], [0.636292, 7.726299, 10.062304], [6.95692, 2.327214, 9.635048], [0.62818, 4.402211, 8.972631], [6.95692, 6.442248, 8.234836], [0.614026, 1.086619, 7.811392], [6.95692, 3.130649, 7.257872], [1.867397, 4.915057, 5.671581], [0.610191, 6.967538, 6.160945], [0.616148, 2.787046, 5.122494], [0.634264, 9.386305, 15.152644], [1.897615, 3.932582, 15.790846], [0.633729, 6.06556, 16.302888], [1.898306, 8.147761, 16.91754], [0.633251, 2.664044, 17.542529], [1.898048, 4.793772, 18.112837], [0.631767, 6.891941, 18.702257], [1.8972, 8.992432, 19.308342], [3.16315, 1.11915, 0.294882], [4.430946, 3.22701, 0.889293], [3.16315, 5.325848, 1.479892], [4.42767, 7.443842, 2.07591], [3.16315, 1.969265, 2.662268], [4.442268, 4.062471, 3.269748], [3.16315, 6.150321, 3.829714], [4.469596, 0.694419, 4.433784], [1.897734, 7.343687, 14.475426], [1.89893, 3.11003, 13.503174], [0.633212, 5.164398, 13.95877], [3.16315, 6.914317, 12.387294], [1.896859, 8.964177, 11.913717], [3.16315, 3.598346, 11.442148], [1.898242, 5.62766, 10.71229], [3.16315, 7.719067, 10.081547], [1.895703, 2.321984, 9.631266], [3.16315, 4.404395, 8.97562], [1.883853, 6.432776, 8.247677], [3.16315, 1.063735, 7.883688], [1.882436, 3.161474, 7.279893], [4.458903, 4.915057, 5.671581], [3.16315, 6.843182, 6.184627], [3.16315, 2.923188, 5.039603], [3.16315, 9.385885, 15.152414], [4.428685, 3.932582, 15.790846], [3.16315, 6.065508, 16.304009], [4.427994, 8.147761, 16.91754], [3.16315, 2.663072, 17.540853], [4.428252, 4.793772, 18.112837], [3.16315, 6.891534, 18.698737], [4.4291, 8.992432, 19.308342], [5.692781, 1.122458, 0.299686], [6.95692, 3.221189, 0.90369], [5.695175, 5.325935, 1.488729], [6.95692, 7.446436, 2.069244], [5.694155, 1.962834, 2.690629], [6.95692, 4.059862, 3.291731], [5.697342, 6.176248, 3.839132], [6.95692, 0.718858, 4.481337], [4.428566, 7.343687, 14.475426], [4.42737, 3.11003, 13.503174], [3.16315, 5.16399, 13.965114], [5.692948, 6.916386, 12.380441], [4.429441, 8.964177, 11.913717], [5.691387, 3.600815, 11.442479], [4.428058, 5.62766, 10.71229], [5.690008, 7.726299, 10.062304], [4.430598, 2.321984, 9.631266], [5.69812, 4.402211, 8.972631], [4.442447, 6.432776, 8.247677], [5.712274, 1.086619, 7.811392], [4.443864, 3.161474, 7.279893], [6.95692, 4.911545, 5.673862], [5.716109, 6.967538, 6.160945], [5.710152, 2.787046, 5.122494], [3.16315, 1.191912, 5.910507]]}, "relaxed_by_dft_angstrom": {"symbols": ["Cu", "Cu", "Cu", "Cu", "Cu", "Cu", "Cu", "Cu", "Cu", "Cu", "Cu", "Cu", "Cu", "Cu", "Cu", "Cu", "Cu", "Cu", "Cu", "Cu", "Cu", "Cu", "Cu", "Cu", "Cu", "Cu", "Cu", "Cu", "Cu", "Cu", "Cu", "Cu", "Cu", "Cu", "Cu", "Cu", "Cu", "Cu", "Cu", "Cu", "Cu", "Cu", "Cu", "Cu", "Cu", "Cu", "Cu", "Cu", "Cu", "Cu", "Cu", "Cu", "Cu", "Cu", "Cu", "Cu", "Cu", "Cu", "Cu", "Cu", "Cu", "Cu", "Cu", "Cu", "Cu", "Cu", "Cu", "Cu", "Cu", "Cu", "Cu", "Cu", "Cu", "Cu", "Cu", "Cu", "Cu", "Cu", "Cu", "Cu", "Cu", "Cu", "Cu", "Cu", "Cu", "Cu", "Cu", "Cu", "Cu", "Cu", "Cu", "Cu", "Cu", "Cu", "Cu", "Cu", "O"], "cell": [[7.587539, 0.0, 0.0], [0.0, 7.587539, 0.0], [0.0, 2.402721, 19.598203]], "positions": [[5.691561, 9.390597, 15.151232], [6.95692, 3.935064, 15.78849], [5.691811, 6.064714, 16.307241], [6.95692, 8.153499, 16.918329], [5.694713, 2.664169, 17.540745], [6.95692, 4.794264, 18.11782], [5.694996, 6.891789, 18.702172], [6.95692, 8.993492, 19.313864], [0.634296, 1.118213, 0.299673], [1.896993, 3.223987, 0.892132], [0.63204, 5.325183, 1.485612], [1.898022, 7.441714, 2.079016], [0.632299, 1.959696, 2.693069], [1.887376, 4.063347, 3.268621], [0.628825, 6.178722, 3.840812], [1.856835, 0.690867, 4.441047], [6.95692, 7.341145, 14.486124], [6.95692, 3.111986, 13.498122], [5.692602, 5.169766, 13.966839], [0.632164, 6.921632, 12.384722], [6.95692, 8.968928, 11.892884], [0.63387, 3.599101, 11.43155], [6.95692, 5.635603, 10.69956], [0.637705, 7.727885, 10.066161], [6.95692, 2.324393, 9.627077], [0.627609, 4.40018, 8.969375], [6.95692, 6.446024, 8.247898], [0.612243, 1.079076, 7.816509], [6.95692, 3.120661, 7.250925], [1.869699, 4.912613, 5.660129], [0.606427, 6.955465, 6.168341], [0.613675, 2.795289, 5.107646], [0.634739, 9.390597, 15.151232], [1.896956, 3.930824, 15.788868], [0.63449, 6.064714, 16.307241], [1.898163, 8.151718, 16.917537], [0.631588, 2.664169, 17.540745], [1.897179, 4.793344, 18.11468], [0.631305, 6.891789, 18.702172], [1.89811, 8.99265, 19.307015], [3.16315, 1.116686, 0.296038], [4.429307, 3.223987, 0.892132], [3.16315, 5.325254, 1.480014], [4.428278, 7.441714, 2.079016], [3.16315, 1.962921, 2.663372], [4.438924, 4.063347, 3.268621], [3.16315, 6.152835, 3.833843], [4.469465, 0.690867, 4.441047], [1.897786, 7.340547, 14.484558], [1.899969, 3.117669, 13.4969], [0.633698, 5.169766, 13.966839], [3.16315, 6.914299, 12.389588], [1.898247, 8.968612, 11.906659], [3.16315, 3.593521, 11.428884], [1.897884, 5.628935, 10.709748], [3.16315, 7.72221, 10.083524], [1.894029, 2.32036, 9.623295], [3.16315, 4.4041, 8.974396], [1.884404, 6.436034, 8.259206], [3.16315, 1.065222, 7.88496], [1.879545, 3.161808, 7.276106], [4.456601, 4.912613, 5.660129], [3.16315, 6.842734, 6.185401], [3.16315, 2.916768, 5.032703], [3.16315, 9.389123, 15.149427], [4.429344, 3.930824, 15.788868], [3.16315, 6.064178, 16.311236], [4.428137, 8.151718, 16.917537], [3.16315, 2.664913, 17.538693], [4.429121, 4.793344, 18.11468], [3.16315, 6.891692, 18.698554], [4.428191, 8.99265, 19.307015], [5.692005, 1.118213, 0.299673], [6.95692, 3.216955, 0.903953], [5.69426, 5.325183, 1.485612], [6.95692, 7.447858, 2.075845], [5.694001, 1.959696, 2.693069], [6.95692, 4.064784, 3.284648], [5.697475, 6.178722, 3.840812], [6.95692, 0.71787, 4.490944], [4.428514, 7.340547, 14.484558], [4.426331, 3.117669, 13.4969], [3.16315, 5.168783, 13.978478], [5.694136, 6.921632, 12.384722], [4.428054, 8.968612, 11.906659], [5.69243, 3.599101, 11.43155], [4.428416, 5.628935, 10.709748], [5.688596, 7.727885, 10.066161], [4.432272, 2.32036, 9.623295], [5.698691, 4.40018, 8.969375], [4.441896, 6.436034, 8.259206], [5.714057, 1.079076, 7.816509], [4.446755, 3.161808, 7.276106], [6.95692, 4.905411, 5.663895], [5.719873, 6.955465, 6.168341], [5.712625, 2.795289, 5.107646], [3.16315, 1.195707, 5.915433]]}}, {"cell": "Σ9(221) tilt boundary with one O", "site": "in place of one Cu, 0.9 Å from site 1, with like sites only 2.53 Å apart, 5 neighbours at 1.99–2.08 Å and the next at 2.74", "energy_from_the_grain_eV": -0.652, "k_mesh": [4, 4, 2], "energy_eV": -630527.7336867348, "stress_GPa": [[1.0144, -0.0, -0.0], [-0.0, 0.3149, 0.3242], [-0.0, 0.3242, 0.2705]], "total_site_moment_bohr_magnetons": 0.0, "start_made_by": "relaxation in the learned potential PET-OMat", "start_angstrom": {"symbols": ["Cu", "Cu", "Cu", "Cu", "Cu", "Cu", "Cu", "Cu", "Cu", "Cu", "Cu", "Cu", "Cu", "Cu", "Cu", "Cu", "Cu", "Cu", "Cu", "Cu", "Cu", "Cu", "Cu", "Cu", "Cu", "Cu", "Cu", "Cu", "Cu", "Cu", "Cu", "Cu", "Cu", "Cu", "Cu", "Cu", "Cu", "Cu", "Cu", "Cu", "Cu", "Cu", "Cu", "Cu", "Cu", "Cu", "Cu", "Cu", "Cu", "Cu", "Cu", "Cu", "Cu", "Cu", "Cu", "Cu", "Cu", "Cu", "Cu", "Cu", "Cu", "Cu", "O", "Cu", "Cu", "Cu", "Cu", "Cu", "Cu", "Cu", "Cu", "Cu", "Cu", "Cu", "Cu", "Cu", "Cu", "Cu", "Cu", "Cu", "Cu", "Cu", "Cu", "Cu", "Cu", "Cu", "Cu", "Cu", "Cu", "Cu", "Cu", "Cu", "Cu", "Cu", "Cu", "Cu"], "cell": [[7.587539, 0.0, 0.0], [0.0, 7.587539, 0.0], [0.0, 2.402721, 19.598203]], "positions": [[5.689366, 9.393369, 15.161241], [6.953654, 3.938622, 15.798123], [5.687753, 6.083302, 16.306045], [6.953654, 8.163032, 16.92846], [5.686949, 2.681565, 17.560261], [6.953654, 4.815169, 18.126216], [5.688721, 6.915218, 18.719089], [6.953654, 9.015894, 19.329509], [0.634621, 1.15141, 0.322106], [1.895473, 3.262207, 0.925901], [0.628235, 5.353418, 1.521831], [1.897634, 7.48105, 2.116342], [0.632804, 2.008923, 2.707668], [1.897879, 4.110973, 3.346512], [0.633547, 6.210057, 3.869231], [1.905443, 0.760052, 4.501171], [6.953654, 7.352018, 14.459865], [6.953654, 3.10204, 13.492532], [5.688245, 5.160723, 13.974139], [0.627083, 6.876877, 12.356763], [6.953654, 8.939696, 11.900668], [0.632472, 3.587914, 11.421086], [6.953654, 5.596119, 10.65098], [0.636057, 7.700333, 10.049939], [6.953654, 2.305906, 9.624201], [0.639863, 4.36014, 8.901497], [6.953654, 6.427994, 8.202411], [0.646909, 1.068276, 7.827488], [6.953654, 3.082034, 7.239611], [1.885844, 4.967087, 5.763745], [0.605969, 7.065425, 6.126246], [0.63693, 2.831487, 5.137235], [0.630404, 9.393369, 15.161241], [1.897892, 3.941263, 15.794948], [0.632016, 6.083302, 16.306045], [1.895804, 8.161978, 16.927929], [0.63282, 2.681565, 17.560261], [1.897136, 4.81851, 18.126568], [0.631049, 6.915218, 18.719089], [1.895811, 9.015076, 19.340266], [3.159885, 1.151453, 0.325778], [4.424296, 3.262207, 0.925901], [3.159885, 5.359009, 1.536815], [4.422136, 7.48105, 2.116342], [3.159885, 2.011015, 2.709954], [4.42189, 4.110973, 3.346512], [3.159885, 6.235986, 3.914755], [4.414327, 0.760052, 4.501171], [1.89742, 7.35661, 14.443708], [1.895474, 3.097836, 13.49235], [0.631525, 5.160723, 13.974139], [3.159885, 6.890832, 12.325958], [1.898003, 8.946572, 11.883893], [3.159885, 3.592293, 11.4234], [1.896043, 5.616299, 10.646842], [3.159885, 7.741049, 9.958758], [1.905606, 2.288579, 9.602005], [3.159885, 4.345495, 8.948794], [1.851929, 6.444841, 8.223299], [3.159885, 0.784779, 6.778101], [1.933902, 3.006287, 7.246102], [4.433925, 4.967087, 5.763745], [3.159885, 6.290428, 6.726267], [3.159885, 2.82327, 5.116892], [3.159885, 9.393701, 15.162825], [4.421877, 3.941263, 15.794948], [3.159885, 6.084249, 16.299257], [4.423966, 8.161978, 16.927929], [3.159885, 2.680739, 17.562714], [4.422634, 4.81851, 18.126568], [3.159885, 6.916917, 18.723912], [4.423958, 9.015076, 19.340266], [5.685149, 1.15141, 0.322106], [6.953654, 3.256874, 0.915981], [5.691535, 5.353418, 1.521831], [6.953654, 7.479726, 2.091766], [5.686965, 2.008923, 2.707668], [6.953654, 4.089979, 3.328215], [5.686223, 6.210057, 3.869231], [6.953654, 0.782405, 4.470223], [4.422349, 7.35661, 14.443708], [4.424295, 3.097836, 13.49235], [3.159885, 5.167321, 13.951297], [5.692687, 6.876877, 12.356763], [4.421766, 8.946572, 11.883893], [5.687298, 3.587914, 11.421086], [4.423727, 5.616299, 10.646842], [5.683712, 7.700333, 10.049939], [4.414163, 2.288579, 9.602005], [5.679907, 4.36014, 8.901497], [4.467841, 6.444841, 8.223299], [5.672861, 1.068276, 7.827488], [4.385868, 3.006287, 7.246102], [6.953654, 4.965778, 5.737659], [5.713801, 7.065425, 6.126246], [5.68284, 2.831487, 5.137235]]}, "relaxed_by_dft_angstrom": {"symbols": ["Cu", "Cu", "Cu", "Cu", "Cu", "Cu", "Cu", "Cu", "Cu", "Cu", "Cu", "Cu", "Cu", "Cu", "Cu", "Cu", "Cu", "Cu", "Cu", "Cu", "Cu", "Cu", "Cu", "Cu", "Cu", "Cu", "Cu", "Cu", "Cu", "Cu", "Cu", "Cu", "Cu", "Cu", "Cu", "Cu", "Cu", "Cu", "Cu", "Cu", "Cu", "Cu", "Cu", "Cu", "Cu", "Cu", "Cu", "Cu", "Cu", "Cu", "Cu", "Cu", "Cu", "Cu", "Cu", "Cu", "Cu", "Cu", "Cu", "Cu", "Cu", "Cu", "O", "Cu", "Cu", "Cu", "Cu", "Cu", "Cu", "Cu", "Cu", "Cu", "Cu", "Cu", "Cu", "Cu", "Cu", "Cu", "Cu", "Cu", "Cu", "Cu", "Cu", "Cu", "Cu", "Cu", "Cu", "Cu", "Cu", "Cu", "Cu", "Cu", "Cu", "Cu", "Cu", "Cu"], "cell": [[7.587539, 0.0, 0.0], [0.0, 7.587539, 0.0], [0.0, 2.402721, 19.598203]], "positions": [[5.68977, 9.396916, 15.160329], [6.953654, 3.940289, 15.795507], [5.686208, 6.082614, 16.313273], [6.953654, 8.168069, 16.928457], [5.686778, 2.682603, 17.557627], [6.953654, 4.814516, 18.128579], [5.690084, 6.916407, 18.716011], [6.953654, 9.017152, 19.327873], [0.635799, 1.149635, 0.319882], [1.894789, 3.262572, 0.927785], [0.627617, 5.350371, 1.518812], [1.897934, 7.480346, 2.120901], [0.632258, 2.008955, 2.703943], [1.897941, 4.115954, 3.351731], [0.632904, 6.213049, 3.866536], [1.902197, 0.766102, 4.493315], [6.953654, 7.343269, 14.47571], [6.953654, 3.107274, 13.48854], [5.686589, 5.164136, 13.984653], [0.625093, 6.875439, 12.358076], [6.953654, 8.939512, 11.89287], [0.63317, 3.5855, 11.410307], [6.953654, 5.596149, 10.639121], [0.637112, 7.702367, 10.052745], [6.953654, 2.308782, 9.621168], [0.644204, 4.355828, 8.90083], [6.953654, 6.42811, 8.203964], [0.638719, 1.066306, 7.830205], [6.953654, 3.08462, 7.23597], [1.88472, 4.960848, 5.767818], [0.606436, 7.067655, 6.125378], [0.636992, 2.835442, 5.131877], [0.63, 9.396916, 15.160329], [1.897845, 3.940722, 15.796319], [0.633562, 6.082614, 16.313273], [1.897179, 8.166142, 16.928535], [0.632991, 2.682603, 17.557627], [1.899298, 4.820321, 18.13015], [0.629686, 6.916407, 18.716011], [1.894688, 9.015433, 19.342674], [3.159885, 1.148824, 0.329559], [4.424981, 3.262572, 0.927785], [3.159885, 5.358627, 1.540077], [4.421835, 7.480346, 2.120901], [3.159885, 2.016123, 2.710035], [4.421829, 4.115954, 3.351731], [3.159885, 6.241388, 3.920794], [4.417573, 0.766102, 4.493315], [1.896673, 7.356062, 14.451475], [1.896033, 3.105404, 13.488705], [0.63318, 5.164136, 13.984653], [3.159885, 6.888837, 12.329868], [1.89827, 8.947412, 11.882112], [3.159885, 3.588695, 11.412613], [1.895915, 5.616561, 10.6407], [3.159885, 7.738365, 9.97213], [1.90584, 2.284588, 9.601226], [3.159885, 4.338873, 8.944344], [1.85202, 6.448946, 8.230401], [3.159885, 0.766877, 6.75043], [1.932941, 2.985716, 7.246383], [4.43505, 4.960848, 5.767818], [3.159885, 6.283193, 6.736234], [3.159885, 2.823425, 5.117824], [3.159885, 9.400627, 15.164215], [4.421924, 3.940722, 15.796319], [3.159885, 6.085001, 16.302342], [4.42259, 8.166142, 16.928535], [3.159885, 2.682403, 17.565819], [4.420471, 4.820321, 18.13015], [3.159885, 6.919168, 18.726781], [4.425082, 9.015433, 19.342674], [5.683971, 1.149635, 0.319882], [6.953654, 3.255767, 0.915032], [5.692152, 5.350371, 1.518812], [6.953654, 7.478828, 2.088926], [5.687512, 2.008955, 2.703943], [6.953654, 4.090273, 3.327038], [5.686866, 6.213049, 3.866536], [6.953654, 0.782498, 4.466339], [4.423096, 7.356062, 14.451475], [4.423736, 3.105404, 13.488705], [3.159885, 5.171189, 13.965013], [5.694677, 6.875439, 12.358076], [4.4215, 8.947412, 11.882112], [5.6866, 3.5855, 11.410307], [4.423855, 5.616561, 10.6407], [5.682658, 7.702367, 10.052745], [4.413929, 2.284588, 9.601226], [5.675566, 4.355828, 8.90083], [4.467749, 6.448946, 8.230401], [5.681051, 1.066306, 7.830205], [4.386829, 2.985716, 7.246383], [6.953654, 4.969709, 5.724191], [5.713334, 7.067655, 6.125378], [5.682777, 2.835442, 5.131877]]}}, {"cell": "clean Σ5(100) twist boundary", "dft_version": "0.2.0", "k_mesh": [4, 4, 2], "energy_eV": -663116.5369925527, "stress_GPa": [[1.9178, -0.0, -0.0], [-0.0, 1.9178, -0.0], [-0.0, -0.0, 0.3681]], "total_site_moment_bohr_magnetons": 0.0, "start_made_by": "relaxation in the learned potential PET-OMat", "start_angstrom": {"symbols": ["Cu", "Cu", "Cu", "Cu", "Cu", "Cu", "Cu", "Cu", "Cu", "Cu", "Cu", "Cu", "Cu", "Cu", "Cu", "Cu", "Cu", "Cu", "Cu", "Cu", "Cu", "Cu", "Cu", "Cu", "Cu", "Cu", "Cu", "Cu", "Cu", "Cu", "Cu", "Cu", "Cu", "Cu", "Cu", "Cu", "Cu", "Cu", "Cu", "Cu", "Cu", "Cu", "Cu", "Cu", "Cu", "Cu", "Cu", "Cu", "Cu", "Cu", "Cu", "Cu", "Cu", "Cu", "Cu", "Cu", "Cu", "Cu", "Cu", "Cu", "Cu", "Cu", "Cu", "Cu", "Cu", "Cu", "Cu", "Cu", "Cu", "Cu", "Cu", "Cu", "Cu", "Cu", "Cu", "Cu", "Cu", "Cu", "Cu", "Cu", "Cu", "Cu", "Cu", "Cu", "Cu", "Cu", "Cu", "Cu", "Cu", "Cu", "Cu", "Cu", "Cu", "Cu", "Cu", "Cu", "Cu", "Cu", "Cu", "Cu"], "cell": [[7.587539, -2.52918, 0.0], [2.52918, 7.587539, 0.0], [0.0, 0.0, 18.470154]], "positions": [[7.261656, 2.404228, 14.941692], [2.287667, 2.34322, 14.941692], [2.275986, 4.945088, 14.718425], [9.851844, 5.017777, 14.941692], [7.407034, -0.10159, 14.941692], [8.618643, 3.662441, 16.676034], [3.520868, 3.698556, 16.676034], [6.051698, 1.131611, 16.676034], [1.011396, 1.151319, 16.74681], [8.616992, 1.171027, 16.676034], [9.851674, 4.936952, 0.010568], [7.326209, -0.10142, 0.010568], [7.342481, 2.404058, 0.010568], [2.287837, 2.424045, 0.010568], [2.275986, 4.945088, 0.010568], [1.011396, 1.151319, 1.74448], [8.616992, 1.171027, 1.815255], [8.618643, 3.662441, 1.815255], [3.520868, 3.698556, 1.815255], [6.051698, 1.131611, 1.815255], [2.287667, 2.34322, 3.549598], [2.275986, 4.945088, 3.772865], [4.793484, 2.488598, 3.549598], [7.407034, -0.10159, 3.549598], [7.261656, 2.404228, 3.549598], [8.144241, 2.110033, 12.784675], [2.581862, 3.225805, 12.784675], [9.557648, 4.135192, 12.784675], [6.524449, 0.192605, 12.784675], [1.011396, 1.151319, 13.007942], [2.275986, 4.945088, 10.979556], [4.32593, 3.430202, 11.050332], [6.320052, 1.936674, 11.050332], [8.348638, 0.365964, 11.050332], [7.81358, 3.930795, 11.050332], [6.58921, 0.144246, 9.245645], [1.011396, 1.151319, 9.245645], [8.07948, 2.158392, 9.245645], [2.533503, 3.161043, 9.245645], [9.606008, 4.199954, 9.245645], [8.348638, 0.365964, 7.440958], [2.755221, 1.401616, 7.440958], [2.275986, 4.945088, 7.511734], [4.32593, 3.430202, 7.440958], [6.320052, 1.936674, 7.440958], [2.581862, 3.225805, 5.706615], [9.557648, 4.135192, 5.706615], [6.524449, 0.192605, 5.706615], [1.011396, 1.151319, 5.483348], [8.144241, 2.110033, 5.706615], [2.203297, -0.124952, 14.941692], [7.346026, 4.872399, 14.941692], [4.805165, -0.113271, 14.718425], [4.793484, 2.488598, 14.941692], [4.877854, 4.956769, 14.941692], [3.560284, 1.133261, 16.676034], [6.050047, -1.359803, 16.676034], [3.522518, 6.18997, 16.676034], [6.069755, 3.680498, 16.74681], [6.087813, 6.229386, 16.676034], [4.793315, 2.407773, 0.010568], [4.797029, 4.956939, 0.010568], [2.284122, -0.125121, 0.010568], [7.346196, 4.953224, 0.010568], [4.805165, -0.113271, 0.010568], [6.069755, 3.680498, 1.74448], [6.087813, 6.229386, 1.815255], [3.560284, 1.133261, 1.815255], [6.050047, -1.359803, 1.815255], [3.522518, 6.18997, 1.815255], [7.346026, 4.872399, 3.549598], [4.805165, -0.113271, 3.772865], [9.851844, 5.017777, 3.549598], [4.877854, 4.956769, 3.549598], [2.203297, -0.124952, 3.549598], [3.085882, -0.419147, 12.784675], [7.640221, 5.754985, 12.784675], [4.499289, 1.606012, 12.784675], [3.995269, 5.250964, 12.784675], [6.069755, 3.680498, 13.007942], [4.805165, -0.113271, 10.979556], [6.85511, -1.628157, 11.050332], [3.790872, 6.995033, 11.050332], [5.819459, 5.424323, 11.050332], [2.755221, 1.401616, 11.050332], [4.060031, 5.202605, 9.245645], [6.069755, 3.680498, 9.245645], [3.021121, -0.370788, 9.245645], [7.591862, 5.690223, 9.245645], [4.547649, 1.670774, 9.245645], [5.819459, 5.424323, 7.440958], [7.81358, 3.930795, 7.440958], [4.805165, -0.113271, 7.511734], [6.85511, -1.628157, 7.440958], [3.790872, 6.995033, 7.440958], [7.640221, 5.754985, 5.706615], [4.499289, 1.606012, 5.706615], [3.995269, 5.250964, 5.706615], [6.069755, 3.680498, 5.483348], [3.085882, -0.419147, 5.706615]]}, "relaxed_by_dft_angstrom": {"symbols": ["Cu", "Cu", "Cu", "Cu", "Cu", "Cu", "Cu", "Cu", "Cu", "Cu", "Cu", "Cu", "Cu", "Cu", "Cu", "Cu", "Cu", "Cu", "Cu", "Cu", "Cu", "Cu", "Cu", "Cu", "Cu", "Cu", "Cu", "Cu", "Cu", "Cu", "Cu", "Cu", "Cu", "Cu", "Cu", "Cu", "Cu", "Cu", "Cu", "Cu", "Cu", "Cu", "Cu", "Cu", "Cu", "Cu", "Cu", "Cu", "Cu", "Cu", "Cu", "Cu", "Cu", "Cu", "Cu", "Cu", "Cu", "Cu", "Cu", "Cu", "Cu", "Cu", "Cu", "Cu", "Cu", "Cu", "Cu", "Cu", "Cu", "Cu", "Cu", "Cu", "Cu", "Cu", "Cu", "Cu", "Cu", "Cu", "Cu", "Cu", "Cu", "Cu", "Cu", "Cu", "Cu", "Cu", "Cu", "Cu", "Cu", "Cu", "Cu", "Cu", "Cu", "Cu", "Cu", "Cu", "Cu", "Cu", "Cu", "Cu"], "cell": [[7.587539, -2.52918, 0.0], [2.52918, 7.587539, 0.0], [0.0, 0.0, 18.470154]], "positions": [[7.261656, 2.404228, 14.941692], [2.287667, 2.34322, 14.941692], [2.275986, 4.945088, 14.718425], [9.851844, 5.017777, 14.941692], [7.407034, -0.10159, 14.941692], [8.618643, 3.662441, 16.676035], [3.520868, 3.698556, 16.676035], [6.051698, 1.131611, 16.676035], [1.011396, 1.151319, 16.74681], [8.616992, 1.171027, 16.676035], [9.851674, 4.936952, 0.010568], [7.326209, -0.10142, 0.010568], [7.342481, 2.404058, 0.010568], [2.287836, 2.424045, 0.010568], [2.275986, 4.945088, 0.010568], [1.011396, 1.151319, 1.744479], [8.616992, 1.171027, 1.815255], [8.618643, 3.662441, 1.815255], [3.520868, 3.698556, 1.815255], [6.051698, 1.131611, 1.815255], [2.287667, 2.34322, 3.549598], [2.275986, 4.945088, 3.772865], [4.793484, 2.488598, 3.549598], [7.407034, -0.10159, 3.549598], [7.261656, 2.404228, 3.549598], [8.144241, 2.110032, 12.784675], [2.581862, 3.225805, 12.784675], [9.557649, 4.135192, 12.784675], [6.524449, 0.192605, 12.784675], [1.011396, 1.151319, 13.007942], [2.275986, 4.945088, 10.979556], [4.32593, 3.430202, 11.050332], [6.320052, 1.936674, 11.050332], [8.348638, 0.365964, 11.050332], [7.81358, 3.930795, 11.050332], [6.58921, 0.144246, 9.245645], [1.011396, 1.151319, 9.245645], [8.07948, 2.158392, 9.245645], [2.533503, 3.161043, 9.245645], [9.606008, 4.199954, 9.245645], [8.348638, 0.365964, 7.440958], [2.755221, 1.401616, 7.440958], [2.275986, 4.945088, 7.511733], [4.32593, 3.430202, 7.440958], [6.320052, 1.936674, 7.440958], [2.581862, 3.225805, 5.706615], [9.557649, 4.135192, 5.706615], [6.524449, 0.192605, 5.706615], [1.011396, 1.151319, 5.483348], [8.144241, 2.110032, 5.706615], [2.203297, -0.124952, 14.941692], [7.346026, 4.872399, 14.941692], [4.805165, -0.113271, 14.718425], [4.793484, 2.488598, 14.941692], [4.877854, 4.956769, 14.941692], [3.560283, 1.133261, 16.676035], [6.050047, -1.359803, 16.676035], [3.522518, 6.18997, 16.676035], [6.069755, 3.680498, 16.74681], [6.087813, 6.229386, 16.676035], [4.793315, 2.407773, 0.010568], [4.797029, 4.956939, 0.010568], [2.284122, -0.125122, 0.010568], [7.346196, 4.953224, 0.010568], [4.805165, -0.113271, 0.010568], [6.069755, 3.680498, 1.744479], [6.087813, 6.229386, 1.815255], [3.560283, 1.133261, 1.815255], [6.050047, -1.359803, 1.815255], [3.522518, 6.18997, 1.815255], [7.346026, 4.872399, 3.549598], [4.805165, -0.113271, 3.772865], [9.851844, 5.017777, 3.549598], [4.877854, 4.956769, 3.549598], [2.203297, -0.124952, 3.549598], [3.085882, -0.419147, 12.784675], [7.640221, 5.754985, 12.784675], [4.499289, 1.606012, 12.784675], [3.995269, 5.250964, 12.784675], [6.069755, 3.680498, 13.007942], [4.805165, -0.113271, 10.979556], [6.85511, -1.628158, 11.050332], [3.790872, 6.995033, 11.050332], [5.819459, 5.424323, 11.050332], [2.755221, 1.401616, 11.050332], [4.060031, 5.202605, 9.245645], [6.069755, 3.680498, 9.245645], [3.02112, -0.370788, 9.245645], [7.591862, 5.690223, 9.245645], [4.547648, 1.670774, 9.245645], [5.819459, 5.424323, 7.440958], [7.81358, 3.930795, 7.440958], [4.805165, -0.113271, 7.511733], [6.85511, -1.628158, 7.440958], [3.790872, 6.995033, 7.440958], [7.640221, 5.754985, 5.706615], [4.499289, 1.606012, 5.706615], [3.995269, 5.250964, 5.706615], [6.069755, 3.680498, 5.483348], [3.085882, -0.419147, 5.706615]]}}, {"cell": "Σ5(100) twist boundary with one O", "site": "interstitial, with like sites only 2.39 Å apart, 6 neighbours at 2.01–2.10 Å and the next at 2.58", "energy_from_the_grain_eV": -0.906, "k_mesh": [4, 4, 2], "energy_eV": -663683.3435985406, "stress_GPa": [[0.9549, -0.0571, -0.1857], [-0.0571, 0.815, 0.0513], [-0.1857, 0.0513, -0.6194]], "total_site_moment_bohr_magnetons": 0.0, "start_made_by": "relaxation in the learned potential PET-OMat", "start_angstrom": {"symbols": ["Cu", "Cu", "Cu", "Cu", "Cu", "Cu", "Cu", "Cu", "Cu", "Cu", "Cu", "Cu", "Cu", "Cu", "Cu", "Cu", "Cu", "Cu", "Cu", "Cu", "Cu", "Cu", "Cu", "Cu", "Cu", "Cu", "Cu", "Cu", "Cu", "Cu", "Cu", "Cu", "Cu", "Cu", "Cu", "Cu", "Cu", "Cu", "Cu", "Cu", "Cu", "Cu", "Cu", "Cu", "Cu", "Cu", "Cu", "Cu", "Cu", "Cu", "Cu", "Cu", "Cu", "Cu", "Cu", "Cu", "Cu", "Cu", "Cu", "Cu", "Cu", "Cu", "Cu", "Cu", "Cu", "Cu", "Cu", "Cu", "Cu", "Cu", "Cu", "Cu", "Cu", "Cu", "Cu", "Cu", "Cu", "Cu", "Cu", "Cu", "Cu", "Cu", "Cu", "Cu", "Cu", "Cu", "Cu", "Cu", "Cu", "Cu", "Cu", "Cu", "Cu", "Cu", "Cu", "Cu", "Cu", "Cu", "Cu", "Cu", "O"], "cell": [[7.587539, -2.52918, 0.0], [2.52918, 7.587539, 0.0], [0.0, 0.0, 18.470154]], "positions": [[7.199466, 2.405811, 14.931579], [2.205497, 2.363146, 14.961878], [2.248241, 4.960905, 14.731856], [9.770686, 5.042008, 14.933884], [7.346571, -0.095619, 14.970144], [8.55435, 3.672868, 16.665007], [3.450387, 3.709183, 16.685137], [5.983301, 1.149098, 16.677084], [0.945303, 1.155306, 16.748278], [8.549398, 1.188147, 16.684505], [9.781428, 4.946732, 0.001333], [7.258876, -0.087696, 0.008461], [7.275902, 2.424207, -0.001333], [2.214021, 2.430383, 0.010026], [2.210326, 4.96316, 0.005654], [0.937626, 1.141443, 1.746082], [8.548677, 1.202412, 1.792526], [8.550165, 3.686472, 1.809715], [3.456991, 3.705651, 1.798019], [5.964524, 1.175538, 1.778922], [2.242785, 2.345974, 3.488987], [2.280928, 5.039707, 3.740369], [4.719326, 2.477753, 3.561489], [7.21377, -0.08833, 3.420111], [7.197783, 2.47253, 3.539236], [8.199491, 2.104765, 12.815359], [2.666326, 3.218209, 12.827505], [9.637765, 4.12436, 12.784242], [6.583083, 0.188169, 12.788128], [1.040284, 1.159675, 13.01932], [2.338046, 4.929453, 11.009437], [4.389757, 3.4258, 11.070795], [6.388956, 1.934588, 11.071642], [8.41959, 0.363224, 11.08073], [7.874835, 3.924482, 11.083824], [6.650928, 0.137267, 9.283405], [1.085226, 1.145759, 9.277698], [8.147838, 2.159549, 9.280231], [2.610676, 3.156228, 9.278463], [9.670377, 4.182818, 9.281208], [8.420242, 0.375933, 7.531493], [2.838432, 1.412834, 7.470074], [2.346618, 4.925848, 7.534056], [4.402066, 3.443104, 7.469886], [6.386191, 1.923645, 7.483777], [2.786999, 3.283938, 5.673963], [9.626149, 4.109119, 5.750871], [6.542932, 0.145627, 5.752322], [1.087843, 0.935629, 5.617631], [8.16412, 2.186387, 5.740182], [2.140688, -0.12308, 14.928284], [7.267468, 4.892302, 14.961842], [4.778589, -0.097938, 14.733755], [4.711503, 2.507885, 14.937285], [4.81584, 4.957992, 14.968157], [3.490432, 1.144757, 16.666876], [5.983579, -1.346102, 16.687527], [3.45445, 6.207794, 16.671134], [6.004179, 3.685399, 16.744705], [6.019702, 6.246432, 16.67574], [4.71733, 2.421968, -0.001835], [4.726961, 4.969283, -0.001065], [2.213149, -0.1137, 0.0015], [7.27659, 4.964896, -0.001821], [4.725178, -0.094499, 0.000981], [6.001158, 3.69582, 1.727661], [6.006037, 6.236246, 1.798502], [3.479896, 1.132623, 1.815071], [5.962994, -1.350654, 1.780705], [3.460018, 6.208792, 1.803726], [7.258627, 4.927125, 3.535231], [4.734791, -0.099097, 3.766261], [9.757222, 5.033416, 3.569752], [4.809711, 4.921242, 3.528432], [2.144273, -0.172133, 3.585533], [3.143379, -0.421447, 12.813415], [7.722702, 5.745637, 12.825004], [4.58156, 1.594717, 12.786329], [4.053304, 5.253579, 12.78831], [6.096357, 3.687685, 13.022755], [4.86837, -0.126914, 11.005692], [6.919417, -1.635067, 11.069048], [3.862209, 6.994689, 11.064932], [5.890273, 5.420214, 11.08606], [2.82005, 1.399063, 11.085259], [4.130686, 5.197773, 9.28263], [6.134076, 3.675401, 9.277187], [3.102144, -0.373457, 9.280076], [7.656999, 5.675231, 9.281187], [4.615694, 1.664898, 9.276525], [5.898599, 5.423862, 7.477898], [7.869392, 3.919308, 7.471041], [4.879906, -0.132616, 7.539754], [6.913911, -1.646908, 7.497406], [3.875913, 6.973962, 7.513567], [7.712617, 5.710088, 5.710373], [4.604927, 1.600908, 5.746256], [4.091839, 5.322347, 5.725277], [6.080842, 3.701035, 5.494693], [3.190429, -0.421012, 5.725472], [8.470933, 0.277198, 4.935322]]}, "relaxed_by_dft_angstrom": {"symbols": ["Cu", "Cu", "Cu", "Cu", "Cu", "Cu", "Cu", "Cu", "Cu", "Cu", "Cu", "Cu", "Cu", "Cu", "Cu", "Cu", "Cu", "Cu", "Cu", "Cu", "Cu", "Cu", "Cu", "Cu", "Cu", "Cu", "Cu", "Cu", "Cu", "Cu", "Cu", "Cu", "Cu", "Cu", "Cu", "Cu", "Cu", "Cu", "Cu", "Cu", "Cu", "Cu", "Cu", "Cu", "Cu", "Cu", "Cu", "Cu", "Cu", "Cu", "Cu", "Cu", "Cu", "Cu", "Cu", "Cu", "Cu", "Cu", "Cu", "Cu", "Cu", "Cu", "Cu", "Cu", "Cu", "Cu", "Cu", "Cu", "Cu", "Cu", "Cu", "Cu", "Cu", "Cu", "Cu", "Cu", "Cu", "Cu", "Cu", "Cu", "Cu", "Cu", "Cu", "Cu", "Cu", "Cu", "Cu", "Cu", "Cu", "Cu", "Cu", "Cu", "Cu", "Cu", "Cu", "Cu", "Cu", "Cu", "Cu", "Cu", "O"], "cell": [[7.587539, -2.52918, 0.0], [2.52918, 7.587539, 0.0], [0.0, 0.0, 18.470154]], "positions": [[7.204966, 2.404415, 14.935276], [2.208179, 2.363264, 14.961965], [2.246266, 4.95843, 14.73305], [9.774551, 5.039683, 14.935324], [7.346267, -0.096671, 14.969362], [8.553512, 3.67066, 16.664909], [3.453772, 3.708994, 16.685004], [5.983579, 1.149284, 16.677227], [0.946919, 1.155309, 16.749845], [8.551222, 1.182918, 16.685826], [9.780468, 4.947306, -0.000657], [7.259661, -0.086604, 0.008933], [7.276636, 2.420473, -0.002225], [2.21828, 2.42701, 0.008694], [2.211211, 4.961534, 0.000923], [0.940682, 1.14072, 1.742781], [8.551036, 1.199554, 1.788662], [8.551832, 3.684511, 1.807224], [3.454807, 3.706198, 1.799693], [5.96455, 1.17404, 1.781291], [2.239881, 2.341743, 3.493334], [2.28658, 5.047658, 3.734286], [4.714989, 2.475298, 3.561706], [7.221699, -0.090235, 3.420808], [7.191726, 2.479848, 3.525849], [8.194956, 2.106, 12.814234], [2.66279, 3.217533, 12.826009], [9.63492, 4.125713, 12.784609], [6.581658, 0.187329, 12.788539], [1.040924, 1.160124, 13.017974], [2.337464, 4.929637, 11.007902], [4.38746, 3.428255, 11.071338], [6.385316, 1.933036, 11.070468], [8.419881, 0.363666, 11.084682], [7.875248, 3.920475, 11.084118], [6.653351, 0.13888, 9.282205], [1.083556, 1.148296, 9.279528], [8.146418, 2.155795, 9.280276], [2.610593, 3.155342, 9.279172], [9.666554, 4.183081, 9.282579], [8.421876, 0.37338, 7.52508], [2.841481, 1.409173, 7.47511], [2.346282, 4.928947, 7.538373], [4.401711, 3.446075, 7.472326], [6.386177, 1.924477, 7.483135], [2.784308, 3.282311, 5.68147], [9.630547, 4.115229, 5.750574], [6.537923, 0.138426, 5.754333], [1.08964, 0.949969, 5.620482], [8.161714, 2.196671, 5.732533], [2.146631, -0.123053, 14.930482], [7.271101, 4.892489, 14.961661], [4.776167, -0.099497, 14.732783], [4.714747, 2.504589, 14.938069], [4.816475, 4.957414, 14.966936], [3.490571, 1.143182, 16.666756], [5.986531, -1.34529, 16.688075], [3.454498, 6.209575, 16.669366], [6.005332, 3.68354, 16.746094], [6.021563, 6.242412, 16.676039], [4.715684, 2.419627, -0.001924], [4.728398, 4.969347, -0.004886], [2.213707, -0.117157, -0.000419], [7.279603, 4.963762, -0.004012], [4.725474, -0.095357, 6.9e-05], [5.998624, 3.695999, 1.719577], [6.008274, 6.23236, 1.796046], [3.479554, 1.127667, 1.817085], [5.965064, -1.351344, 1.780786], [3.462602, 6.207001, 1.798088], [7.2626, 4.925881, 3.534662], [4.734438, -0.102729, 3.763927], [9.763305, 5.031021, 3.566946], [4.814971, 4.916092, 3.530612], [2.14449, -0.178668, 3.584667], [3.138617, -0.418361, 12.810436], [7.717533, 5.746086, 12.823172], [4.579511, 1.596525, 12.784623], [4.051788, 5.254262, 12.789526], [6.09828, 3.687293, 13.023046], [4.868738, -0.125471, 11.002006], [6.916142, -1.634032, 11.068447], [3.856902, 6.99436, 11.063527], [5.890239, 5.421741, 11.086523], [2.820476, 1.397017, 11.083183], [4.130871, 5.201038, 9.284374], [6.133015, 3.675677, 9.27949], [3.101067, -0.375095, 9.281496], [7.657475, 5.671478, 9.283354], [4.614553, 1.667459, 9.277497], [5.897085, 5.425831, 7.4814], [7.868875, 3.918042, 7.471798], [4.879335, -0.132886, 7.546136], [6.911693, -1.649001, 7.499876], [3.873957, 6.977979, 7.515002], [7.703332, 5.708784, 5.713478], [4.605205, 1.601498, 5.74886], [4.091264, 5.324022, 5.724378], [6.077723, 3.702844, 5.496444], [3.188229, -0.416476, 5.727953], [8.469665, 0.307503, 4.950949]]}}, {"cell": "Σ5(100) twist boundary with one O", "site": "interstitial, with like sites only 2.39 Å apart, 6 neighbours at 1.99–2.12 Å and the next at 2.64", "energy_from_the_grain_eV": -0.875, "k_mesh": [4, 4, 2], "energy_eV": -663683.3090657355, "stress_GPa": [[0.4584, 0.0184, 0.046], [0.0184, 0.4103, -0.0359], [0.046, -0.0359, -0.709]], "total_site_moment_bohr_magnetons": 0.0, "start_made_by": "relaxation in the learned potential PET-OMat", "start_angstrom": {"symbols": ["Cu", "Cu", "Cu", "Cu", "Cu", "Cu", "Cu", "Cu", "Cu", "Cu", "Cu", "Cu", "Cu", "Cu", "Cu", "Cu", "Cu", "Cu", "Cu", "Cu", "Cu", "Cu", "Cu", "Cu", "Cu", "Cu", "Cu", "Cu", "Cu", "Cu", "Cu", "Cu", "Cu", "Cu", "Cu", "Cu", "Cu", "Cu", "Cu", "Cu", "Cu", "Cu", "Cu", "Cu", "Cu", "Cu", "Cu", "Cu", "Cu", "Cu", "Cu", "Cu", "Cu", "Cu", "Cu", "Cu", "Cu", "Cu", "Cu", "Cu", "Cu", "Cu", "Cu", "Cu", "Cu", "Cu", "Cu", "Cu", "Cu", "Cu", "Cu", "Cu", "Cu", "Cu", "Cu", "Cu", "Cu", "Cu", "Cu", "Cu", "Cu", "Cu", "Cu", "Cu", "Cu", "Cu", "Cu", "Cu", "Cu", "Cu", "Cu", "Cu", "Cu", "Cu", "Cu", "Cu", "Cu", "Cu", "Cu", "Cu", "O"], "cell": [[7.587539, -2.52918, 0.0], [2.52918, 7.587539, 0.0], [0.0, 0.0, 18.470154]], "positions": [[7.3101, 2.50789, 14.982991], [2.811574, 1.303563, 14.433297], [2.251923, 5.047582, 14.743711], [9.419851, 5.932607, 14.572958], [8.334412, 0.355186, 14.507906], [8.635487, 3.779245, 16.678836], [3.545278, 3.698931, 16.757788], [6.09783, 1.130583, 16.694729], [0.863518, 1.019066, 16.641825], [8.567435, 1.309175, 16.801333], [9.829409, 4.966819, 0.049719], [7.322169, -0.09509, 0.041553], [7.3259, 2.443811, 0.069993], [2.263304, 2.426258, 0.114458], [2.260998, 4.971734, 0.089369], [0.983212, 1.159488, 1.800047], [8.592804, 1.192259, 1.860994], [8.606137, 3.692488, 1.86856], [3.507568, 3.721431, 1.866659], [6.038088, 1.148388, 1.864345], [2.26417, 2.362044, 3.580915], [2.270864, 4.958837, 3.812605], [4.77058, 2.508229, 3.598412], [7.392235, -0.080387, 3.59077], [7.249586, 2.425276, 3.591344], [8.149706, 2.150086, 12.78722], [2.596953, 3.199724, 12.839892], [9.575503, 4.164588, 12.841965], [6.578618, 0.174592, 12.859557], [1.015182, 1.12945, 12.760167], [2.290821, 4.939676, 11.008261], [4.339531, 3.422625, 11.065662], [6.34402, 1.921936, 11.063222], [8.365669, 0.387111, 11.039713], [7.836616, 3.922194, 11.064913], [6.605209, 0.139059, 9.257257], [1.034809, 1.142601, 9.274699], [8.099045, 2.155435, 9.260183], [2.556367, 3.156174, 9.264357], [9.622348, 4.183358, 9.255165], [8.370734, 0.356644, 7.467922], [2.773434, 1.393186, 7.46639], [2.292709, 4.932052, 7.532437], [4.346546, 3.418533, 7.466137], [6.340597, 1.93064, 7.465063], [2.608176, 3.216833, 5.733495], [9.58302, 4.124839, 5.743922], [6.538606, 0.181237, 5.749091], [1.022697, 1.154255, 5.521465], [8.16085, 2.094418, 5.730536], [1.267771, -0.569893, 14.555875], [7.242861, 4.934458, 14.977093], [4.856366, -0.113991, 14.765785], [4.909959, 2.453977, 14.962516], [4.819562, 4.875578, 14.98587], [3.6248, 1.123448, 16.763787], [5.96254, -1.328943, 16.759646], [3.498926, 6.147992, 16.764351], [6.068343, 3.698806, 16.796678], [5.999107, 6.274011, 16.671506], [4.790407, 2.423259, 0.075315], [4.791069, 4.969193, 0.065934], [2.246243, -0.093085, 0.036663], [7.314671, 4.975695, 0.068365], [4.778383, -0.093144, 0.064989], [6.055506, 3.695962, 1.798861], [6.061469, 6.252241, 1.858428], [3.544352, 1.144493, 1.867043], [6.028084, -1.336416, 1.856884], [3.505982, 6.216665, 1.86511], [7.319557, 4.896141, 3.586177], [4.798091, -0.099939, 3.810058], [9.82267, 5.044791, 3.601785], [4.863073, 4.974653, 3.58555], [2.18389, -0.108155, 3.600667], [3.091022, -0.463362, 12.850714], [7.635626, 5.737405, 12.781164], [4.579487, 1.600719, 12.76518], [4.006307, 5.205036, 12.786163], [6.078571, 3.694501, 13.016553], [4.833215, -0.127958, 11.007988], [6.844499, -1.641063, 11.024729], [3.814586, 6.951372, 11.032832], [5.838158, 5.418953, 11.064388], [2.804548, 1.389395, 11.046367], [4.078913, 5.185669, 9.257986], [6.089062, 3.671005, 9.266336], [3.048455, -0.382765, 9.263497], [7.603727, 5.677301, 9.255363], [4.572055, 1.660718, 9.264519], [5.838761, 5.413451, 7.462486], [7.830025, 3.919717, 7.4581], [4.821327, -0.123201, 7.535977], [6.877522, -1.638012, 7.472091], [3.813671, 6.988863, 7.47048], [7.668594, 5.74758, 5.737042], [4.521839, 1.594816, 5.742801], [4.01073, 5.242429, 5.74598], [6.080025, 3.680919, 5.514284], [3.104238, -0.431663, 5.734652], [2.127939, 2.405561, 15.928235]]}, "relaxed_by_dft_angstrom": {"symbols": ["Cu", "Cu", "Cu", "Cu", "Cu", "Cu", "Cu", "Cu", "Cu", "Cu", "Cu", "Cu", "Cu", "Cu", "Cu", "Cu", "Cu", "Cu", "Cu", "Cu", "Cu", "Cu", "Cu", "Cu", "Cu", "Cu", "Cu", "Cu", "Cu", "Cu", "Cu", "Cu", "Cu", "Cu", "Cu", "Cu", "Cu", "Cu", "Cu", "Cu", "Cu", "Cu", "Cu", "Cu", "Cu", "Cu", "Cu", "Cu", "Cu", "Cu", "Cu", "Cu", "Cu", "Cu", "Cu", "Cu", "Cu", "Cu", "Cu", "Cu", "Cu", "Cu", "Cu", "Cu", "Cu", "Cu", "Cu", "Cu", "Cu", "Cu", "Cu", "Cu", "Cu", "Cu", "Cu", "Cu", "Cu", "Cu", "Cu", "Cu", "Cu", "Cu", "Cu", "Cu", "Cu", "Cu", "Cu", "Cu", "Cu", "Cu", "Cu", "Cu", "Cu", "Cu", "Cu", "Cu", "Cu", "Cu", "Cu", "Cu", "O"], "cell": [[7.587539, -2.52918, 0.0], [2.52918, 7.587539, 0.0], [0.0, 0.0, 18.470154]], "positions": [[7.313188, 2.502761, 14.98678], [2.809059, 1.314262, 14.428308], [2.255872, 5.054276, 14.742856], [9.419776, 5.936874, 14.565749], [8.350398, 0.352184, 14.50399], [8.6314, 3.773554, 16.692485], [3.548351, 3.70185, 16.755009], [6.08926, 1.134516, 16.705912], [0.862365, 1.026408, 16.64408], [8.562271, 1.307541, 16.803054], [9.828941, 4.969964, 0.053022], [7.318015, -0.09368, 0.048716], [7.328892, 2.442912, 0.074232], [2.259105, 2.421551, 0.112473], [2.261978, 4.970455, 0.090416], [0.98284, 1.159507, 1.805445], [8.595002, 1.187794, 1.863189], [8.604861, 3.695749, 1.868953], [3.507722, 3.715594, 1.864834], [6.03931, 1.151593, 1.865363], [2.266662, 2.359509, 3.58694], [2.269045, 4.958682, 3.809777], [4.774284, 2.5028, 3.595669], [7.391299, -0.078954, 3.593265], [7.253954, 2.427752, 3.588184], [8.156505, 2.151532, 12.790362], [2.593717, 3.197928, 12.822686], [9.579436, 4.165766, 12.830047], [6.584821, 0.172833, 12.853786], [1.017187, 1.130823, 12.755266], [2.291875, 4.9394, 11.00057], [4.34084, 3.422167, 11.062475], [6.344694, 1.922923, 11.061523], [8.365801, 0.389237, 11.03734], [7.833088, 3.922519, 11.062183], [6.605561, 0.142146, 9.257306], [1.033703, 1.14362, 9.277069], [8.097823, 2.156164, 9.258468], [2.558883, 3.154242, 9.263103], [9.618935, 4.184926, 9.254436], [8.3706, 0.357925, 7.468643], [2.77371, 1.392432, 7.467608], [2.292, 4.932638, 7.534137], [4.343983, 3.420719, 7.464107], [6.338332, 1.930167, 7.465313], [2.603869, 3.218621, 5.736193], [9.58458, 4.125862, 5.746991], [6.536541, 0.182448, 5.748645], [1.02178, 1.1542, 5.521168], [8.15742, 2.095352, 5.729159], [1.264654, -0.568013, 14.549851], [7.249626, 4.930002, 14.981078], [4.850736, -0.114991, 14.760172], [4.917483, 2.454822, 14.965489], [4.828974, 4.881106, 14.986147], [3.621357, 1.115248, 16.758056], [5.962093, -1.328443, 16.755923], [3.497554, 6.150518, 16.759742], [6.072489, 3.696082, 16.803182], [6.007821, 6.261486, 16.688123], [4.784267, 2.419441, 0.074124], [4.786723, 4.96682, 0.065862], [2.24297, -0.099499, 0.041219], [7.317246, 4.978955, 0.072214], [4.775985, -0.093841, 0.068489], [6.054526, 3.694921, 1.795624], [6.056804, 6.246615, 1.859813], [3.539114, 1.1412, 1.868137], [6.027138, -1.332619, 1.861997], [3.503597, 6.215982, 1.867363], [7.316096, 4.898589, 3.585711], [4.795457, -0.098264, 3.807754], [9.821269, 5.044222, 3.604509], [4.857925, 4.968659, 3.584832], [2.184405, -0.112871, 3.601897], [3.087762, -0.455815, 12.84047], [7.63457, 5.738796, 12.783165], [4.580448, 1.599456, 12.767221], [4.005088, 5.205122, 12.787804], [6.079199, 3.692134, 13.011005], [4.836433, -0.128781, 11.00462], [6.843893, -1.640288, 11.024888], [3.812535, 6.950237, 11.030396], [5.837828, 5.41886, 11.061512], [2.80757, 1.38742, 11.044218], [4.080144, 5.186031, 9.255063], [6.087351, 3.671194, 9.261573], [3.048273, -0.385213, 9.264779], [7.604401, 5.676362, 9.254173], [4.572212, 1.660493, 9.262872], [5.839557, 5.415479, 7.459744], [7.830623, 3.919009, 7.456557], [4.82123, -0.123135, 7.537823], [6.875782, -1.635458, 7.472066], [3.811857, 6.988794, 7.474789], [7.667055, 5.746249, 5.736504], [4.520136, 1.598727, 5.742258], [4.011374, 5.245355, 5.745082], [6.079101, 3.680317, 5.515441], [3.103202, -0.426843, 5.736358], [2.145316, 2.409172, 15.949681]]}}, {"cell": "Σ5(100) twist boundary with one O", "site": "interstitial, with like sites only 2.40 Å apart, 5 neighbours at 1.98–2.06 Å and the next at 2.51", "energy_from_the_grain_eV": -0.808, "k_mesh": [4, 4, 2], "energy_eV": -663683.2500768238, "stress_GPa": [[0.6282, 0.0777, -0.0937], [0.0777, 0.435, -0.0053], [-0.0937, -0.0053, -0.4838]], "total_site_moment_bohr_magnetons": 0.0, "start_made_by": "relaxation in the learned potential PET-OMat", "start_angstrom": {"symbols": ["Cu", "Cu", "Cu", "Cu", "Cu", "Cu", "Cu", "Cu", "Cu", "Cu", "Cu", "Cu", "Cu", "Cu", "Cu", "Cu", "Cu", "Cu", "Cu", "Cu", "Cu", "Cu", "Cu", "Cu", "Cu", "Cu", "Cu", "Cu", "Cu", "Cu", "Cu", "Cu", "Cu", "Cu", "Cu", "Cu", "Cu", "Cu", "Cu", "Cu", "Cu", "Cu", "Cu", "Cu", "Cu", "Cu", "Cu", "Cu", "Cu", "Cu", "Cu", "Cu", "Cu", "Cu", "Cu", "Cu", "Cu", "Cu", "Cu", "Cu", "Cu", "Cu", "Cu", "Cu", "Cu", "Cu", "Cu", "Cu", "Cu", "Cu", "Cu", "Cu", "Cu", "Cu", "Cu", "Cu", "Cu", "Cu", "Cu", "Cu", "Cu", "Cu", "Cu", "Cu", "Cu", "Cu", "Cu", "Cu", "Cu", "Cu", "Cu", "Cu", "Cu", "Cu", "Cu", "Cu", "Cu", "Cu", "Cu", "Cu", "O"], "cell": [[7.587539, -2.52918, 0.0], [2.52918, 7.587539, 0.0], [0.0, 0.0, 18.470154]], "positions": [[7.337791, 2.395347, 14.957065], [2.299747, 2.357203, 14.942261], [2.310192, 4.92119, 14.709339], [9.903609, 4.956075, 14.947055], [7.421719, -0.140215, 14.880704], [8.649193, 3.639429, 16.676058], [3.554977, 3.67711, 16.66405], [6.10885, 1.125848, 16.69913], [1.042288, 1.127635, 16.721103], [8.646573, 1.135189, 16.670283], [9.887061, 4.911224, 0.012673], [7.363357, -0.126744, 0.007118], [7.376405, 2.385208, 0.008114], [2.314521, 2.406901, 0.007818], [2.307496, 4.921207, -0.002758], [1.039698, 1.136088, 1.737725], [8.648137, 1.149752, 1.808436], [8.647074, 3.639191, 1.802001], [3.546463, 3.679591, 1.810223], [6.081188, 1.107983, 1.797279], [2.324944, 2.318508, 3.543399], [2.286324, 4.926808, 3.760414], [4.829728, 2.466726, 3.524056], [7.431977, -0.121453, 3.535824], [7.284545, 2.383249, 3.525674], [8.17434, 2.211792, 12.742055], [2.448517, 3.242218, 12.735837], [9.645845, 4.103616, 12.74347], [6.150371, 0.955217, 13.181496], [1.014483, 1.128297, 12.956836], [2.245607, 4.95917, 10.924889], [4.219696, 3.45687, 10.926086], [6.337125, 1.947747, 10.939356], [8.261422, 0.379888, 11.052775], [7.820617, 4.011212, 11.04583], [6.539715, 0.134856, 9.239805], [0.98443, 1.145316, 9.193832], [8.048609, 2.164642, 9.212742], [2.484518, 3.162139, 9.187951], [9.585224, 4.202704, 9.19866], [8.310634, 0.361689, 7.412247], [2.732187, 1.395325, 7.411165], [2.242546, 4.94982, 7.478629], [4.30315, 3.424458, 7.411628], [6.290558, 1.930662, 7.413907], [2.545966, 3.226014, 5.695004], [9.531547, 4.135762, 5.675258], [6.502504, 0.19787, 5.669439], [0.999692, 1.139401, 5.460276], [8.120185, 2.112594, 5.691925], [2.242261, -0.144546, 14.858633], [7.390327, 4.885606, 14.915793], [4.832947, -0.135771, 14.973915], [4.833957, 2.432456, 14.926228], [4.870659, 4.922246, 14.950338], [3.565641, 1.132189, 16.696558], [6.10387, -1.405577, 16.705442], [3.557905, 6.180003, 16.666714], [6.101784, 3.660729, 16.724377], [6.090789, 6.194795, 16.701827], [4.824163, 2.395002, 0.007011], [4.820438, 4.931771, 0.005695], [2.304903, -0.141738, 0.009584], [7.371647, 4.92515, 0.00508], [4.834108, -0.132885, -0.003869], [6.096516, 3.664036, 1.734625], [6.114373, 6.208134, 1.801218], [3.589659, 1.114259, 1.798574], [6.073805, -1.38079, 1.80132], [3.549077, 6.164152, 1.804761], [7.376752, 4.846892, 3.53503], [4.816168, -0.130505, 3.747576], [9.88109, 4.99587, 3.523301], [4.902404, 4.941436, 3.541899], [2.225158, -0.142183, 3.522272], [3.592162, -1.311141, 13.170053], [8.541456, 6.167251, 13.177018], [3.57944, 1.093523, 13.186843], [3.979547, 5.193797, 12.752914], [6.212077, 3.821515, 13.05797], [4.793115, -0.202486, 11.160734], [6.883906, -1.648927, 10.977796], [3.833464, 6.972969, 11.036531], [5.784804, 5.410448, 10.969385], [2.677676, 1.403314, 10.961817], [4.028306, 5.212746, 9.191346], [6.051094, 3.689719, 9.195389], [3.031144, -0.367029, 9.234645], [7.575038, 5.711707, 9.229057], [4.518623, 1.636184, 9.220834], [5.799967, 5.429895, 7.413142], [7.789493, 3.937654, 7.411119], [4.787515, -0.114399, 7.471092], [6.828562, -1.625536, 7.406216], [3.77406, 6.992238, 7.408921], [7.614605, 5.755434, 5.680835], [4.464477, 1.608151, 5.673121], [3.975296, 5.244029, 5.68322], [6.059867, 3.671707, 5.464159], [3.067731, -0.422848, 5.682519], [4.978341, 2.384271, 12.409004]]}, "relaxed_by_dft_angstrom": {"symbols": ["Cu", "Cu", "Cu", "Cu", "Cu", "Cu", "Cu", "Cu", "Cu", "Cu", "Cu", "Cu", "Cu", "Cu", "Cu", "Cu", "Cu", "Cu", "Cu", "Cu", "Cu", "Cu", "Cu", "Cu", "Cu", "Cu", "Cu", "Cu", "Cu", "Cu", "Cu", "Cu", "Cu", "Cu", "Cu", "Cu", "Cu", "Cu", "Cu", "Cu", "Cu", "Cu", "Cu", "Cu", "Cu", "Cu", "Cu", "Cu", "Cu", "Cu", "Cu", "Cu", "Cu", "Cu", "Cu", "Cu", "Cu", "Cu", "Cu", "Cu", "Cu", "Cu", "Cu", "Cu", "Cu", "Cu", "Cu", "Cu", "Cu", "Cu", "Cu", "Cu", "Cu", "Cu", "Cu", "Cu", "Cu", "Cu", "Cu", "Cu", "Cu", "Cu", "Cu", "Cu", "Cu", "Cu", "Cu", "Cu", "Cu", "Cu", "Cu", "Cu", "Cu", "Cu", "Cu", "Cu", "Cu", "Cu", "Cu", "Cu", "O"], "cell": [[7.587539, -2.52918, 0.0], [2.52918, 7.587539, 0.0], [0.0, 0.0, 18.470154]], "positions": [[7.340594, 2.398653, 14.95776], [2.292972, 2.354553, 14.939236], [2.313053, 4.919762, 14.715041], [9.905268, 4.955087, 14.947517], [7.411475, -0.142657, 14.894614], [8.650887, 3.638887, 16.677741], [3.553182, 3.679318, 16.661709], [6.106544, 1.131684, 16.700083], [1.040456, 1.127016, 16.727038], [8.64566, 1.135327, 16.673219], [9.884996, 4.910868, 0.014491], [7.362963, -0.123186, 0.006667], [7.37596, 2.385975, 0.008303], [2.313593, 2.408203, 0.009192], [2.307056, 4.919961, 0.000197], [1.039047, 1.13584, 1.735537], [8.646432, 1.148371, 1.807518], [8.644363, 3.638137, 1.802883], [3.547643, 3.680959, 1.811682], [6.078787, 1.110029, 1.795286], [2.323497, 2.322521, 3.543685], [2.28601, 4.928293, 3.758622], [4.829051, 2.466876, 3.523419], [7.428786, -0.123534, 3.532788], [7.28299, 2.381422, 3.527665], [8.180101, 2.20277, 12.738771], [2.448581, 3.23973, 12.731168], [9.637107, 4.102094, 12.741405], [6.147093, 0.965684, 13.199106], [1.013145, 1.128789, 12.958992], [2.249812, 4.958056, 10.918169], [4.22331, 3.448721, 10.93468], [6.341421, 1.944896, 10.944139], [8.26778, 0.380849, 11.040201], [7.825557, 4.003498, 11.031595], [6.538543, 0.136844, 9.23606], [0.981763, 1.144826, 9.185882], [8.049177, 2.166303, 9.210938], [2.488825, 3.157567, 9.188459], [9.588674, 4.206705, 9.195571], [8.313249, 0.365829, 7.411453], [2.734559, 1.391547, 7.408231], [2.243549, 4.949854, 7.481324], [4.301685, 3.422376, 7.413441], [6.290315, 1.930215, 7.410869], [2.545875, 3.225774, 5.696506], [9.535534, 4.137198, 5.67696], [6.506807, 0.19814, 5.669042], [1.002634, 1.140323, 5.461728], [8.122665, 2.115964, 5.691574], [2.249023, -0.138493, 14.868278], [7.386291, 4.886871, 14.92133], [4.828593, -0.131831, 14.981182], [4.831421, 2.439827, 14.923998], [4.874454, 4.933143, 14.951951], [3.563876, 1.137667, 16.696831], [6.103735, -1.406233, 16.706562], [3.557843, 6.181369, 16.671535], [6.098934, 3.661343, 16.727206], [6.091941, 6.19575, 16.705892], [4.8193, 2.397494, 0.00902], [4.819158, 4.933781, 0.007299], [2.305346, -0.142244, 0.00937], [7.372802, 4.924099, 0.004835], [4.834828, -0.132311, -0.005529], [6.095544, 3.663214, 1.73319], [6.114687, 6.207497, 1.797678], [3.587283, 1.11477, 1.798694], [6.075348, -1.380471, 1.800031], [3.548048, 6.166067, 1.805172], [7.375262, 4.848706, 3.5319], [4.817099, -0.129921, 3.747435], [9.87995, 4.993351, 3.523051], [4.901362, 4.943923, 3.542221], [2.225812, -0.139844, 3.519679], [3.597217, -1.315196, 13.17579], [8.545885, 6.173517, 13.185369], [3.579974, 1.090236, 13.180816], [3.977816, 5.19707, 12.752064], [6.214702, 3.817268, 13.050804], [4.790132, -0.210267, 11.15058], [6.886468, -1.646814, 10.981891], [3.826129, 6.973151, 11.029856], [5.785589, 5.40664, 10.973917], [2.667801, 1.401724, 10.957295], [4.032124, 5.20893, 9.193062], [6.050721, 3.687535, 9.19592], [3.029715, -0.370729, 9.233034], [7.578036, 5.711148, 9.224326], [4.518776, 1.634752, 9.219096], [5.802575, 5.429791, 7.411371], [7.792041, 3.938771, 7.411522], [4.787013, -0.113859, 7.46487], [6.829736, -1.62168, 7.40029], [3.776004, 6.988233, 7.406654], [7.615356, 5.753097, 5.677784], [4.465634, 1.609411, 5.670771], [3.975961, 5.239562, 5.6854], [6.059782, 3.671569, 5.468001], [3.067868, -0.424944, 5.678176], [4.975491, 2.373888, 12.420101]]}}, {"cell": "Σ5(100) twist boundary with one O", "site": "in place of one Cu, 1.2 Å from site 1, with like sites only 2.35 Å apart, 4 neighbours at 1.95–2.00 Å and the next at 2.48", "energy_from_the_grain_eV": -0.654, "k_mesh": [4, 4, 2], "energy_eV": -657051.8748605648, "stress_GPa": [[2.0375, -0.0101, 0.1362], [-0.0101, 1.9245, 0.5656], [0.1362, 0.5656, 0.6139]], "total_site_moment_bohr_magnetons": 0.0, "start_made_by": "relaxation in the learned potential PET-OMat", "start_angstrom": {"symbols": ["Cu", "Cu", "Cu", "Cu", "Cu", "Cu", "Cu", "Cu", "Cu", "Cu", "Cu", "Cu", "Cu", "Cu", "Cu", "Cu", "Cu", "Cu", "Cu", "Cu", "Cu", "Cu", "Cu", "Cu", "Cu", "Cu", "Cu", "Cu", "Cu", "Cu", "Cu", "Cu", "Cu", "Cu", "Cu", "Cu", "Cu", "Cu", "Cu", "Cu", "Cu", "Cu", "Cu", "Cu", "Cu", "Cu", "Cu", "Cu", "Cu", "Cu", "Cu", "Cu", "Cu", "O", "Cu", "Cu", "Cu", "Cu", "Cu", "Cu", "Cu", "Cu", "Cu", "Cu", "Cu", "Cu", "Cu", "Cu", "Cu", "Cu", "Cu", "Cu", "Cu", "Cu", "Cu", "Cu", "Cu", "Cu", "Cu", "Cu", "Cu", "Cu", "Cu", "Cu", "Cu", "Cu", "Cu", "Cu", "Cu", "Cu", "Cu", "Cu", "Cu", "Cu", "Cu", "Cu", "Cu", "Cu", "Cu", "Cu"], "cell": [[7.587539, -2.52918, 0.0], [2.52918, 7.587539, 0.0], [0.0, 0.0, 18.470154]], "positions": [[6.946863, 2.225216, 14.807373], [2.176108, 2.15222, 14.971971], [2.095904, 4.98162, 14.75718], [9.74375, 4.920563, 14.977095], [7.293682, -0.25659, 14.994167], [8.479333, 3.528637, 16.673934], [3.422743, 3.490687, 16.722989], [5.944583, 1.001643, 16.705282], [0.934625, 0.984208, 16.737208], [8.50216, 1.05898, 16.644607], [9.752223, 4.788943, 0.00432], [7.242308, -0.250159, 0.018291], [7.246002, 2.254591, 0.025629], [2.176962, 2.262796, 0.007697], [2.160953, 4.793312, 0.006692], [0.932041, 0.996979, 1.756986], [8.513464, 1.033193, 1.840076], [8.507846, 3.518323, 1.827852], [3.41234, 3.552946, 1.799834], [5.960071, 0.993305, 1.814312], [2.196508, 2.242225, 3.57059], [2.211626, 4.884568, 3.754684], [4.683619, 2.349481, 3.523518], [7.298882, -0.282897, 3.533649], [7.150797, 2.23434, 3.634067], [8.200358, 2.306821, 12.769566], [2.633674, 3.399262, 12.837228], [9.680446, 4.240946, 12.749677], [6.686157, 0.341985, 12.816626], [1.040184, 1.194214, 12.9988], [2.409537, 5.074927, 11.004025], [4.442712, 3.595338, 11.08469], [6.423153, 2.082041, 11.050012], [8.4874, 0.505646, 11.083273], [7.944205, 4.096566, 11.019048], [6.717232, 0.288631, 9.265157], [1.142644, 1.308926, 9.264045], [8.20756, 2.294925, 9.26042], [2.663157, 3.302334, 9.267008], [9.733038, 4.338128, 9.254617], [8.476409, 0.505347, 7.436132], [2.874151, 1.549821, 7.454376], [2.408333, 5.060947, 7.520867], [4.435466, 3.577167, 7.451177], [6.445126, 2.07205, 7.475717], [2.718249, 3.326275, 5.653109], [9.700249, 4.250794, 5.766768], [6.655403, 0.354519, 5.693914], [1.063281, 1.229947, 5.522037], [8.254857, 2.283013, 5.735743], [2.088737, -0.418812, 14.858597], [7.250256, 4.747063, 14.92806], [4.770705, -0.200767, 14.793931], [3.853665, 2.887319, 14.316052], [4.753992, 4.568202, 14.940166], [3.455732, 0.928383, 16.683485], [5.930238, -1.496648, 16.712692], [3.413173, 6.000116, 16.670199], [5.982324, 3.490784, 16.756036], [5.949944, 6.025025, 16.626327], [4.689429, 2.242966, 0.022049], [4.699451, 4.790412, 0.009742], [2.176694, -0.300455, 0.01063], [7.23352, 4.806126, 0.021971], [4.685516, -0.271619, 0.014693], [5.987034, 3.52935, 1.7671], [5.977591, 6.085005, 1.837715], [3.44296, 0.978607, 1.833724], [5.945663, -1.500714, 1.798027], [3.427185, 6.049268, 1.810648], [7.257236, 4.774296, 3.57237], [4.744418, -0.179334, 3.752209], [9.742826, 4.883583, 3.527252], [4.765059, 4.772967, 3.535753], [2.088443, -0.299739, 3.633618], [3.245178, -0.192294, 12.801097], [7.80494, 5.885891, 12.863854], [4.777421, 1.800204, 13.000289], [4.160894, 5.497069, 12.826775], [6.2332, 3.887861, 12.87934], [4.949018, 0.070404, 11.049968], [6.963987, -1.47947, 11.053029], [3.928939, 7.162487, 11.040584], [5.957123, 5.614447, 11.066381], [2.924376, 1.576351, 11.105253], [4.190507, 5.354014, 9.263029], [6.185163, 3.835692, 9.259191], [3.164929, -0.208607, 9.267136], [7.709536, 5.858413, 9.262753], [4.670267, 1.816323, 9.257518], [5.944963, 5.568608, 7.436518], [7.930041, 4.080413, 7.465952], [4.938348, 0.011261, 7.51199], [6.965299, -1.483247, 7.456474], [3.921265, 7.133537, 7.478761], [7.777837, 5.854151, 5.657952], [4.643557, 1.724083, 5.758641], [4.122981, 5.415339, 5.694943], [6.123621, 3.762917, 5.523519], [3.198334, -0.247428, 5.7298]]}, "relaxed_by_dft_angstrom": {"symbols": ["Cu", "Cu", "Cu", "Cu", "Cu", "Cu", "Cu", "Cu", "Cu", "Cu", "Cu", "Cu", "Cu", "Cu", "Cu", "Cu", "Cu", "Cu", "Cu", "Cu", "Cu", "Cu", "Cu", "Cu", "Cu", "Cu", "Cu", "Cu", "Cu", "Cu", "Cu", "Cu", "Cu", "Cu", "Cu", "Cu", "Cu", "Cu", "Cu", "Cu", "Cu", "Cu", "Cu", "Cu", "Cu", "Cu", "Cu", "Cu", "Cu", "Cu", "Cu", "Cu", "Cu", "O", "Cu", "Cu", "Cu", "Cu", "Cu", "Cu", "Cu", "Cu", "Cu", "Cu", "Cu", "Cu", "Cu", "Cu", "Cu", "Cu", "Cu", "Cu", "Cu", "Cu", "Cu", "Cu", "Cu", "Cu", "Cu", "Cu", "Cu", "Cu", "Cu", "Cu", "Cu", "Cu", "Cu", "Cu", "Cu", "Cu", "Cu", "Cu", "Cu", "Cu", "Cu", "Cu", "Cu", "Cu", "Cu", "Cu"], "cell": [[7.587539, -2.52918, 0.0], [2.52918, 7.587539, 0.0], [0.0, 0.0, 18.470154]], "positions": [[6.973533, 2.229223, 14.816961], [2.164919, 2.141735, 14.967684], [2.09687, 4.991058, 14.751166], [9.759625, 4.923134, 14.978481], [7.28483, -0.259694, 14.997354], [8.482413, 3.526408, 16.672271], [3.428393, 3.482976, 16.710993], [5.946812, 1.000713, 16.711122], [0.938921, 0.982461, 16.74551], [8.502082, 1.055994, 16.644136], [9.752125, 4.784848, 0.005673], [7.245332, -0.249425, 0.020755], [7.246892, 2.2527, 0.027099], [2.183011, 2.264025, 0.005361], [2.163577, 4.788612, 0.005042], [0.933449, 0.995385, 1.755283], [8.514754, 1.028716, 1.838601], [8.50869, 3.516018, 1.826566], [3.414882, 3.553936, 1.800346], [5.959605, 0.993688, 1.812331], [2.197346, 2.244922, 3.567138], [2.209176, 4.880192, 3.752943], [4.685169, 2.3471, 3.521926], [7.298282, -0.284013, 3.532824], [7.155838, 2.232957, 3.631683], [8.196804, 2.30469, 12.763683], [2.633276, 3.40252, 12.831694], [9.674221, 4.240538, 12.750295], [6.674393, 0.34707, 12.821389], [1.03509, 1.194162, 12.989716], [2.40914, 5.075154, 11.00067], [4.443081, 3.595466, 11.085299], [6.417101, 2.083964, 11.051778], [8.481463, 0.503479, 11.08405], [7.941593, 4.094408, 11.014332], [6.716358, 0.289594, 9.26591], [1.140643, 1.309154, 9.260297], [8.205034, 2.292287, 9.259431], [2.66104, 3.300024, 9.268453], [9.728593, 4.338816, 9.251949], [8.474813, 0.507566, 7.43613], [2.874341, 1.549062, 7.455372], [2.408143, 5.061078, 7.524853], [4.433094, 3.576973, 7.450984], [6.442866, 2.069336, 7.476359], [2.711462, 3.323135, 5.65557], [9.701629, 4.250852, 5.767678], [6.655367, 0.350966, 5.692038], [1.065243, 1.233333, 5.522506], [8.252277, 2.285821, 5.738784], [2.097525, -0.424791, 14.864106], [7.26486, 4.751047, 14.928477], [4.765232, -0.210417, 14.79808], [3.828782, 2.925495, 14.332201], [4.771565, 4.579415, 14.932917], [3.452756, 0.922335, 16.684859], [5.93662, -1.497285, 16.718872], [3.414215, 5.994581, 16.672922], [5.989798, 3.495181, 16.761527], [5.956331, 6.023254, 16.629303], [4.688903, 2.242538, 0.022052], [4.702757, 4.787121, 0.008353], [2.178395, -0.304238, 0.014121], [7.237885, 4.805078, 0.024854], [4.685573, -0.272017, 0.015125], [5.987223, 3.527601, 1.766619], [5.978251, 6.080222, 1.838644], [3.441452, 0.977573, 1.83332], [5.948786, -1.500994, 1.794981], [3.427624, 6.048358, 1.809827], [7.258361, 4.773788, 3.569268], [4.742272, -0.183689, 3.748672], [9.744366, 4.883501, 3.52932], [4.763771, 4.77153, 3.537322], [2.093351, -0.301264, 3.631661], [3.237625, -0.18757, 12.800303], [7.798531, 5.889511, 12.859373], [4.770231, 1.810097, 13.022294], [4.160761, 5.504766, 12.819759], [6.241418, 3.89042, 12.877331], [4.944722, 0.073758, 11.049771], [6.959525, -1.479097, 11.050052], [3.925505, 7.163831, 11.033005], [5.957215, 5.617133, 11.064567], [2.92266, 1.576371, 11.105286], [4.191733, 5.353568, 9.262267], [6.182252, 3.834645, 9.25741], [3.165542, -0.207536, 9.264287], [7.708841, 5.857707, 9.259807], [4.667075, 1.817553, 9.255544], [5.944706, 5.57023, 7.435857], [7.928761, 4.078062, 7.467457], [4.940034, 0.012032, 7.511895], [6.963629, -1.483158, 7.455559], [3.920643, 7.132158, 7.480397], [7.772406, 5.850102, 5.658713], [4.64401, 1.726177, 5.757524], [4.122012, 5.411735, 5.696344], [6.125369, 3.765523, 5.52447], [3.19644, -0.245553, 5.732678]]}}], "run_times": ["r²SCAN equation of state in the DFT code (1 atoms): 16 s on 16 vCPUs (Intel Xeon).", "vibrations with the learned potential PET-OMat (108 atoms): 66 s on 16 vCPUs (Intel Xeon).", "search for sites, and vibrations, with the learned potential PET-OMat, 4 runs (88 to 108 atoms): 223 to 306 s each on 16 vCPUs (AMD EPYC).", "r²SCAN relaxation, 18 runs (88 to 109 atoms): 35 to 1,752 s each on 16 vCPUs (AMD EPYC, Intel Xeon).", "search for the boundary's structure with the learned potential PET-OMat, 3 runs (88 to 100 atoms): 44 to 54 s each on 16 vCPUs (Intel Xeon)."]}